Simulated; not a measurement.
{"material": "H in Au at 500 K", "family": "solutes at the grain boundaries of liners, plugs and other chip metals", "design": {"metal": "Au", "solute": "H", "kelvin": 500}, "subject": "A solute's segregation to high-angle grain boundaries of a metal", "method": "The DFT code: r²SCAN with PAW at 420 eV and Gaussian smearing of 0.2 eV, extrapolated to none, with spin where the host is Co, and a starting spin on solutes that may keep one. One solute lies in a crystal of 96 to 128 atoms, or at one of three high-angle boundaries in a periodic bicrystal of 80 to 112. The learned potential PET-OMat (or PET-MAD, for Ti, and for O and F in Co, Mo and W) picks up to four sites at each, and DFT relaxes them. The boundaries' widths, the harmonic vibrations and the thermal expansion come from such a potential. White and Coghlan's isotherm combines the sites. Each energy is corrected, from DFT's stress, for the strain that the cell would release if the grain could swell or the boundary widen. The boundary's stiffness is the potential's.", "check_against_measurements": {"summary": "No usable free energy of one solute was found measured in any of these metals, so the checks are on others. On fourteen pairs in Cu, Ni, Al, Pt and Nb, the change between two solutes was 0.28 eV off, against 0.46 for predicting no change, and on ten in Fe it was 0.55 against 0.35, mostly since P and S were 1.1 and 0.7 eV too strong, with nearly every large change in the right direction. The measured values were about 0.6 of ours, so the error grows with the strength. Four pairs in hcp metals were checked, which is too few for a verdict. Ca and Y in Mg (−0.37 and −0.25 eV) were near the −0.32 and −0.27 that we derived from single boundaries' profiles (Mouhib 2024, whose own value from the peak is about −0.16, and Robson 2016). Co and Cr in Zr were too strong by 1.2 and 0.5 eV, against tracer diffusion's −0.07 and 0 (Corvalán Moya 2007), and the cause is unchecked. In an as-grown Ru film, which needn't be at equilibrium, one impurity that segregates in our calculation wasn't enriched at the boundaries (Wang and co-workers). Nothing checks the deepest site or the added volume, and the clean boundaries' energies, which the reports print, failed a check against hot metals, by threefold in W and Mo.", "properties": {"free energy of segregation to the boundaries": {"bar": "unchecked", "least_change_taken_as_resolved": "0.7 eV"}}, "failed": {"a clean boundary's energy": "an error in a change of 0.60 in the logarithm, against a bar of 0.30 and 0.50 for predicting no change"}}, "limits": "Three ordered boundaries stand for a polycrystal's. The sites fill independently, so solutes neither attract nor repel one another, beyond their own images 5 to 10 Å away. Whether the solute would dissolve or precipitate isn't tested. A site is set aside if the boundary rebuilds around it and stays so without the solute. In the small cell one grain can slide about 1 Å towards a solute. Such sites are kept, and their number is rough. A solute with no preference comes out near −0.05 eV, since the sites that are counted can make several monolayers. The boundaries in Ti, hcp Co and Au include twins or other boundaries of low energy, since some that are more general rebuild in the potential. r²SCAN in the DFT code gives hcp Co a fault of −75 mJ/m², against a measured 27 (Korner 1983), and magnetises Pd, which is held nonmagnetic here. The causes are unchecked. A solute with spin starts from one state in each cell, and no lower one is sought. In test cells of non-magnetic metals, of which only Cu's had a grain boundary, other starts lowered none by more than 0.13 eV, except Co in Au (0.7 eV). At the twist boundaries of Ti and hcp Co, the k-mesh lacks some of the cell's symmetry along its long axis, which the DFT code may warn of. The effect wasn't measured.", "values": [{"property": "volume that one dissolved atom adds", "value": 5.167, "unit": "Å³"}, {"property": "free energy of segregation to the boundaries", "value": -0.125, "unit": "eV"}, {"property": "segregation energy at the deepest site that was calculated", "value": -0.239, "unit": "eV"}], "free_energy_of_segregation_eV_by_kelvin": {"400": -0.132, "500": -0.125, "600": -0.118, "700": -0.112, "800": -0.106, "900": -0.101}, "report": "Au is fcc here, with a = 4.124 Å and a bulk modulus of 153 GPa.\nIn the grain, H (interstitial, 4 neighbours at 1.90 Å and the next at 3.43) changes the volume by +5.17 Å³, or +29% of one Au atom's. The learned potential PET-OMat relaxed that cell, and r²SCAN's forces on it were too small to ask for a further step.\nAnother site there (in place of one Au, 3 neighbours at 1.84 Å and the next at 3.37) is 0.24 eV higher.\nThe energy to move one H from the grain to each site, without vibrations, so that a negative one attracts it. The learned potential PET-OMat picked and first relaxed these sites, and r²SCAN in the DFT code relaxed them further wherever its forces asked for that. A site's number names a place in that clean boundary, and is the same for every solute in this metal. Its count can take in other sites that are nearly alike.\n  Σ9(221) tilt, clean 0.28 J/m² at 0 K:\n    -0.18 eV, counted as 7.8 sites/nm² (interstitial, with like sites only 2.91 Å apart, 2 neighbours at 1.73–1.76 Å and the next at 2.70)\n    -0.18 eV, counted as 7.8 sites/nm² (interstitial, with like sites only 2.91 Å apart, 3 neighbours at 1.80–1.85 Å and the next at 2.73)\n    -0.10 eV, counted as 7.8 sites/nm² (interstitial, with like sites only 2.91 Å apart, 4 neighbours at 1.90–1.98 Å and the next at 3.41)\n    +0.06 eV, counted as 2.0 sites/nm² (in place of one Au, 1.7 Å from site 10, with like sites only 2.92 Å apart, 3 neighbours at 1.82–1.85 Å and the next at 3.35)\n    Sites set aside, since the metal stayed rebuilt in the potential once the solute was gone: 1.\n  Σ11(113) tilt, clean 0.12 J/m² at 0 K:\n    -0.16 eV, counted as 7.1 sites/nm² (interstitial, with like sites only 2.92 Å apart, 3 neighbours at 1.80–1.83 Å and the next at 3.13)\n    -0.04 eV, counted as 7.1 sites/nm² (interstitial, with like sites only 2.92 Å apart, 3 neighbours at 1.82–1.88 Å and the next at 2.59)\n    +0.00 eV, counted as 14.2 sites/nm² (interstitial, with like sites only 2.92 Å apart, 4 neighbours at 1.85–1.96 Å and the next at 3.24)\n    +0.10 eV, counted as 7.1 sites/nm² (in place of one Au, 1.5 Å from site 1, with like sites only 2.75 Å apart, 2 neighbours at 1.72–1.76 Å and the next at 3.00)\n  Σ5(100) twist, clean 0.32 J/m² at 0 K:\n    -0.24 eV, counted as 4.7 sites/nm² (interstitial, 3 neighbours at 1.80–1.84 Å and the next at 2.98)\n    -0.19 eV, counted as 4.7 sites/nm² (interstitial, with like sites only 2.23 Å apart, 3 neighbours at 1.82–1.88 Å and the next at 2.59)\n    -0.13 eV, counted as 9.4 sites/nm² (interstitial, 4 neighbours at 1.84–2.14 Å and the next at 3.15)\n    +0.06 eV, counted as 4.7 sites/nm² (in place of one Au, 1.4 Å from site 1, with like sites only 2.70 Å apart, 3 neighbours at 1.80–1.90 Å and the next at 3.02)\nTo the three boundaries together, at 500 K and a quarter of a monolayer, the free energy of segregation is -0.12 eV. It would be -0.15 without the vibrations and thermal expansion, which are the learned potential's, on the structures that it relaxed.", "cells": [{"cell": "clean grain", "k_mesh": [3, 3, 3], "energy_eV": -1421658.6467192245, "stress_GPa": [[0.0945, -0.0, -0.0], [-0.0, 0.0945, 0.0], [-0.0, 0.0, 0.0945]], "total_site_moment_bohr_magnetons": 0.0, "start_made_by": "the ideal lattice", "start_angstrom": {"symbols": ["Au", "Au", "Au", "Au", "Au", "Au", "Au", "Au", "Au", "Au", "Au", "Au", "Au", "Au", "Au", "Au", "Au", "Au", "Au", "Au", "Au", "Au", "Au", "Au", "Au", "Au", "Au", "Au", "Au", "Au", "Au", "Au", "Au", "Au", "Au", "Au", "Au", "Au", "Au", "Au", "Au", "Au", "Au", "Au", "Au", "Au", "Au", "Au", "Au", "Au", "Au", "Au", "Au", "Au", "Au", "Au", "Au", "Au", "Au", "Au", "Au", "Au", "Au", "Au", "Au", "Au", "Au", "Au", "Au", "Au", "Au", "Au", "Au", "Au", "Au", "Au", "Au", "Au", "Au", "Au", "Au", "Au", "Au", "Au", "Au", "Au", "Au", "Au", "Au", "Au", "Au", "Au", "Au", "Au", "Au", "Au", "Au", "Au", "Au", "Au", "Au", "Au", "Au", "Au", "Au", "Au", "Au", "Au"], "cell": [[12.3729, 0.0, 0.0], [0.0, 12.3729, 0.0], [0.0, 0.0, 12.3729]], "positions": [[0.0, 0.0, 0.0], [0.0, 2.06215, 2.06215], [2.06215, 0.0, 2.06215], [2.06215, 2.06215, 0.0], [0.0, 0.0, 4.1243], [0.0, 2.06215, 6.18645], [2.06215, 0.0, 6.18645], [2.06215, 2.06215, 4.1243], [0.0, 0.0, 8.2486], [0.0, 2.06215, 10.31075], [2.06215, 0.0, 10.31075], [2.06215, 2.06215, 8.2486], [0.0, 4.1243, 0.0], [0.0, 6.18645, 2.06215], [2.06215, 4.1243, 2.06215], [2.06215, 6.18645, 0.0], [0.0, 4.1243, 4.1243], [0.0, 6.18645, 6.18645], [2.06215, 4.1243, 6.18645], [2.06215, 6.18645, 4.1243], [0.0, 4.1243, 8.2486], [0.0, 6.18645, 10.31075], [2.06215, 4.1243, 10.31075], [2.06215, 6.18645, 8.2486], [0.0, 8.2486, 0.0], [0.0, 10.31075, 2.06215], [2.06215, 8.2486, 2.06215], [2.06215, 10.31075, 0.0], [0.0, 8.2486, 4.1243], [0.0, 10.31075, 6.18645], [2.06215, 8.2486, 6.18645], [2.06215, 10.31075, 4.1243], [0.0, 8.2486, 8.2486], [0.0, 10.31075, 10.31075], [2.06215, 8.2486, 10.31075], [2.06215, 10.31075, 8.2486], [4.1243, 0.0, 0.0], [4.1243, 2.06215, 2.06215], [6.18645, 0.0, 2.06215], [6.18645, 2.06215, 0.0], [4.1243, 0.0, 4.1243], [4.1243, 2.06215, 6.18645], [6.18645, 0.0, 6.18645], [6.18645, 2.06215, 4.1243], [4.1243, 0.0, 8.2486], [4.1243, 2.06215, 10.31075], [6.18645, 0.0, 10.31075], [6.18645, 2.06215, 8.2486], [4.1243, 4.1243, 0.0], [4.1243, 6.18645, 2.06215], [6.18645, 4.1243, 2.06215], [6.18645, 6.18645, 0.0], [4.1243, 4.1243, 4.1243], [4.1243, 6.18645, 6.18645], [6.18645, 4.1243, 6.18645], [6.18645, 6.18645, 4.1243], [4.1243, 4.1243, 8.2486], [4.1243, 6.18645, 10.31075], [6.18645, 4.1243, 10.31075], [6.18645, 6.18645, 8.2486], [4.1243, 8.2486, 0.0], [4.1243, 10.31075, 2.06215], [6.18645, 8.2486, 2.06215], [6.18645, 10.31075, 0.0], [4.1243, 8.2486, 4.1243], [4.1243, 10.31075, 6.18645], [6.18645, 8.2486, 6.18645], [6.18645, 10.31075, 4.1243], [4.1243, 8.2486, 8.2486], [4.1243, 10.31075, 10.31075], [6.18645, 8.2486, 10.31075], [6.18645, 10.31075, 8.2486], [8.2486, 0.0, 0.0], [8.2486, 2.06215, 2.06215], [10.31075, 0.0, 2.06215], [10.31075, 2.06215, 0.0], [8.2486, 0.0, 4.1243], [8.2486, 2.06215, 6.18645], [10.31075, 0.0, 6.18645], [10.31075, 2.06215, 4.1243], [8.2486, 0.0, 8.2486], [8.2486, 2.06215, 10.31075], [10.31075, 0.0, 10.31075], [10.31075, 2.06215, 8.2486], [8.2486, 4.1243, 0.0], [8.2486, 6.18645, 2.06215], [10.31075, 4.1243, 2.06215], [10.31075, 6.18645, 0.0], [8.2486, 4.1243, 4.1243], [8.2486, 6.18645, 6.18645], [10.31075, 4.1243, 6.18645], [10.31075, 6.18645, 4.1243], [8.2486, 4.1243, 8.2486], [8.2486, 6.18645, 10.31075], [10.31075, 4.1243, 10.31075], [10.31075, 6.18645, 8.2486], [8.2486, 8.2486, 0.0], [8.2486, 10.31075, 2.06215], [10.31075, 8.2486, 2.06215], [10.31075, 10.31075, 0.0], [8.2486, 8.2486, 4.1243], [8.2486, 10.31075, 6.18645], [10.31075, 8.2486, 6.18645], [10.31075, 10.31075, 4.1243], [8.2486, 8.2486, 8.2486], [8.2486, 10.31075, 10.31075], [10.31075, 8.2486, 10.31075], [10.31075, 10.31075, 8.2486]]}, "relaxed_by_dft_angstrom": {"symbols": ["Au", "Au", "Au", "Au", "Au", "Au", "Au", "Au", "Au", "Au", "Au", "Au", "Au", "Au", "Au", "Au", "Au", "Au", "Au", "Au", "Au", "Au", "Au", "Au", "Au", "Au", "Au", "Au", "Au", "Au", "Au", "Au", "Au", "Au", "Au", "Au", "Au", "Au", "Au", "Au", "Au", "Au", "Au", "Au", "Au", "Au", "Au", "Au", "Au", "Au", "Au", "Au", "Au", "Au", "Au", "Au", "Au", "Au", "Au", "Au", "Au", "Au", "Au", "Au", "Au", "Au", "Au", "Au", "Au", "Au", "Au", "Au", "Au", "Au", "Au", "Au", "Au", "Au", "Au", "Au", "Au", "Au", "Au", "Au", "Au", "Au", "Au", "Au", "Au", "Au", "Au", "Au", "Au", "Au", "Au", "Au", "Au", "Au", "Au", "Au", "Au", "Au", "Au", "Au", "Au", "Au", "Au", "Au"], "cell": [[12.3729, 0.0, 0.0], [0.0, 12.3729, 0.0], [0.0, 0.0, 12.3729]], "positions": [[0.0, 0.0, 0.0], [0.0, 2.06215, 2.06215], [2.06215, 0.0, 2.06215], [2.06215, 2.06215, 0.0], [0.0, 0.0, 4.1243], [0.0, 2.06215, 6.18645], [2.06215, 0.0, 6.18645], [2.06215, 2.06215, 4.1243], [0.0, 0.0, 8.2486], [0.0, 2.06215, 10.31075], [2.06215, 0.0, 10.31075], [2.06215, 2.06215, 8.2486], [0.0, 4.1243, 0.0], [0.0, 6.18645, 2.06215], [2.06215, 4.1243, 2.06215], [2.06215, 6.18645, 0.0], [0.0, 4.1243, 4.1243], [0.0, 6.18645, 6.18645], [2.06215, 4.1243, 6.18645], [2.06215, 6.18645, 4.1243], [0.0, 4.1243, 8.2486], [0.0, 6.18645, 10.31075], [2.06215, 4.1243, 10.31075], [2.06215, 6.18645, 8.2486], [0.0, 8.2486, 0.0], [0.0, 10.31075, 2.06215], [2.06215, 8.2486, 2.06215], [2.06215, 10.31075, 0.0], [0.0, 8.2486, 4.1243], [0.0, 10.31075, 6.18645], [2.06215, 8.2486, 6.18645], [2.06215, 10.31075, 4.1243], [0.0, 8.2486, 8.2486], [0.0, 10.31075, 10.31075], [2.06215, 8.2486, 10.31075], [2.06215, 10.31075, 8.2486], [4.1243, 0.0, 0.0], [4.1243, 2.06215, 2.06215], [6.18645, 0.0, 2.06215], [6.18645, 2.06215, 0.0], [4.1243, 0.0, 4.1243], [4.1243, 2.06215, 6.18645], [6.18645, 0.0, 6.18645], [6.18645, 2.06215, 4.1243], [4.1243, 0.0, 8.2486], [4.1243, 2.06215, 10.31075], [6.18645, 0.0, 10.31075], [6.18645, 2.06215, 8.2486], [4.1243, 4.1243, 0.0], [4.1243, 6.18645, 2.06215], [6.18645, 4.1243, 2.06215], [6.18645, 6.18645, 0.0], [4.1243, 4.1243, 4.1243], [4.1243, 6.18645, 6.18645], [6.18645, 4.1243, 6.18645], [6.18645, 6.18645, 4.1243], [4.1243, 4.1243, 8.2486], [4.1243, 6.18645, 10.31075], [6.18645, 4.1243, 10.31075], [6.18645, 6.18645, 8.2486], [4.1243, 8.2486, 0.0], [4.1243, 10.31075, 2.06215], [6.18645, 8.2486, 2.06215], [6.18645, 10.31075, 0.0], [4.1243, 8.2486, 4.1243], [4.1243, 10.31075, 6.18645], [6.18645, 8.2486, 6.18645], [6.18645, 10.31075, 4.1243], [4.1243, 8.2486, 8.2486], [4.1243, 10.31075, 10.31075], [6.18645, 8.2486, 10.31075], [6.18645, 10.31075, 8.2486], [8.2486, 0.0, 0.0], [8.2486, 2.06215, 2.06215], [10.31075, 0.0, 2.06215], [10.31075, 2.06215, 0.0], [8.2486, 0.0, 4.1243], [8.2486, 2.06215, 6.18645], [10.31075, 0.0, 6.18645], [10.31075, 2.06215, 4.1243], [8.2486, 0.0, 8.2486], [8.2486, 2.06215, 10.31075], [10.31075, 0.0, 10.31075], [10.31075, 2.06215, 8.2486], [8.2486, 4.1243, 0.0], [8.2486, 6.18645, 2.06215], [10.31075, 4.1243, 2.06215], [10.31075, 6.18645, 0.0], [8.2486, 4.1243, 4.1243], [8.2486, 6.18645, 6.18645], [10.31075, 4.1243, 6.18645], [10.31075, 6.18645, 4.1243], [8.2486, 4.1243, 8.2486], [8.2486, 6.18645, 10.31075], [10.31075, 4.1243, 10.31075], [10.31075, 6.18645, 8.2486], [8.2486, 8.2486, 0.0], [8.2486, 10.31075, 2.06215], [10.31075, 8.2486, 2.06215], [10.31075, 10.31075, 0.0], [8.2486, 8.2486, 4.1243], [8.2486, 10.31075, 6.18645], [10.31075, 8.2486, 6.18645], [10.31075, 10.31075, 4.1243], [8.2486, 8.2486, 8.2486], [8.2486, 10.31075, 10.31075], [10.31075, 8.2486, 10.31075], [10.31075, 10.31075, 8.2486]]}}, {"cell": "grain with one H", "site": "interstitial, 4 neighbours at 1.90 Å and the next at 3.43", "energy_from_the_grain_eV": 0.0, "k_mesh": [3, 3, 3], "energy_eV": -1421673.7804630077, "stress_GPa": [[-0.3223, 0.0, -0.0], [0.0, -0.3223, 0.0], [-0.0, 0.0, -0.3223]], "total_site_moment_bohr_magnetons": 0.0, "start_made_by": "relaxation in the learned potential PET-OMat", "start_angstrom": {"symbols": ["Au", "Au", "Au", "Au", "Au", "Au", "Au", "Au", "Au", "Au", "Au", "Au", "Au", "Au", "Au", "Au", "Au", "Au", "Au", "Au", "Au", "Au", "Au", "Au", "Au", "Au", "Au", "Au", "Au", "Au", "Au", "Au", "Au", "Au", "Au", "Au", "Au", "Au", "Au", "Au", "Au", "Au", "Au", "Au", "Au", "Au", "Au", "Au", "Au", "Au", "Au", "Au", "Au", "Au", "Au", "Au", "Au", "Au", "Au", "Au", "Au", "Au", "Au", "Au", "Au", "Au", "Au", "Au", "Au", "Au", "Au", "Au", "Au", "Au", "Au", "Au", "Au", "Au", "Au", "Au", "Au", "Au", "Au", "Au", "Au", "Au", "Au", "Au", "Au", "Au", "Au", "Au", "Au", "Au", "Au", "Au", "Au", "Au", "Au", "Au", "Au", "Au", "Au", "Au", "Au", "Au", "Au", "Au", "H"], "cell": [[12.3729, 0.0, 0.0], [0.0, 12.3729, 0.0], [0.0, 0.0, 12.3729]], "positions": [[-0.062126, -0.060654, -0.058022], [-0.062126, 2.128466, 2.131098], [2.126994, -0.060654, 2.131098], [2.126994, 2.128466, -0.058022], [0.000113, 0.001586, 4.139101], [-0.000296, 2.066636, 6.194931], [2.065164, 0.001176, 6.194931], [2.064754, 2.066226, 4.139101], [-0.000296, 0.001176, 8.251045], [0.000113, 2.066226, 10.306875], [2.064754, 0.001586, 10.306875], [2.065164, 2.066636, 8.251045], [0.000113, 4.136469, 0.004218], [-0.000296, 6.192299, 2.069268], [2.064754, 4.136469, 2.068859], [2.065164, 6.192299, 0.003808], [-0.003167, 4.148364, 4.150996], [-0.000103, 6.192957, 6.195589], [2.065337, 4.129187, 6.194639], [2.065337, 6.192007, 4.131819], [-0.00047, 4.129187, 8.251337], [-0.00047, 6.192007, 10.314157], [2.068035, 4.148364, 10.29498], [2.064971, 6.192957, 8.250387], [-0.000296, 8.248413, 0.003808], [0.000113, 10.304243, 2.068859], [2.065164, 8.248413, 2.069268], [2.064754, 10.304243, 0.004218], [-0.00047, 8.248705, 4.131819], [-0.00047, 10.311525, 6.194639], [2.064971, 8.247755, 6.195589], [2.068035, 10.292348, 4.150996], [-0.000103, 8.247755, 8.250387], [-0.003167, 10.292348, 10.29498], [2.065337, 8.248705, 10.314157], [2.065337, 10.311525, 8.251337], [4.134997, 0.001586, 0.004218], [4.134997, 2.066226, 2.068859], [6.190827, 0.001176, 2.069268], [6.190827, 2.066636, 0.003808], [4.146892, -0.001695, 4.150996], [4.127715, 2.06681, 6.194639], [6.191485, 0.001369, 6.195589], [6.190535, 2.06681, 4.131819], [4.127715, 0.001002, 8.251337], [4.146892, 2.069507, 10.29498], [6.190535, 0.001002, 10.314157], [6.191485, 2.066443, 8.250387], [4.146892, 4.148364, 0.000937], [4.127715, 6.192007, 2.069442], [6.190535, 4.129187, 2.069442], [6.191485, 6.192957, 0.004001], [4.123265, 4.124737, 4.127369], [4.127162, 6.188012, 6.190644], [6.186539, 4.128634, 6.190644], [6.186539, 6.188012, 4.131266], [4.130679, 4.132151, 8.247102], [4.130679, 6.196242, 10.311193], [6.19477, 4.132151, 10.311193], [6.189639, 6.191111, 8.252233], [4.127715, 8.248705, 0.003635], [4.146892, 10.292348, 2.072139], [6.191485, 8.247755, 2.069075], [6.190535, 10.311525, 0.003635], [4.130679, 8.24447, 4.134783], [4.130679, 10.308561, 6.198875], [6.189639, 8.249601, 6.193743], [6.19477, 10.308561, 4.134783], [4.127162, 8.2527, 8.255333], [4.123265, 10.315975, 10.318607], [6.186539, 8.2527, 10.31471], [6.186539, 10.312078, 8.255333], [8.246941, 0.001176, 0.003808], [8.246941, 2.066636, 2.069268], [10.302771, 0.001586, 2.068859], [10.302771, 2.066226, 0.004218], [8.247233, 0.001002, 4.131819], [8.246283, 2.066443, 6.195589], [10.310053, 0.001002, 6.194639], [10.290876, 2.069507, 4.150996], [8.246283, 0.001369, 8.250387], [8.247233, 2.06681, 10.314157], [10.290876, -0.001695, 10.29498], [10.310053, 2.06681, 8.251337], [8.247233, 4.129187, 0.003635], [8.246283, 6.192957, 2.069075], [10.290876, 4.148364, 2.072139], [10.310053, 6.192007, 0.003635], [8.242997, 4.132151, 4.134783], [8.248129, 6.191111, 6.193743], [10.307089, 4.132151, 6.198875], [10.307089, 6.196242, 4.134783], [8.251228, 4.128634, 8.255333], [8.251228, 6.188012, 10.31471], [10.314503, 4.124737, 10.318607], [10.310606, 6.188012, 8.255333], [8.246283, 8.247755, 0.004001], [8.247233, 10.311525, 2.069442], [10.310053, 8.248705, 2.069442], [10.290876, 10.292348, 0.000937], [8.251228, 8.2527, 4.131266], [8.251228, 10.312078, 6.190644], [10.310606, 8.2527, 6.190644], [10.314503, 10.315975, 4.127369], [8.248129, 8.249601, 8.252233], [8.242997, 10.308561, 10.311193], [10.307089, 8.24447, 10.311193], [10.307089, 10.308561, 8.247102], [1.032434, 1.033906, 1.036538]]}, "relaxed_by_dft_angstrom": {"symbols": ["Au", "Au", "Au", "Au", "Au", "Au", "Au", "Au", "Au", "Au", "Au", "Au", "Au", "Au", "Au", "Au", "Au", "Au", "Au", "Au", "Au", "Au", "Au", "Au", "Au", "Au", "Au", "Au", "Au", "Au", "Au", "Au", "Au", "Au", "Au", "Au", "Au", "Au", "Au", "Au", "Au", "Au", "Au", "Au", "Au", "Au", "Au", "Au", "Au", "Au", "Au", "Au", "Au", "Au", "Au", "Au", "Au", "Au", "Au", "Au", "Au", "Au", "Au", "Au", "Au", "Au", "Au", "Au", "Au", "Au", "Au", "Au", "Au", "Au", "Au", "Au", "Au", "Au", "Au", "Au", "Au", "Au", "Au", "Au", "Au", "Au", "Au", "Au", "Au", "Au", "Au", "Au", "Au", "Au", "Au", "Au", "Au", "Au", "Au", "Au", "Au", "Au", "Au", "Au", "Au", "Au", "Au", "Au", "H"], "cell": [[12.3729, 0.0, 0.0], [0.0, 12.3729, 0.0], [0.0, 0.0, 12.3729]], "positions": [[-0.062126, -0.060654, -0.058022], [-0.062126, 2.128466, 2.131098], [2.126994, -0.060654, 2.131098], [2.126994, 2.128466, -0.058022], [0.000114, 0.001586, 4.139101], [-0.000296, 2.066636, 6.194931], [2.065164, 0.001176, 6.194931], [2.064754, 2.066226, 4.139101], [-0.000296, 0.001176, 8.251045], [0.000114, 2.066226, 10.306875], [2.064754, 0.001586, 10.306875], [2.065164, 2.066636, 8.251045], [0.000114, 4.136469, 0.004218], [-0.000296, 6.192299, 2.069268], [2.064754, 4.136469, 2.068858], [2.065164, 6.192299, 0.003808], [-0.003167, 4.148364, 4.150996], [-0.000103, 6.192957, 6.195589], [2.065338, 4.129187, 6.194639], [2.065338, 6.192007, 4.131819], [-0.00047, 4.129187, 8.251337], [-0.00047, 6.192007, 10.314157], [2.068035, 4.148364, 10.29498], [2.064971, 6.192957, 8.250387], [-0.000296, 8.248413, 0.003808], [0.000114, 10.304243, 2.068858], [2.065164, 8.248413, 2.069268], [2.064754, 10.304243, 0.004218], [-0.00047, 8.248705, 4.131819], [-0.00047, 10.311525, 6.194639], [2.064971, 8.247755, 6.195589], [2.068035, 10.292348, 4.150996], [-0.000103, 8.247755, 8.250387], [-0.003167, 10.292348, 10.29498], [2.065338, 8.248705, 10.314157], [2.065338, 10.311525, 8.251337], [4.134997, 0.001586, 0.004218], [4.134997, 2.066226, 2.068858], [6.190827, 0.001176, 2.069268], [6.190827, 2.066636, 0.003808], [4.146892, -0.001695, 4.150996], [4.127715, 2.06681, 6.194639], [6.191485, 0.001369, 6.195589], [6.190535, 2.06681, 4.131819], [4.127715, 0.001002, 8.251337], [4.146892, 2.069507, 10.29498], [6.190535, 0.001002, 10.314157], [6.191485, 2.066443, 8.250387], [4.146892, 4.148364, 0.000937], [4.127715, 6.192007, 2.069442], [6.190535, 4.129187, 2.069442], [6.191485, 6.192957, 0.004001], [4.123265, 4.124737, 4.127369], [4.127162, 6.188012, 6.190644], [6.18654, 4.128634, 6.190644], [6.18654, 6.188012, 4.131266], [4.130679, 4.132151, 8.247102], [4.130679, 6.196242, 10.311193], [6.19477, 4.132151, 10.311193], [6.189639, 6.191111, 8.252233], [4.127715, 8.248705, 0.003634], [4.146892, 10.292348, 2.072139], [6.191485, 8.247755, 2.069075], [6.190535, 10.311525, 0.003634], [4.130679, 8.24447, 4.134783], [4.130679, 10.308561, 6.198874], [6.189639, 8.249601, 6.193743], [6.19477, 10.308561, 4.134783], [4.127162, 8.2527, 8.255332], [4.123265, 10.315975, 10.318607], [6.18654, 8.2527, 10.31471], [6.18654, 10.312078, 8.255332], [8.246941, 0.001176, 0.003808], [8.246941, 2.066636, 2.069268], [10.302771, 0.001586, 2.068858], [10.302771, 2.066226, 0.004218], [8.247233, 0.001002, 4.131819], [8.246283, 2.066443, 6.195589], [10.310053, 0.001002, 6.194639], [10.290876, 2.069507, 4.150996], [8.246283, 0.001369, 8.250387], [8.247233, 2.06681, 10.314157], [10.290876, -0.001695, 10.29498], [10.310053, 2.06681, 8.251337], [8.247233, 4.129187, 0.003634], [8.246283, 6.192957, 2.069075], [10.290876, 4.148364, 2.072139], [10.310053, 6.192007, 0.003634], [8.242998, 4.132151, 4.134783], [8.248129, 6.191111, 6.193743], [10.307089, 4.132151, 6.198874], [10.307089, 6.196242, 4.134783], [8.251228, 4.128634, 8.255332], [8.251228, 6.188012, 10.31471], [10.314503, 4.124737, 10.318607], [10.310606, 6.188012, 8.255332], [8.246283, 8.247755, 0.004001], [8.247233, 10.311525, 2.069442], [10.310053, 8.248705, 2.069442], [10.290876, 10.292348, 0.000937], [8.251228, 8.2527, 4.131266], [8.251228, 10.312078, 6.190644], [10.310606, 8.2527, 6.190644], [10.314503, 10.315975, 4.127369], [8.248129, 8.249601, 8.252233], [8.242998, 10.308561, 10.311193], [10.307089, 8.24447, 10.311193], [10.307089, 10.308561, 8.247102], [1.032434, 1.033906, 1.036538]]}}, {"cell": "grain with one H", "site": "in place of one Au, 3 neighbours at 1.84 Å and the next at 3.37", "energy_from_the_grain_eV": 0.241, "k_mesh": [3, 3, 3], "energy_eV": -1408510.0391703371, "stress_GPa": [[0.3657, -0.0016, -0.0016], [-0.0016, 0.3657, 0.0016], [-0.0016, 0.0016, 0.3657]], "total_site_moment_bohr_magnetons": 0.0, "start_made_by": "relaxation in the learned potential PET-OMat", "start_angstrom": {"symbols": ["H", "Au", "Au", "Au", "Au", "Au", "Au", "Au", "Au", "Au", "Au", "Au", "Au", "Au", "Au", "Au", "Au", "Au", "Au", "Au", "Au", "Au", "Au", "Au", "Au", "Au", "Au", "Au", "Au", "Au", "Au", "Au", "Au", "Au", "Au", "Au", "Au", "Au", "Au", "Au", "Au", "Au", "Au", "Au", "Au", "Au", "Au", "Au", "Au", "Au", "Au", "Au", "Au", "Au", "Au", "Au", "Au", "Au", "Au", "Au", "Au", "Au", "Au", "Au", "Au", "Au", "Au", "Au", "Au", "Au", "Au", "Au", "Au", "Au", "Au", "Au", "Au", "Au", "Au", "Au", "Au", "Au", "Au", "Au", "Au", "Au", "Au", "Au", "Au", "Au", "Au", "Au", "Au", "Au", "Au", "Au", "Au", "Au", "Au", "Au", "Au", "Au", "Au", "Au", "Au", "Au", "Au", "Au"], "cell": [[12.3729, 0.0, 0.0], [0.0, 12.3729, 0.0], [0.0, 0.0, 12.3729]], "positions": [[0.997233, -0.993586, -0.990313], [-0.004407, 2.027092, 2.030366], [2.021714, 0.019504, 2.05516], [2.021714, 2.051886, 0.022777], [-0.009153, 0.012799, 4.12485], [-0.013099, 2.0753, 6.196932], [2.048627, 0.015005, 6.201863], [2.043947, 2.071398, 4.127684], [-0.014044, 0.017691, 8.265206], [-0.015858, 2.051886, 10.358106], [2.054663, 0.073698, 10.325157], [2.045583, 2.082949, 8.265134], [-0.009153, 4.121577, 0.016073], [-0.013099, 6.193659, 2.078573], [2.043947, 4.124411, 2.074672], [2.048627, 6.198589, 0.018278], [-0.011947, 4.138311, 4.141585], [-0.010575, 6.204219, 6.207492], [2.051795, 4.131808, 6.197594], [2.051795, 6.194321, 4.135081], [-0.011921, 4.144971, 8.261263], [-0.011358, 6.198589, 10.331193], [2.047321, 4.1284, 10.332499], [2.055278, 6.193418, 8.263554], [-0.014044, 8.261933, 0.020964], [-0.015858, 10.354833, 2.05516], [2.045583, 8.261861, 2.086222], [2.054663, 10.321884, 0.076972], [-0.011921, 8.25799, 4.148244], [-0.011358, 10.327919, 6.201863], [2.055278, 8.260281, 6.196692], [2.047321, 10.329225, 4.131674], [-0.00695, 8.261139, 8.264412], [-0.070052, 10.321884, 10.325157], [2.051708, 8.259745, 10.328112], [2.051708, 10.324839, 8.263018], [4.114614, 0.017691, 0.020964], [4.104415, 2.069653, 2.072926], [6.182887, 0.016745, 2.078573], [6.182887, 2.0753, 0.020019], [4.118557, 0.015568, 4.148244], [4.112166, 2.074907, 6.20056], [6.172328, 0.014222, 6.207492], [6.181017, 2.073851, 4.133468], [4.115408, 0.010596, 8.264412], [4.114685, 2.082949, 10.334236], [6.177957, 0.015005, 10.331193], [6.17926, 2.074907, 8.267654], [4.118557, 4.144971, 0.018841], [4.112166, 6.197287, 2.078181], [6.181017, 4.130195, 2.077124], [6.172328, 6.204219, 0.017495], [4.114938, 4.132013, 4.135286], [4.116787, 6.196417, 6.199691], [6.181288, 4.132531, 6.198532], [6.181288, 6.195259, 4.135804], [4.116883, 4.135853, 8.262936], [4.116266, 6.193418, 10.324542], [6.182225, 4.131808, 10.328025], [6.180129, 6.196417, 8.263032], [4.115408, 8.261139, 0.013869], [4.114685, 10.330963, 2.086222], [6.17926, 8.26438, 2.078181], [6.177957, 10.327919, 0.018278], [4.116883, 8.259663, 4.139126], [4.116266, 10.321269, 6.196692], [6.180129, 8.259759, 6.199691], [6.182225, 10.324752, 4.135081], [4.114558, 8.261989, 8.265262], [4.116802, 10.324839, 10.328112], [6.183128, 8.260281, 10.324542], [6.183128, 10.321269, 8.263554], [8.25497, 0.012799, 0.016073], [8.262321, 2.063305, 2.066578], [10.349454, 0.008054, 2.030366], [10.349454, 2.027092, 0.011327], [8.238235, 0.015594, 4.141585], [8.246351, 2.073851, 6.198803], [10.301246, 0.016745, 6.196932], [10.313242, 2.063305, 4.117499], [8.231576, 0.015568, 8.261263], [8.252136, 2.071398, 10.335873], [10.32466, 0.019504, 10.358106], [10.306894, 2.069653, 8.275405], [8.238235, 4.138311, 0.018867], [8.246351, 6.195529, 2.077124], [10.313242, 4.114226, 2.066578], [10.301246, 6.193659, 0.020019], [8.247596, 4.128951, 4.132224], [8.244015, 6.195259, 6.198532], [10.302696, 4.130195, 6.198803], [10.302696, 6.195529, 4.133468], [8.244533, 4.132013, 8.264882], [8.244739, 6.194321, 10.328025], [10.305148, 4.124411, 10.335873], [10.301639, 6.197287, 8.267654], [8.231576, 8.25799, 0.018841], [8.252136, 10.3326, 2.074672], [10.306894, 8.272131, 2.072926], [10.32466, 10.354833, 0.022777], [8.244533, 8.261609, 4.135286], [8.244739, 10.324752, 6.197594], [10.301639, 8.26438, 6.20056], [10.305148, 10.3326, 4.127684], [8.240694, 8.259663, 8.262936], [8.248146, 10.329225, 10.332499], [10.293597, 8.261861, 10.334236], [10.293597, 10.330963, 8.265134]]}, "relaxed_by_dft_angstrom": {"symbols": ["H", "Au", "Au", "Au", "Au", "Au", "Au", "Au", "Au", "Au", "Au", "Au", "Au", "Au", "Au", "Au", "Au", "Au", "Au", "Au", "Au", "Au", "Au", "Au", "Au", "Au", "Au", "Au", "Au", "Au", "Au", "Au", "Au", "Au", "Au", "Au", "Au", "Au", "Au", "Au", "Au", "Au", "Au", "Au", "Au", "Au", "Au", "Au", "Au", "Au", "Au", "Au", "Au", "Au", "Au", "Au", "Au", "Au", "Au", "Au", "Au", "Au", "Au", "Au", "Au", "Au", "Au", "Au", "Au", "Au", "Au", "Au", "Au", "Au", "Au", "Au", "Au", "Au", "Au", "Au", "Au", "Au", "Au", "Au", "Au", "Au", "Au", "Au", "Au", "Au", "Au", "Au", "Au", "Au", "Au", "Au", "Au", "Au", "Au", "Au", "Au", "Au", "Au", "Au", "Au", "Au", "Au", "Au"], "cell": [[12.3729, 0.0, 0.0], [0.0, 12.3729, 0.0], [0.0, 0.0, 12.3729]], "positions": [[0.997233, -0.993586, -0.990313], [-0.004407, 2.027092, 2.030366], [2.021714, 0.019504, 2.05516], [2.021714, 2.051886, 0.022777], [-0.009153, 0.012799, 4.12485], [-0.013099, 2.0753, 6.196932], [2.048627, 0.015005, 6.201863], [2.043947, 2.071398, 4.127684], [-0.014044, 0.017691, 8.265206], [-0.015858, 2.051886, 10.358106], [2.054663, 0.073698, 10.325157], [2.045583, 2.082949, 8.265134], [-0.009153, 4.121577, 0.016073], [-0.013099, 6.193659, 2.078573], [2.043947, 4.124411, 2.074672], [2.048627, 6.198589, 0.018278], [-0.011947, 4.138311, 4.141585], [-0.010575, 6.204219, 6.207492], [2.051795, 4.131808, 6.197594], [2.051795, 6.194321, 4.135081], [-0.011921, 4.144971, 8.261263], [-0.011358, 6.198589, 10.331193], [2.047321, 4.1284, 10.332499], [2.055278, 6.193418, 8.263554], [-0.014044, 8.261933, 0.020964], [-0.015858, 10.354833, 2.05516], [2.045583, 8.261861, 2.086222], [2.054663, 10.321884, 0.076972], [-0.011921, 8.25799, 4.148244], [-0.011358, 10.327919, 6.201863], [2.055278, 8.260281, 6.196692], [2.047321, 10.329225, 4.131674], [-0.00695, 8.261139, 8.264412], [-0.070052, 10.321884, 10.325157], [2.051708, 8.259745, 10.328112], [2.051708, 10.324839, 8.263018], [4.114614, 0.017691, 0.020964], [4.104415, 2.069653, 2.072926], [6.182887, 0.016745, 2.078573], [6.182887, 2.0753, 0.020019], [4.118557, 0.015568, 4.148244], [4.112166, 2.074907, 6.20056], [6.172328, 0.014222, 6.207492], [6.181017, 2.073851, 4.133468], [4.115408, 0.010596, 8.264412], [4.114685, 2.082949, 10.334236], [6.177957, 0.015005, 10.331193], [6.17926, 2.074907, 8.267654], [4.118557, 4.144971, 0.018841], [4.112166, 6.197287, 2.078181], [6.181017, 4.130195, 2.077124], [6.172328, 6.204219, 0.017495], [4.114938, 4.132013, 4.135286], [4.116787, 6.196417, 6.199691], [6.181288, 4.132531, 6.198532], [6.181288, 6.195259, 4.135804], [4.116883, 4.135853, 8.262936], [4.116266, 6.193418, 10.324542], [6.182225, 4.131808, 10.328025], [6.180129, 6.196417, 8.263032], [4.115408, 8.261139, 0.013869], [4.114685, 10.330963, 2.086222], [6.17926, 8.26438, 2.078181], [6.177957, 10.327919, 0.018278], [4.116883, 8.259663, 4.139126], [4.116266, 10.321269, 6.196692], [6.180129, 8.259759, 6.199691], [6.182225, 10.324752, 4.135081], [4.114558, 8.261989, 8.265262], [4.116802, 10.324839, 10.328112], [6.183128, 8.260281, 10.324542], [6.183128, 10.321269, 8.263554], [8.25497, 0.012799, 0.016073], [8.262321, 2.063305, 2.066578], [10.349454, 0.008054, 2.030366], [10.349454, 2.027092, 0.011327], [8.238235, 0.015594, 4.141585], [8.246351, 2.073851, 6.198803], [10.301246, 0.016745, 6.196932], [10.313242, 2.063305, 4.117499], [8.231576, 0.015568, 8.261263], [8.252136, 2.071398, 10.335873], [10.32466, 0.019504, 10.358106], [10.306894, 2.069653, 8.275405], [8.238235, 4.138311, 0.018867], [8.246351, 6.195529, 2.077124], [10.313242, 4.114226, 2.066578], [10.301246, 6.193659, 0.020019], [8.247596, 4.128951, 4.132224], [8.244015, 6.195259, 6.198532], [10.302696, 4.130195, 6.198803], [10.302696, 6.195529, 4.133468], [8.244533, 4.132013, 8.264882], [8.244739, 6.194321, 10.328025], [10.305148, 4.124411, 10.335873], [10.301639, 6.197287, 8.267654], [8.231576, 8.25799, 0.018841], [8.252136, 10.3326, 2.074672], [10.306894, 8.272131, 2.072926], [10.32466, 10.354833, 0.022777], [8.244533, 8.261609, 4.135286], [8.244739, 10.324752, 6.197594], [10.301639, 8.26438, 6.20056], [10.305148, 10.3326, 4.127684], [8.240694, 8.259663, 8.262936], [8.248146, 10.329225, 10.332499], [10.293597, 8.261861, 10.334236], [10.293597, 10.330963, 8.265134]]}}, {"cell": "clean Σ9(221) tilt boundary", "k_mesh": [4, 4, 2], "energy_eV": -1263693.6479817806, "stress_GPa": [[1.8215, -0.0, -0.0], [-0.0, 0.8446, -0.0224], [-0.0, -0.0224, 0.1522]], "total_site_moment_bohr_magnetons": 0.0, "start_made_by": "relaxation in the learned potential PET-OMat", "start_angstrom": {"symbols": ["Au", "Au", "Au", "Au", "Au", "Au", "Au", "Au", "Au", "Au", "Au", "Au", "Au", "Au", "Au", "Au", "Au", "Au", "Au", "Au", "Au", "Au", "Au", "Au", "Au", "Au", "Au", "Au", "Au", "Au", "Au", "Au", "Au", "Au", "Au", "Au", "Au", "Au", "Au", "Au", "Au", "Au", "Au", "Au", "Au", "Au", "Au", "Au", "Au", "Au", "Au", "Au", "Au", "Au", "Au", "Au", "Au", "Au", "Au", "Au", "Au", "Au", "Au", "Au", "Au", "Au", "Au", "Au", "Au", "Au", "Au", "Au", "Au", "Au", "Au", "Au", "Au", "Au", "Au", "Au", "Au", "Au", "Au", "Au", "Au", "Au", "Au", "Au", "Au", "Au", "Au", "Au", "Au", "Au", "Au", "Au"], "cell": [[8.748961, -0.0, -0.0], [-0.0, 8.748961, -0.0], [-0.0, 0.874896, 22.723757]], "positions": [[0.733412, 8.960013, 17.651786], [2.191572, 2.654693, 18.190773], [0.733412, 5.008933, 18.8799], [2.191572, 7.443583, 19.701152], [0.733412, 1.157521, 20.371398], [2.191572, 3.588873, 20.951993], [0.733412, 5.997183, 21.730097], [2.191572, 8.419217, 22.417087], [0.733412, 1.274692, 0.333305], [2.191572, 3.696726, 1.020296], [0.733412, 6.105035, 1.798399], [2.191572, 8.536388, 2.378995], [0.733412, 2.250326, 3.049241], [2.191572, 4.684976, 3.870492], [0.733412, 7.039216, 4.559619], [2.191572, 0.733896, 5.098607], [2.191572, 6.579051, 16.989356], [0.733412, 2.227644, 15.759791], [2.191572, 4.598527, 15.063931], [0.733412, 7.06246, 14.569688], [2.191572, 0.665099, 13.858661], [0.733412, 3.07793, 13.030464], [2.191572, 5.591557, 12.386317], [0.733412, 8.031318, 11.790418], [2.191572, 1.662591, 10.959975], [0.733412, 4.102352, 10.364076], [2.191572, 6.615979, 9.719929], [0.733412, 9.02881, 8.891731], [2.191572, 2.631449, 8.180705], [0.733412, 5.095382, 7.686462], [2.191572, 7.466265, 6.990602], [0.733412, 3.114858, 5.761037], [3.649732, 8.960013, 17.651786], [5.107893, 2.654693, 18.190773], [3.649732, 5.008933, 18.8799], [5.107893, 7.443583, 19.701152], [3.649732, 1.157521, 20.371398], [5.107893, 3.588873, 20.951993], [3.649732, 5.997183, 21.730097], [5.107893, 8.419217, 22.417087], [3.649732, 1.274692, 0.333305], [5.107893, 3.696726, 1.020296], [3.649732, 6.105035, 1.798399], [5.107893, 8.536388, 2.378995], [3.649732, 2.250326, 3.049241], [5.107893, 4.684976, 3.870492], [3.649732, 7.039216, 4.559619], [5.107893, 0.733896, 5.098607], [5.107893, 6.579051, 16.989356], [3.649732, 2.227644, 15.759791], [5.107893, 4.598527, 15.063931], [3.649732, 7.06246, 14.569688], [5.107893, 0.665099, 13.858661], [3.649732, 3.07793, 13.030464], [5.107893, 5.591557, 12.386317], [3.649732, 8.031318, 11.790418], [5.107893, 1.662591, 10.959975], [3.649732, 4.102352, 10.364076], [5.107893, 6.615979, 9.719929], [3.649732, 9.02881, 8.891731], [5.107893, 2.631449, 8.180705], [3.649732, 5.095382, 7.686462], [5.107893, 7.466265, 6.990602], [3.649732, 3.114858, 5.761037], [6.566053, 8.960013, 17.651786], [8.024213, 2.654693, 18.190773], [6.566053, 5.008933, 18.8799], [8.024213, 7.443583, 19.701152], [6.566053, 1.157521, 20.371398], [8.024213, 3.588873, 20.951993], [6.566053, 5.997183, 21.730097], [8.024213, 8.419217, 22.417087], [6.566053, 1.274692, 0.333305], [8.024213, 3.696726, 1.020296], [6.566053, 6.105035, 1.798399], [8.024213, 8.536388, 2.378995], [6.566053, 2.250326, 3.049241], [8.024213, 4.684976, 3.870492], [6.566053, 7.039216, 4.559619], [8.024213, 0.733896, 5.098607], [8.024213, 6.579051, 16.989356], [6.566053, 2.227644, 15.759791], [8.024213, 4.598527, 15.063931], [6.566053, 7.06246, 14.569688], [8.024213, 0.665099, 13.858661], [6.566053, 3.07793, 13.030464], [8.024213, 5.591557, 12.386317], [6.566053, 8.031318, 11.790418], [8.024213, 1.662591, 10.959975], [6.566053, 4.102352, 10.364076], [8.024213, 6.615979, 9.719929], [6.566053, 9.02881, 8.891731], [8.024213, 2.631449, 8.180705], [6.566053, 5.095382, 7.686462], [8.024213, 7.466265, 6.990602], [6.566053, 3.114858, 5.761037]]}, "relaxed_by_dft_angstrom": {"symbols": ["Au", "Au", "Au", "Au", "Au", "Au", "Au", "Au", "Au", "Au", "Au", "Au", "Au", "Au", "Au", "Au", "Au", "Au", "Au", "Au", "Au", "Au", "Au", "Au", "Au", "Au", "Au", "Au", "Au", "Au", "Au", "Au", "Au", "Au", "Au", "Au", "Au", "Au", "Au", "Au", "Au", "Au", "Au", "Au", "Au", "Au", "Au", "Au", "Au", "Au", "Au", "Au", "Au", "Au", "Au", "Au", "Au", "Au", "Au", "Au", "Au", "Au", "Au", "Au", "Au", "Au", "Au", "Au", "Au", "Au", "Au", "Au", "Au", "Au", "Au", "Au", "Au", "Au", "Au", "Au", "Au", "Au", "Au", "Au", "Au", "Au", "Au", "Au", "Au", "Au", "Au", "Au", "Au", "Au", "Au", "Au"], "cell": [[8.748961, 0.0, 0.0], [0.0, 8.748961, 0.0], [0.0, 0.874896, 22.723757]], "positions": [[0.733412, 8.955521, 17.629233], [2.191572, 2.656861, 18.177018], [0.733412, 5.007063, 18.882518], [2.191572, 7.455437, 19.694462], [0.733412, 1.166417, 20.348328], [2.191572, 3.591299, 20.96301], [0.733412, 6.002419, 21.722182], [2.191572, 8.431066, 22.413244], [0.733412, 1.262843, 0.337149], [2.191572, 3.69149, 1.02821], [0.733412, 6.10261, 1.787383], [2.191572, 8.527492, 2.402065], [0.733412, 2.238472, 3.055931], [2.191572, 4.686846, 3.867875], [0.733412, 7.037048, 4.573375], [2.191572, 0.738388, 5.12116], [2.191572, 6.568374, 16.993431], [0.733412, 2.22723, 15.748321], [2.191572, 4.59751, 15.075037], [0.733412, 7.068918, 14.577137], [2.191572, 0.666951, 13.856788], [0.733412, 3.088457, 13.025806], [2.191572, 5.590352, 12.39871], [0.733412, 8.030089, 11.785881], [2.191572, 1.66382, 10.964511], [0.733412, 4.103557, 10.351683], [2.191572, 6.605452, 9.724587], [0.733412, 9.026958, 8.893605], [2.191572, 2.624991, 8.173255], [0.733412, 5.096399, 7.675355], [2.191572, 7.466679, 7.002071], [0.733412, 3.125535, 5.756962], [3.649732, 8.955521, 17.629233], [5.107893, 2.656861, 18.177018], [3.649732, 5.007063, 18.882518], [5.107893, 7.455437, 19.694462], [3.649732, 1.166417, 20.348328], [5.107893, 3.591299, 20.96301], [3.649732, 6.002419, 21.722182], [5.107893, 8.431066, 22.413244], [3.649732, 1.262843, 0.337149], [5.107893, 3.69149, 1.02821], [3.649732, 6.10261, 1.787383], [5.107893, 8.527492, 2.402065], [3.649732, 2.238472, 3.055931], [5.107893, 4.686846, 3.867875], [3.649732, 7.037048, 4.573375], [5.107893, 0.738388, 5.12116], [5.107893, 6.568374, 16.993431], [3.649732, 2.22723, 15.748321], [5.107893, 4.59751, 15.075037], [3.649732, 7.068918, 14.577137], [5.107893, 0.666951, 13.856788], [3.649732, 3.088457, 13.025806], [5.107893, 5.590352, 12.39871], [3.649732, 8.030089, 11.785881], [5.107893, 1.66382, 10.964511], [3.649732, 4.103557, 10.351683], [5.107893, 6.605452, 9.724587], [3.649732, 9.026958, 8.893605], [5.107893, 2.624991, 8.173255], [3.649732, 5.096399, 7.675355], [5.107893, 7.466679, 7.002071], [3.649732, 3.125535, 5.756962], [6.566053, 8.955521, 17.629233], [8.024213, 2.656861, 18.177018], [6.566053, 5.007063, 18.882518], [8.024213, 7.455437, 19.694462], [6.566053, 1.166417, 20.348328], [8.024213, 3.591299, 20.96301], [6.566053, 6.002419, 21.722182], [8.024213, 8.431066, 22.413244], [6.566053, 1.262843, 0.337149], [8.024213, 3.69149, 1.02821], [6.566053, 6.10261, 1.787383], [8.024213, 8.527492, 2.402065], [6.566053, 2.238472, 3.055931], [8.024213, 4.686846, 3.867875], [6.566053, 7.037048, 4.573375], [8.024213, 0.738388, 5.12116], [8.024213, 6.568374, 16.993431], [6.566053, 2.22723, 15.748321], [8.024213, 4.59751, 15.075037], [6.566053, 7.068918, 14.577137], [8.024213, 0.666951, 13.856788], [6.566053, 3.088457, 13.025806], [8.024213, 5.590352, 12.39871], [6.566053, 8.030089, 11.785881], [8.024213, 1.66382, 10.964511], [6.566053, 4.103557, 10.351683], [8.024213, 6.605452, 9.724587], [6.566053, 9.026958, 8.893605], [8.024213, 2.624991, 8.173255], [6.566053, 5.096399, 7.675355], [8.024213, 7.466679, 7.002071], [6.566053, 3.125535, 5.756962]]}}, {"cell": "Σ9(221) tilt boundary with one H", "site": "interstitial, with like sites only 2.91 Å apart, 2 neighbours at 1.73–1.76 Å and the next at 2.70", "energy_from_the_grain_eV": -0.181, "k_mesh": [4, 4, 2], "energy_eV": -1263708.963349387, "stress_GPa": [[1.5889, -0.0, -0.0], [-0.0, 0.5543, -0.014], [-0.0, -0.014, -0.2496]], "total_site_moment_bohr_magnetons": 0.0, "start_made_by": "relaxation in the learned potential PET-OMat", "start_angstrom": {"symbols": ["Au", "Au", "Au", "Au", "Au", "Au", "Au", "Au", "Au", "Au", "Au", "Au", "Au", "Au", "Au", "Au", "Au", "Au", "Au", "Au", "Au", "Au", "Au", "Au", "Au", "Au", "Au", "Au", "Au", "Au", "Au", "Au", "Au", "Au", "Au", "Au", "Au", "Au", "Au", "Au", "Au", "Au", "Au", "Au", "Au", "Au", "Au", "Au", "Au", "Au", "Au", "Au", "Au", "Au", "Au", "Au", "Au", "Au", "Au", "Au", "Au", "Au", "Au", "Au", "Au", "Au", "Au", "Au", "Au", "Au", "Au", "Au", "Au", "Au", "Au", "Au", "Au", "Au", "Au", "Au", "Au", "Au", "Au", "Au", "Au", "Au", "Au", "Au", "Au", "Au", "Au", "Au", "Au", "Au", "Au", "Au", "H"], "cell": [[8.748961, 0.0, 0.0], [0.0, 8.748961, 0.0], [0.0, 0.874896, 22.723757]], "positions": [[0.748219, 8.951654, 17.631247], [2.205953, 2.652155, 18.18399], [0.748115, 5.0034, 18.885767], [2.205476, 7.454798, 19.694086], [0.747888, 1.168876, 20.349371], [2.206364, 3.593398, 20.96421], [0.746771, 6.007017, 21.7208], [2.205286, 8.438405, 22.405901], [0.749007, 1.270307, 0.339956], [2.206019, 3.695562, 1.015287], [0.739848, 6.121918, 1.775812], [2.202517, 8.534693, 2.403256], [0.747009, 2.247566, 3.060965], [2.19058, 4.69716, 3.807261], [0.757796, 7.056984, 4.574679], [2.209609, 0.764127, 5.13715], [2.205912, 6.565227, 16.99969], [0.746952, 2.226065, 15.756586], [2.20694, 4.591107, 15.089625], [0.746585, 7.064389, 14.586249], [2.206223, 0.662335, 13.875839], [0.751336, 3.083966, 13.033995], [2.205536, 5.588667, 12.419911], [0.750313, 8.029858, 11.801521], [2.208703, 1.656141, 10.977316], [0.754109, 4.097783, 10.362199], [2.202751, 6.611061, 9.74891], [0.743973, 9.021229, 8.909962], [2.197192, 2.612874, 8.181097], [0.733167, 5.100411, 7.701694], [2.202138, 7.488662, 7.007255], [0.737322, 3.143402, 5.759254], [3.665239, 8.950007, 17.632828], [5.124526, 2.652155, 18.18399], [3.665239, 5.002976, 18.882924], [5.125003, 7.454798, 19.694086], [3.665239, 1.168822, 20.344826], [5.124115, 3.593398, 20.96421], [3.665239, 6.006316, 21.713426], [5.125193, 8.438405, 22.405901], [3.665239, 1.259656, 0.331201], [5.124459, 3.695562, 1.015287], [3.665239, 6.117789, 1.760371], [5.127962, 8.534693, 2.403256], [3.665239, 2.232688, 3.031001], [5.139899, 4.69716, 3.807261], [3.665239, 7.068592, 4.548968], [5.12087, 0.764127, 5.13715], [5.124566, 6.565227, 16.99969], [3.665239, 2.224211, 15.760281], [5.123539, 4.591107, 15.089625], [3.665239, 7.063548, 14.589325], [5.124256, 0.662335, 13.875839], [3.665239, 3.081604, 13.040317], [5.124943, 5.588667, 12.419911], [3.665239, 8.030116, 11.80571], [5.121776, 1.656141, 10.977316], [3.665239, 4.098086, 10.379364], [5.127728, 6.611061, 9.74891], [3.665239, 9.028337, 8.902586], [5.133287, 2.612874, 8.181097], [3.665239, 5.123937, 7.764293], [5.128341, 7.488662, 7.007255], [3.665239, 3.118261, 5.718801], [6.582259, 8.951654, 17.631247], [8.03972, 2.651992, 18.18449], [6.582364, 5.0034, 18.885767], [8.03972, 7.45539, 19.695965], [6.58259, 1.168876, 20.349371], [8.03972, 3.593516, 20.968576], [6.583708, 6.007017, 21.7208], [8.03972, 8.442979, 22.412546], [6.581472, 1.270307, 0.339956], [8.03972, 3.699731, 1.032839], [6.590631, 6.121918, 1.775812], [8.03972, 8.54812, 2.409733], [6.583469, 2.247566, 3.060965], [8.03972, 4.713555, 3.877451], [6.572682, 7.056984, 4.574679], [8.03972, 0.744842, 5.129171], [8.03972, 6.562862, 16.999672], [6.583527, 2.226065, 15.756586], [8.03972, 4.593439, 15.079715], [6.583893, 7.064389, 14.586249], [8.03972, 0.66484, 13.865334], [6.579143, 3.083966, 13.033995], [8.03972, 5.583125, 12.403453], [6.580165, 8.029858, 11.801521], [8.03972, 1.66552, 10.974728], [6.57637, 4.097783, 10.362199], [8.03972, 6.611509, 9.744213], [6.586505, 9.021229, 8.909962], [8.03972, 2.616378, 8.175247], [6.597312, 5.100411, 7.701694], [8.03972, 7.468145, 7.00264], [6.593156, 3.143402, 5.759254], [3.665239, 4.828878, 6.069965]]}, "relaxed_by_dft_angstrom": {"symbols": ["Au", "Au", "Au", "Au", "Au", "Au", "Au", "Au", "Au", "Au", "Au", "Au", "Au", "Au", "Au", "Au", "Au", "Au", "Au", "Au", "Au", "Au", "Au", "Au", "Au", "Au", "Au", "Au", "Au", "Au", "Au", "Au", "Au", "Au", "Au", "Au", "Au", "Au", "Au", "Au", "Au", "Au", "Au", "Au", "Au", "Au", "Au", "Au", "Au", "Au", "Au", "Au", "Au", "Au", "Au", "Au", "Au", "Au", "Au", "Au", "Au", "Au", "Au", "Au", "Au", "Au", "Au", "Au", "Au", "Au", "Au", "Au", "Au", "Au", "Au", "Au", "Au", "Au", "Au", "Au", "Au", "Au", "Au", "Au", "Au", "Au", "Au", "Au", "Au", "Au", "Au", "Au", "Au", "Au", "Au", "Au", "H"], "cell": [[8.748961, 0.0, 0.0], [0.0, 8.748961, 0.0], [0.0, 0.874896, 22.723757]], "positions": [[0.748357, 8.954432, 17.635003], [2.206438, 2.653281, 18.186672], [0.747614, 5.005228, 18.882693], [2.205018, 7.45312, 19.695251], [0.747138, 1.166105, 20.354793], [2.206664, 3.592767, 20.959253], [0.746781, 6.002539, 21.719285], [2.206109, 8.433023, 22.405547], [0.750329, 1.273961, 0.336272], [2.205485, 3.698055, 1.013341], [0.739425, 6.117451, 1.776011], [2.201183, 8.534992, 2.389346], [0.746891, 2.250914, 3.058995], [2.185691, 4.692693, 3.813784], [0.757236, 7.056726, 4.565328], [2.211615, 0.756708, 5.120904], [2.205911, 6.568772, 16.99923], [0.745748, 2.228834, 15.760207], [2.207131, 4.593193, 15.089884], [0.746526, 7.069102, 14.587173], [2.205884, 0.665121, 13.879803], [0.751579, 3.084938, 13.03773], [2.204275, 5.592076, 12.424053], [0.751775, 8.031454, 11.803229], [2.210465, 1.660166, 10.977304], [0.753473, 4.099392, 10.367203], [2.201977, 6.611548, 9.748105], [0.744292, 9.018022, 8.911702], [2.196232, 2.614153, 8.188017], [0.734692, 5.097035, 7.700838], [2.201863, 7.489456, 7.000641], [0.738703, 3.133637, 5.764754], [3.665239, 8.951109, 17.638065], [5.12404, 2.653281, 18.186672], [3.665239, 5.006515, 18.882611], [5.125461, 7.45312, 19.695251], [3.665239, 1.166359, 20.349461], [5.123814, 3.592767, 20.959253], [3.665239, 6.005138, 21.716336], [5.124369, 8.433023, 22.405547], [3.665239, 1.265909, 0.328806], [5.124994, 3.698055, 1.013341], [3.665239, 6.115039, 1.769335], [5.129296, 8.534992, 2.389346], [3.665239, 2.239004, 3.028825], [5.144788, 4.692693, 3.813784], [3.665239, 7.062839, 4.540442], [5.118864, 0.756708, 5.120904], [5.124568, 6.568772, 16.99923], [3.665239, 2.226767, 15.766246], [5.123347, 4.593193, 15.089884], [3.665239, 7.065701, 14.58871], [5.124595, 0.665121, 13.879803], [3.665239, 3.080241, 13.046192], [5.126204, 5.592076, 12.424053], [3.665239, 8.033374, 11.808004], [5.120013, 1.660166, 10.977304], [3.665239, 4.105448, 10.388974], [5.128502, 6.611548, 9.748105], [3.665239, 9.026745, 8.903173], [5.134246, 2.614153, 8.188017], [3.665239, 5.127135, 7.773277], [5.128616, 7.489456, 7.000641], [3.665239, 3.105543, 5.726451], [6.582122, 8.954432, 17.635003], [8.03972, 2.652986, 18.186071], [6.582864, 5.005228, 18.882693], [8.03972, 7.4551, 19.697157], [6.58334, 1.166105, 20.354793], [8.03972, 3.592221, 20.962203], [6.583698, 6.002539, 21.719285], [8.03972, 8.436696, 22.412978], [6.58015, 1.273961, 0.336272], [8.03972, 3.697973, 1.027348], [6.591054, 6.117451, 1.776011], [8.03972, 8.550742, 2.394436], [6.583588, 2.250914, 3.058995], [8.03972, 4.709542, 3.881263], [6.573243, 7.056726, 4.565328], [8.03972, 0.738464, 5.116261], [8.03972, 6.568576, 16.998911], [6.584731, 2.228834, 15.760207], [8.03972, 4.597801, 15.079543], [6.583953, 7.069102, 14.587173], [8.03972, 0.668574, 13.864224], [6.578899, 3.084938, 13.03773], [8.03972, 5.585761, 12.403899], [6.578704, 8.031454, 11.803229], [8.03972, 1.665194, 10.977216], [6.577006, 4.099392, 10.367203], [8.03972, 6.611051, 9.74043], [6.586187, 9.018022, 8.911702], [8.03972, 2.613704, 8.182066], [6.595786, 5.097035, 7.700838], [8.03972, 7.464914, 6.997657], [6.591776, 3.133637, 5.764754], [3.665239, 4.832209, 6.072371]]}}, {"cell": "Σ9(221) tilt boundary with one H", "site": "interstitial, with like sites only 2.91 Å apart, 3 neighbours at 1.80–1.85 Å and the next at 2.73", "energy_from_the_grain_eV": -0.178, "k_mesh": [4, 4, 2], "energy_eV": -1263708.9598276224, "stress_GPa": [[1.5179, -0.0, -0.0], [-0.0, 0.4801, 0.0175], [-0.0, 0.0175, -0.2555]], "total_site_moment_bohr_magnetons": 0.0, "start_made_by": "relaxation in the learned potential PET-OMat", "start_angstrom": {"symbols": ["Au", "Au", "Au", "Au", "Au", "Au", "Au", "Au", "Au", "Au", "Au", "Au", "Au", "Au", "Au", "Au", "Au", "Au", "Au", "Au", "Au", "Au", "Au", "Au", "Au", "Au", "Au", "Au", "Au", "Au", "Au", "Au", "Au", "Au", "Au", "Au", "Au", "Au", "Au", "Au", "Au", "Au", "Au", "Au", "Au", "Au", "Au", "Au", "Au", "Au", "Au", "Au", "Au", "Au", "Au", "Au", "Au", "Au", "Au", "Au", "Au", "Au", "Au", "Au", "Au", "Au", "Au", "Au", "Au", "Au", "Au", "Au", "Au", "Au", "Au", "Au", "Au", "Au", "Au", "Au", "Au", "Au", "Au", "Au", "Au", "Au", "Au", "Au", "Au", "Au", "Au", "Au", "Au", "Au", "Au", "Au", "H"], "cell": [[8.748961, 0.0, 0.0], [0.0, 8.748961, 0.0], [0.0, 0.874896, 22.723757]], "positions": [[0.734298, 8.964408, 17.656909], [2.191498, 2.667944, 18.198817], [0.734123, 5.018296, 18.900473], [2.192023, 7.467439, 19.714203], [0.733495, 1.184161, 20.368071], [2.191573, 3.610054, 20.982134], [0.734289, 6.021785, 21.737474], [2.19234, 8.454204, 22.425124], [0.733538, 1.284859, 0.353811], [2.192641, 3.716295, 1.043101], [0.733726, 6.136245, 1.792329], [2.192194, 8.556053, 2.41569], [0.731357, 2.263731, 3.064003], [2.189134, 4.728866, 3.86464], [0.731655, 7.073664, 4.58255], [2.191406, 0.768528, 5.136371], [2.192498, 6.581917, 17.014595], [0.731724, 2.22706, 15.774028], [2.192039, 4.595871, 15.116716], [0.732066, 7.067662, 14.598955], [2.190196, 0.663086, 13.892625], [0.728873, 3.091319, 13.061202], [2.189613, 5.582514, 12.443159], [0.731925, 8.02419, 11.811124], [2.185203, 1.656972, 11.013711], [0.73535, 4.093244, 10.379439], [2.177283, 6.561657, 9.760664], [0.729664, 9.006583, 8.936224], [2.125106, 2.65087, 8.179503], [0.723287, 5.101067, 7.693689], [2.184972, 7.46218, 7.007706], [0.730265, 3.164562, 5.742233], [3.650206, 8.964547, 17.658102], [5.108914, 2.667944, 18.198817], [3.650206, 5.017693, 18.89998], [5.108389, 7.467439, 19.714203], [3.650206, 1.185711, 20.368015], [5.108839, 3.610054, 20.982134], [3.650206, 6.020814, 21.737557], [5.108072, 8.454204, 22.425124], [3.650206, 1.286138, 0.353478], [5.107771, 3.716295, 1.043101], [3.650206, 6.134596, 1.793225], [5.108218, 8.556053, 2.41569], [3.650206, 2.263541, 3.068399], [5.111278, 4.728866, 3.86464], [3.650206, 7.074387, 4.583024], [5.109006, 0.768528, 5.136371], [5.107915, 6.581917, 17.014595], [3.650206, 2.226991, 15.775084], [5.108373, 4.595871, 15.116716], [3.650206, 7.06504, 14.595953], [5.110216, 0.663086, 13.892625], [3.650206, 3.085693, 13.062419], [5.1108, 5.582514, 12.443159], [3.650206, 8.017324, 11.820252], [5.115209, 1.656972, 11.013711], [3.650206, 4.088126, 10.390931], [5.123129, 6.561657, 9.760664], [3.650206, 8.903202, 9.008587], [5.175306, 2.65087, 8.179503], [3.650206, 5.107528, 7.710651], [5.115441, 7.46218, 7.007706], [3.650206, 3.190553, 5.741466], [6.566114, 8.964408, 17.656909], [8.024687, 2.667427, 18.200051], [6.566289, 5.018296, 18.900473], [8.024687, 7.467472, 19.7146], [6.566917, 1.184161, 20.368071], [8.024687, 3.609363, 20.981857], [6.566123, 6.021785, 21.737474], [8.024687, 8.454852, 22.429063], [6.566875, 1.284859, 0.353811], [8.024687, 3.71765, 1.038663], [6.566687, 6.136245, 1.792329], [8.024687, 8.55766, 2.425563], [6.569055, 2.263731, 3.064003], [8.024687, 4.724959, 3.863255], [6.568757, 7.073664, 4.58255], [8.024687, 0.76707, 5.157112], [8.024687, 6.581825, 17.015669], [6.568688, 2.22706, 15.774028], [8.024687, 4.6019, 15.111896], [6.568347, 7.067662, 14.598955], [8.024687, 0.666483, 13.878875], [6.571539, 3.091319, 13.061202], [8.024687, 5.581522, 12.422609], [6.568487, 8.02419, 11.811124], [8.024687, 1.668675, 10.985715], [6.565062, 4.093244, 10.379439], [8.024687, 6.592004, 9.751052], [6.570749, 9.006583, 8.936224], [8.024687, 2.604948, 8.168693], [6.577125, 5.101067, 7.693689], [8.024687, 7.471376, 7.019062], [6.570147, 3.164562, 5.742233], [3.650206, 1.640586, 7.986664]]}, "relaxed_by_dft_angstrom": {"symbols": ["Au", "Au", "Au", "Au", "Au", "Au", "Au", "Au", "Au", "Au", "Au", "Au", "Au", "Au", "Au", "Au", "Au", "Au", "Au", "Au", "Au", "Au", "Au", "Au", "Au", "Au", "Au", "Au", "Au", "Au", "Au", "Au", "Au", "Au", "Au", "Au", "Au", "Au", "Au", "Au", "Au", "Au", "Au", "Au", "Au", "Au", "Au", "Au", "Au", "Au", "Au", "Au", "Au", "Au", "Au", "Au", "Au", "Au", "Au", "Au", "Au", "Au", "Au", "Au", "Au", "Au", "Au", "Au", "Au", "Au", "Au", "Au", "Au", "Au", "Au", "Au", "Au", "Au", "Au", "Au", "Au", "Au", "Au", "Au", "Au", "Au", "Au", "Au", "Au", "Au", "Au", "Au", "Au", "Au", "Au", "Au", "H"], "cell": [[8.748961, 0.0, 0.0], [0.0, 8.748961, 0.0], [0.0, 0.874896, 22.723757]], "positions": [[0.734552, 8.967498, 17.658743], [2.191116, 2.671059, 18.199795], [0.73347, 5.021779, 18.900946], [2.191766, 7.468127, 19.716337], [0.733369, 1.183008, 20.369538], [2.191438, 3.610156, 20.978427], [0.734587, 6.019888, 21.738957], [2.192476, 8.451113, 22.424512], [0.732862, 1.288625, 0.348691], [2.192704, 3.717702, 1.041745], [0.732927, 6.133642, 1.793544], [2.191164, 8.555512, 2.404122], [0.73173, 2.26437, 3.061193], [2.187896, 4.728122, 3.865669], [0.730772, 7.073076, 4.578468], [2.192249, 0.762048, 5.123887], [2.19301, 6.584592, 17.017096], [0.730731, 2.228033, 15.774231], [2.19207, 4.596513, 15.117252], [0.731562, 7.069827, 14.605287], [2.19178, 0.663229, 13.895663], [0.728575, 3.089405, 13.061233], [2.187354, 5.58228, 12.445705], [0.733326, 8.022961, 11.816943], [2.186603, 1.655457, 11.014307], [0.736781, 4.093948, 10.383146], [2.178427, 6.566562, 9.760657], [0.729006, 9.010615, 8.934441], [2.124702, 2.653166, 8.179096], [0.725065, 5.100145, 7.697694], [2.181787, 7.464238, 7.005928], [0.732063, 3.157889, 5.743603], [3.650206, 8.966878, 17.661837], [5.109297, 2.671059, 18.199795], [3.650206, 5.020368, 18.901226], [5.108646, 7.468127, 19.716337], [3.650206, 1.184857, 20.371184], [5.108974, 3.610156, 20.978427], [3.650206, 6.019462, 21.738409], [5.107936, 8.451113, 22.424512], [3.650206, 1.290511, 0.350243], [5.107708, 3.717702, 1.041745], [3.650206, 6.133545, 1.795911], [5.109249, 8.555512, 2.404122], [3.650206, 2.26409, 3.06427], [5.112516, 4.728122, 3.865669], [3.650206, 7.072794, 4.581553], [5.108163, 0.762048, 5.123887], [5.107402, 6.584592, 17.017096], [3.650206, 2.228193, 15.777959], [5.108343, 4.596513, 15.117252], [3.650206, 7.064559, 14.600236], [5.108632, 0.663229, 13.895663], [3.650206, 3.084788, 13.064754], [5.113058, 5.58228, 12.445705], [3.650206, 8.013435, 11.827578], [5.113809, 1.655457, 11.014307], [3.650206, 4.087893, 10.397376], [5.121985, 6.566562, 9.760657], [3.650206, 8.899391, 9.010813], [5.17571, 2.653166, 8.179096], [3.650206, 5.106312, 7.711518], [5.118625, 7.464238, 7.005928], [3.650206, 3.18702, 5.738075], [6.56586, 8.967498, 17.658743], [8.024687, 2.671999, 18.200336], [6.566942, 5.021779, 18.900946], [8.024687, 7.468501, 19.716824], [6.567044, 1.183008, 20.369538], [8.024687, 3.610244, 20.978767], [6.565825, 6.019888, 21.738957], [8.024687, 8.45165, 22.428773], [6.56755, 1.288625, 0.348691], [8.024687, 3.718547, 1.038104], [6.567485, 6.133642, 1.793544], [8.024687, 8.558857, 2.416806], [6.568682, 2.26437, 3.061193], [8.024687, 4.723233, 3.866985], [6.56964, 7.073076, 4.578468], [8.024687, 0.764216, 5.14903], [8.024687, 6.586294, 17.017408], [6.569681, 2.228033, 15.774231], [8.024687, 4.604797, 15.111383], [6.568851, 7.069827, 14.605287], [8.024687, 0.666237, 13.878963], [6.571837, 3.089405, 13.061233], [8.024687, 5.583657, 12.422905], [6.567086, 8.022961, 11.816943], [8.024687, 1.664656, 10.989374], [6.563631, 4.093948, 10.383146], [8.024687, 6.597023, 9.751458], [6.571407, 9.010615, 8.934441], [8.024687, 2.608894, 8.171694], [6.575348, 5.100145, 7.697694], [8.024687, 7.468552, 7.017794], [6.56835, 3.157889, 5.743603], [3.650206, 1.621598, 7.976809]]}}, {"cell": "Σ9(221) tilt boundary with one H", "site": "interstitial, with like sites only 2.91 Å apart, 4 neighbours at 1.90–1.98 Å and the next at 3.41", "energy_from_the_grain_eV": -0.104, "k_mesh": [4, 4, 2], "energy_eV": -1263708.8870358912, "stress_GPa": [[1.5529, -0.0, -0.0], [-0.0, 0.5379, -0.0293], [-0.0, -0.0293, -0.2294]], "total_site_moment_bohr_magnetons": 0.0, "start_made_by": "relaxation in the learned potential PET-OMat", "start_angstrom": {"symbols": ["Au", "Au", "Au", "Au", "Au", "Au", "Au", "Au", "Au", "Au", "Au", "Au", "Au", "Au", "Au", "Au", "Au", "Au", "Au", "Au", "Au", "Au", "Au", "Au", "Au", "Au", "Au", "Au", "Au", "Au", "Au", "Au", "Au", "Au", "Au", "Au", "Au", "Au", "Au", "Au", "Au", "Au", "Au", "Au", "Au", "Au", "Au", "Au", "Au", "Au", "Au", "Au", "Au", "Au", "Au", "Au", "Au", "Au", "Au", "Au", "Au", "Au", "Au", "Au", "Au", "Au", "Au", "Au", "Au", "Au", "Au", "Au", "Au", "Au", "Au", "Au", "Au", "Au", "Au", "Au", "Au", "Au", "Au", "Au", "Au", "Au", "Au", "Au", "Au", "Au", "Au", "Au", "Au", "Au", "Au", "Au", "H"], "cell": [[8.748961, 0.0, 0.0], [0.0, 8.748961, 0.0], [0.0, 0.874896, 22.723757]], "positions": [[0.733885, 8.938048, 17.617279], [2.183391, 2.643801, 18.185744], [0.733885, 5.000699, 18.868576], [2.186727, 7.447068, 19.685881], [0.733885, 1.156285, 20.344116], [2.189427, 3.590073, 20.958188], [0.733885, 6.000859, 21.717494], [2.195041, 8.433849, 22.401813], [0.733885, 1.261737, 0.328003], [2.193132, 3.69126, 1.017233], [0.733885, 6.106351, 1.770591], [2.191718, 8.530029, 2.3919], [0.733885, 2.240354, 3.042792], [2.191089, 4.690484, 3.851586], [0.733885, 7.041381, 4.553742], [2.191836, 0.742435, 5.109808], [2.194207, 6.548007, 16.977108], [0.733885, 2.211297, 15.736781], [2.17763, 4.597912, 15.036502], [0.733885, 7.071577, 14.567306], [2.192913, 0.656332, 13.823841], [0.733885, 3.076508, 13.000553], [2.193051, 5.594294, 12.375105], [0.733885, 8.029506, 11.767659], [2.189361, 1.659832, 10.934679], [0.733885, 4.104726, 10.336624], [2.189655, 6.605293, 9.702129], [0.733885, 9.026074, 8.860435], [2.192097, 2.626384, 8.153664], [0.733885, 5.094989, 7.658794], [2.192603, 7.461899, 6.98013], [0.733885, 3.130233, 5.739001], [3.6397, 8.94069, 17.625418], [5.108365, 2.635166, 18.219721], [3.646837, 5.011906, 18.8884], [5.108365, 7.458254, 19.688651], [3.650916, 1.165429, 20.338871], [5.108365, 3.599055, 20.966686], [3.649005, 6.00866, 21.717413], [5.108365, 8.433873, 22.406272], [3.649765, 1.26222, 0.328596], [5.108365, 3.692197, 1.016558], [3.649565, 6.105001, 1.776439], [5.108365, 8.530054, 2.393541], [3.649951, 2.240214, 3.04378], [5.108365, 4.689241, 3.850902], [3.650567, 7.040713, 4.555973], [5.108365, 0.743363, 5.109803], [5.108365, 6.578555, 16.988524], [3.576757, 2.190361, 15.7094], [5.108365, 4.616796, 15.050198], [3.649693, 7.072953, 14.563454], [5.108365, 0.662242, 13.820211], [3.648776, 3.089423, 12.990843], [5.108365, 5.593466, 12.384875], [3.650242, 8.026111, 11.752871], [5.108365, 1.660782, 10.937949], [3.651562, 4.10446, 10.328272], [5.108365, 6.601311, 9.703518], [3.649803, 9.026619, 8.866747], [5.108365, 2.624076, 8.151772], [3.650656, 5.097155, 7.655753], [5.108365, 7.465366, 6.98236], [3.649769, 3.130656, 5.73874], [6.577031, 8.94069, 17.625418], [8.03334, 2.643801, 18.185744], [6.569894, 5.011906, 18.8884], [8.030004, 7.447068, 19.685881], [6.565815, 1.165429, 20.338871], [8.027304, 3.590073, 20.958188], [6.567726, 6.00866, 21.717413], [8.02169, 8.433849, 22.401813], [6.566966, 1.26222, 0.328596], [8.023599, 3.69126, 1.017233], [6.567166, 6.105001, 1.776439], [8.025013, 8.530029, 2.3919], [6.56678, 2.240214, 3.04378], [8.025642, 4.690484, 3.851586], [6.566164, 7.040713, 4.555973], [8.024895, 0.742435, 5.109808], [8.022524, 6.548007, 16.977108], [6.639974, 2.190361, 15.7094], [8.039101, 4.597912, 15.036502], [6.567038, 7.072953, 14.563454], [8.023817, 0.656332, 13.823841], [6.567955, 3.089423, 12.990843], [8.02368, 5.594294, 12.375105], [6.566488, 8.026111, 11.752871], [8.02737, 1.659832, 10.934679], [6.565169, 4.10446, 10.328272], [8.027076, 6.605293, 9.702129], [6.566928, 9.026619, 8.866747], [8.024634, 2.626384, 8.153664], [6.566075, 5.097155, 7.655753], [8.024128, 7.461899, 6.98013], [6.566962, 3.130656, 5.73874], [5.108365, 3.184062, 16.35653]]}, "relaxed_by_dft_angstrom": {"symbols": ["Au", "Au", "Au", "Au", "Au", "Au", "Au", "Au", "Au", "Au", "Au", "Au", "Au", "Au", "Au", "Au", "Au", "Au", "Au", "Au", "Au", "Au", "Au", "Au", "Au", "Au", "Au", "Au", "Au", "Au", "Au", "Au", "Au", "Au", "Au", "Au", "Au", "Au", "Au", "Au", "Au", "Au", "Au", "Au", "Au", "Au", "Au", "Au", "Au", "Au", "Au", "Au", "Au", "Au", "Au", "Au", "Au", "Au", "Au", "Au", "Au", "Au", "Au", "Au", "Au", "Au", "Au", "Au", "Au", "Au", "Au", "Au", "Au", "Au", "Au", "Au", "Au", "Au", "Au", "Au", "Au", "Au", "Au", "Au", "Au", "Au", "Au", "Au", "Au", "Au", "Au", "Au", "Au", "Au", "Au", "Au", "H"], "cell": [[8.748961, 0.0, 0.0], [0.0, 8.748961, 0.0], [0.0, 0.874896, 22.723757]], "positions": [[0.733885, 8.945655, 17.627179], [2.181952, 2.644502, 18.191524], [0.733885, 5.00247, 18.870361], [2.187287, 7.444263, 19.688342], [0.733885, 1.150285, 20.357401], [2.190501, 3.587831, 20.957249], [0.733885, 5.995311, 21.720032], [2.195886, 8.42606, 22.406582], [0.733885, 1.266659, 0.326905], [2.193679, 3.694209, 1.01973], [0.733885, 6.106552, 1.774791], [2.191324, 8.531705, 2.385697], [0.733885, 2.242321, 3.040189], [2.190938, 4.689964, 3.85454], [0.733885, 7.040639, 4.553277], [2.191853, 0.739486, 5.102565], [2.19027, 6.557341, 16.976019], [0.733885, 2.2161, 15.738746], [2.180099, 4.60671, 15.031973], [0.733885, 7.072738, 14.558765], [2.191108, 0.658497, 13.817902], [0.733885, 3.081664, 13.000962], [2.194299, 5.594451, 12.366223], [0.733885, 8.027189, 11.761438], [2.188423, 1.660667, 10.934956], [0.733885, 4.10363, 10.331875], [2.190086, 6.604316, 9.695068], [0.733885, 9.024358, 8.861247], [2.191893, 2.625353, 8.153585], [0.733885, 5.093644, 7.652633], [2.1931, 7.463619, 6.977419], [0.733885, 3.122016, 5.738557], [3.644255, 8.943325, 17.628242], [5.108365, 2.641981, 18.228799], [3.64379, 5.014674, 18.885361], [5.108365, 7.450919, 19.689247], [3.651014, 1.158187, 20.346956], [5.108365, 3.593861, 20.962745], [3.649131, 6.002351, 21.71889], [5.108365, 8.425434, 22.409149], [3.649499, 1.264701, 0.329247], [5.108365, 3.692999, 1.015304], [3.650787, 6.104087, 1.781991], [5.108365, 8.532861, 2.388703], [3.651118, 2.242532, 3.042396], [5.108365, 4.687917, 3.855477], [3.65123, 7.0409, 4.553606], [5.108365, 0.740049, 5.107566], [5.108365, 6.577172, 16.985843], [3.570231, 2.192739, 15.711293], [5.108365, 4.619712, 15.042931], [3.650401, 7.078688, 14.561416], [5.108365, 0.671275, 13.822825], [3.64947, 3.091178, 12.99143], [5.108365, 5.59667, 12.380075], [3.650549, 8.028184, 11.752201], [5.108365, 1.660293, 10.937366], [3.652067, 4.100759, 10.325133], [5.108365, 6.600445, 9.700755], [3.650108, 9.025073, 8.86809], [5.108365, 2.621606, 8.149977], [3.650091, 5.095178, 7.652789], [5.108365, 7.462908, 6.981084], [3.649135, 3.123993, 5.738687], [6.572476, 8.943325, 17.628242], [8.034779, 2.644502, 18.191524], [6.57294, 5.014674, 18.885361], [8.029443, 7.444263, 19.688342], [6.565717, 1.158187, 20.346956], [8.02623, 3.587831, 20.957249], [6.5676, 6.002351, 21.71889], [8.020845, 8.42606, 22.406582], [6.567232, 1.264701, 0.329247], [8.023052, 3.694209, 1.01973], [6.565944, 6.104087, 1.781991], [8.025407, 8.531705, 2.385697], [6.565612, 2.242532, 3.042396], [8.025792, 4.689964, 3.85454], [6.565501, 7.0409, 4.553606], [8.024878, 0.739486, 5.102565], [8.02646, 6.557341, 16.976019], [6.6465, 2.192739, 15.711293], [8.036632, 4.60671, 15.031973], [6.566329, 7.078688, 14.561416], [8.025623, 0.658497, 13.817902], [6.567261, 3.091178, 12.99143], [8.022432, 5.594451, 12.366223], [6.566182, 8.028184, 11.752201], [8.028308, 1.660667, 10.934956], [6.564664, 4.100759, 10.325133], [8.026645, 6.604316, 9.695068], [6.566622, 9.025073, 8.86809], [8.024838, 2.625353, 8.153585], [6.566639, 5.095178, 7.652789], [8.02363, 7.463619, 6.977419], [6.567595, 3.123993, 5.738687], [5.108365, 3.18314, 16.403973]]}}, {"cell": "Σ9(221) tilt boundary with one H", "site": "in place of one Au, 1.7 Å from site 10, with like sites only 2.92 Å apart, 3 neighbours at 1.82–1.85 Å and the next at 3.35", "energy_from_the_grain_eV": 0.064, "k_mesh": [4, 4, 2], "energy_eV": -1250545.2192871468, "stress_GPa": [[2.0334, -0.0, -0.0], [-0.0, 1.0868, 0.0611], [-0.0, 0.0611, 0.3484]], "total_site_moment_bohr_magnetons": 0.0, "start_made_by": "relaxation in the learned potential PET-OMat", "start_angstrom": {"symbols": ["Au", "Au", "Au", "Au", "Au", "Au", "Au", "Au", "Au", "Au", "Au", "Au", "Au", "Au", "Au", "Au", "Au", "Au", "Au", "Au", "Au", "Au", "Au", "Au", "Au", "Au", "Au", "Au", "Au", "Au", "Au", "Au", "Au", "Au", "Au", "Au", "Au", "Au", "Au", "Au", "Au", "Au", "Au", "Au", "Au", "Au", "Au", "Au", "Au", "Au", "Au", "Au", "Au", "Au", "Au", "Au", "Au", "Au", "Au", "Au", "Au", "Au", "Au", "Au", "Au", "Au", "Au", "Au", "Au", "Au", "Au", "Au", "Au", "Au", "Au", "Au", "Au", "Au", "Au", "Au", "Au", "Au", "Au", "Au", "Au", "Au", "H", "Au", "Au", "Au", "Au", "Au", "Au", "Au", "Au", "Au"], "cell": [[8.748961, 0.0, 0.0], [0.0, 8.748961, 0.0], [0.0, 0.874896, 22.723757]], "positions": [[0.733906, 8.947085, 17.636816], [2.191157, 2.649429, 18.194808], [0.732333, 5.001008, 18.891666], [2.190813, 7.452778, 19.706359], [0.734561, 1.160098, 20.367818], [2.190628, 3.592471, 20.98205], [0.733578, 6.007466, 21.735224], [2.192994, 8.437382, 22.431353], [0.735014, 1.273829, 0.358385], [2.19363, 3.706775, 1.047188], [0.734754, 6.120207, 1.804573], [2.192838, 8.548468, 2.425418], [0.736473, 2.263713, 3.07889], [2.192724, 4.712982, 3.890685], [0.735586, 7.066063, 4.592211], [2.193101, 0.765515, 5.151741], [2.193908, 6.561743, 17.005279], [0.722956, 2.234574, 15.771052], [2.175068, 4.588282, 15.089976], [0.72131, 7.055647, 14.565554], [2.200751, 0.643553, 13.893365], [0.732453, 3.080373, 13.055688], [2.139496, 5.604732, 12.444332], [0.716302, 8.008002, 11.836813], [2.200524, 1.683182, 10.99067], [0.77024, 4.105831, 10.422875], [2.18796, 6.629786, 9.76391], [0.732749, 9.046957, 8.928706], [2.190648, 2.639099, 8.197837], [0.735631, 5.121753, 7.69898], [2.193101, 7.485846, 7.03048], [0.7329, 3.153216, 5.782476], [3.650676, 8.948967, 17.645351], [5.110195, 2.649429, 18.194808], [3.650676, 4.999364, 18.900642], [5.110539, 7.452778, 19.706359], [3.650676, 1.167412, 20.366879], [5.110724, 3.592471, 20.98205], [3.650676, 6.00757, 21.735411], [5.108358, 8.437382, 22.431353], [3.650676, 1.273392, 0.359287], [5.107723, 3.706775, 1.047188], [3.650676, 6.120817, 1.806687], [5.108514, 8.548468, 2.425418], [3.650676, 2.261141, 3.082811], [5.108628, 4.712982, 3.890685], [3.650676, 7.065047, 4.597047], [5.108251, 0.765515, 5.151741], [5.107445, 6.561743, 17.005279], [3.650676, 2.22618, 15.76775], [5.126284, 4.588282, 15.089976], [3.650676, 7.024348, 14.580232], [5.100601, 0.643553, 13.893365], [3.650676, 3.089028, 13.054668], [5.161856, 5.604732, 12.444332], [3.650676, 8.038341, 11.812149], [5.100828, 1.683182, 10.99067], [3.650676, 4.150876, 10.412004], [5.113392, 6.629786, 9.76391], [3.650676, 9.044274, 8.92172], [5.110704, 2.639099, 8.197837], [3.650676, 5.112253, 7.728432], [5.108251, 7.485846, 7.03048], [3.650676, 3.159133, 5.785594], [6.567447, 8.947085, 17.636816], [8.025157, 2.637674, 18.212782], [6.569019, 5.001008, 18.891666], [8.025157, 7.444641, 19.689597], [6.566791, 1.160098, 20.367818], [8.025157, 3.592677, 20.983881], [6.567774, 6.007466, 21.735224], [8.025157, 8.434001, 22.424064], [6.566338, 1.273829, 0.358385], [8.025157, 3.706339, 1.047408], [6.566598, 6.120207, 1.804573], [8.025157, 8.546604, 2.416796], [6.564879, 2.263713, 3.07889], [8.025157, 4.713708, 3.888773], [6.565766, 7.066063, 4.592211], [8.025157, 0.769156, 5.133294], [8.025157, 6.545109, 16.977696], [6.578396, 2.234574, 15.771052], [8.025157, 4.625795, 14.976015], [6.580042, 7.055647, 14.565554], [8.025157, 0.660383, 13.886023], [6.568899, 3.080373, 13.055688], [8.025157, 5.145602, 10.758444], [6.58505, 8.008002, 11.836813], [8.025157, 1.656723, 11.004951], [6.531112, 4.105831, 10.422875], [8.025157, 6.674406, 9.769275], [6.568603, 9.046957, 8.928706], [8.025157, 2.647576, 8.200703], [6.565721, 5.121753, 7.69898], [8.025157, 7.49742, 7.014961], [6.568453, 3.153216, 5.782476]]}, "relaxed_by_dft_angstrom": {"symbols": ["Au", "Au", "Au", "Au", "Au", "Au", "Au", "Au", "Au", "Au", "Au", "Au", "Au", "Au", "Au", "Au", "Au", "Au", "Au", "Au", "Au", "Au", "Au", "Au", "Au", "Au", "Au", "Au", "Au", "Au", "Au", "Au", "Au", "Au", "Au", "Au", "Au", "Au", "Au", "Au", "Au", "Au", "Au", "Au", "Au", "Au", "Au", "Au", "Au", "Au", "Au", "Au", "Au", "Au", "Au", "Au", "Au", "Au", "Au", "Au", "Au", "Au", "Au", "Au", "Au", "Au", "Au", "Au", "Au", "Au", "Au", "Au", "Au", "Au", "Au", "Au", "Au", "Au", "Au", "Au", "Au", "Au", "Au", "Au", "Au", "Au", "H", "Au", "Au", "Au", "Au", "Au", "Au", "Au", "Au", "Au"], "cell": [[8.748961, 0.0, 0.0], [0.0, 8.748961, 0.0], [0.0, 0.874896, 22.723757]], "positions": [[0.733356, 8.949644, 17.63517], [2.191333, 2.649312, 18.196793], [0.731842, 5.001876, 18.89264], [2.189985, 7.452863, 19.70526], [0.735464, 1.158305, 20.372183], [2.190406, 3.59245, 20.980614], [0.733761, 6.006773, 21.73604], [2.194215, 8.435412, 22.431389], [0.735056, 1.276252, 0.358807], [2.194543, 3.708189, 1.045304], [0.735812, 6.119922, 1.804972], [2.193762, 8.548996, 2.421785], [0.737556, 2.264432, 3.079278], [2.191897, 4.711483, 3.890111], [0.735596, 7.064901, 4.590139], [2.190963, 0.762365, 5.15301], [2.193255, 6.560394, 17.005311], [0.718066, 2.244388, 15.772224], [2.174355, 4.593321, 15.081909], [0.722632, 7.061978, 14.568203], [2.200458, 0.649522, 13.900897], [0.729475, 3.084969, 13.055351], [2.136609, 5.606803, 12.441563], [0.716685, 8.006968, 11.845634], [2.199153, 1.679135, 10.989105], [0.775118, 4.102531, 10.433335], [2.186766, 6.628073, 9.768874], [0.731818, 9.046431, 8.923982], [2.192148, 2.625232, 8.18701], [0.733241, 5.115069, 7.718115], [2.193233, 7.475948, 7.029907], [0.729836, 3.155743, 5.784314], [3.650676, 8.949008, 17.640856], [5.11002, 2.649312, 18.196793], [3.650676, 5.000319, 18.901496], [5.111368, 7.452863, 19.70526], [3.650676, 1.165155, 20.36582], [5.110947, 3.59245, 20.980614], [3.650676, 6.007767, 21.733714], [5.107138, 8.435412, 22.431389], [3.650676, 1.276796, 0.355486], [5.106809, 3.708189, 1.045304], [3.650676, 6.119594, 1.808606], [5.10759, 8.548996, 2.421785], [3.650676, 2.258362, 3.081279], [5.109456, 4.711483, 3.890111], [3.650676, 7.06442, 4.596402], [5.110389, 0.762365, 5.15301], [5.108097, 6.560394, 17.005311], [3.650676, 2.238834, 15.771863], [5.126997, 4.593321, 15.081909], [3.650676, 7.03058, 14.582515], [5.100894, 0.649522, 13.900897], [3.650676, 3.086443, 13.054303], [5.164743, 5.606803, 12.441563], [3.650676, 8.039908, 11.820243], [5.102199, 1.679135, 10.989105], [3.650676, 4.143903, 10.413868], [5.114586, 6.628073, 9.768874], [3.650676, 9.033704, 8.925195], [5.109204, 2.625232, 8.18701], [3.650676, 5.10381, 7.73357], [5.108119, 7.475948, 7.029907], [3.650676, 3.157972, 5.780058], [6.567996, 8.949644, 17.63517], [8.025157, 2.637828, 18.215614], [6.56951, 5.001876, 18.89264], [8.025157, 7.444888, 19.689273], [6.565888, 1.158305, 20.372183], [8.025157, 3.591706, 20.982804], [6.567591, 6.006773, 21.73604], [8.025157, 8.430615, 22.42375], [6.566296, 1.276252, 0.358807], [8.025157, 3.706947, 1.045454], [6.56554, 6.119922, 1.804972], [8.025157, 8.547667, 2.40968], [6.563796, 2.264432, 3.079278], [8.025157, 4.711777, 3.882638], [6.565757, 7.064901, 4.590139], [8.025157, 0.766002, 5.126218], [8.025157, 6.542354, 16.979318], [6.583286, 2.244388, 15.772224], [8.025157, 4.642383, 14.949092], [6.57872, 7.061978, 14.568203], [8.025157, 0.661148, 13.885584], [6.571878, 3.084969, 13.055351], [8.025157, 5.150515, 10.739295], [6.584667, 8.006968, 11.845634], [8.025157, 1.656747, 11.006555], [6.526235, 4.102531, 10.433335], [8.025157, 6.690346, 9.772228], [6.569535, 9.046431, 8.923982], [8.025157, 2.651715, 8.205846], [6.568111, 5.115069, 7.718115], [8.025157, 7.493076, 7.010599], [6.571517, 3.155743, 5.784314]]}}, {"cell": "clean Σ11(113) tilt boundary", "k_mesh": [4, 4, 2], "energy_eV": -1263695.1050534805, "stress_GPa": [[1.6013, 0.0228, -0.0602], [0.0228, 1.009, -0.0839], [-0.0602, -0.0839, 0.1366]], "total_site_moment_bohr_magnetons": 0.0, "start_made_by": "relaxation in the learned potential PET-OMat", "start_angstrom": {"symbols": ["Au", "Au", "Au", "Au", "Au", "Au", "Au", "Au", "Au", "Au", "Au", "Au", "Au", "Au", "Au", "Au", "Au", "Au", "Au", "Au", "Au", "Au", "Au", "Au", "Au", "Au", "Au", "Au", "Au", "Au", "Au", "Au", "Au", "Au", "Au", "Au", "Au", "Au", "Au", "Au", "Au", "Au", "Au", "Au", "Au", "Au", "Au", "Au", "Au", "Au", "Au", "Au", "Au", "Au", "Au", "Au", "Au", "Au", "Au", "Au", "Au", "Au", "Au", "Au", "Au", "Au", "Au", "Au", "Au", "Au", "Au", "Au", "Au", "Au", "Au", "Au", "Au", "Au", "Au", "Au", "Au", "Au", "Au", "Au", "Au", "Au", "Au", "Au", "Au", "Au", "Au", "Au", "Au", "Au", "Au", "Au"], "cell": [[8.748961, 0.0, -0.0], [0.0, 9.672341, 0.0], [-1.45816, 0.322411, 20.203903]], "positions": [[1.474496, 0.889188, 15.903014], [1.472455, 3.501271, 17.052538], [0.012107, 1.27836, 18.371809], [0.009896, 3.880504, 19.562474], [2.925532, 1.340649, 0.649553], [2.923322, 3.942793, 1.840217], [1.462973, 1.719882, 3.159488], [1.460933, 4.331966, 4.309012], [0.013176, 3.117841, 14.535569], [1.46879, 0.89803, 13.159774], [1.469209, 3.515287, 12.022887], [0.009664, 1.307419, 10.686783], [2.925765, 3.913735, 9.525243], [1.46622, 1.705866, 8.18914], [1.466639, 4.323123, 7.052253], [2.922253, 2.103312, 5.676458], [2.932656, 5.725358, 15.903014], [2.930615, 8.337442, 17.052538], [1.470267, 6.114531, 18.371809], [1.468057, 8.716675, 19.562474], [4.383692, 6.17682, 0.649553], [4.381482, 8.778964, 1.840217], [2.921134, 6.556053, 3.159488], [2.919093, 9.168136, 4.309012], [1.471336, 7.954012, 14.535569], [2.92695, 5.734201, 13.159774], [2.927369, 8.351458, 12.022887], [1.467824, 6.143589, 10.686783], [4.383925, 8.749905, 9.525243], [2.92438, 6.542037, 8.18914], [2.924799, 9.159294, 7.052253], [4.380413, 6.939483, 5.676458], [4.390816, 0.889188, 15.903014], [4.388776, 3.501271, 17.052538], [2.928428, 1.27836, 18.371809], [2.926217, 3.880504, 19.562474], [5.841853, 1.340649, 0.649553], [5.839642, 3.942793, 1.840217], [4.379294, 1.719882, 3.159488], [4.377253, 4.331966, 4.309012], [2.929496, 3.117841, 14.535569], [4.38511, 0.89803, 13.159774], [4.385529, 3.515287, 12.022887], [2.925984, 1.307419, 10.686783], [5.842086, 3.913735, 9.525243], [4.382541, 1.705866, 8.18914], [4.382959, 4.323123, 7.052253], [5.838574, 2.103312, 5.676458], [5.848977, 5.725358, 15.903014], [5.846936, 8.337442, 17.052538], [4.386588, 6.114531, 18.371809], [4.384377, 8.716675, 19.562474], [7.300013, 6.17682, 0.649553], [7.297802, 8.778964, 1.840217], [5.837454, 6.556053, 3.159488], [5.835413, 9.168136, 4.309012], [4.387656, 7.954012, 14.535569], [5.84327, 5.734201, 13.159774], [5.843689, 8.351458, 12.022887], [4.384144, 6.143589, 10.686783], [7.300246, 8.749905, 9.525243], [5.840701, 6.542037, 8.18914], [5.84112, 9.159294, 7.052253], [7.296734, 6.939483, 5.676458], [7.307137, 0.889188, 15.903014], [7.305096, 3.501271, 17.052538], [5.844748, 1.27836, 18.371809], [5.842537, 3.880504, 19.562474], [0.009212, 1.340649, 0.649553], [0.007001, 3.942793, 1.840217], [7.295614, 1.719882, 3.159488], [7.293574, 4.331966, 4.309012], [5.845817, 3.117841, 14.535569], [7.301431, 0.89803, 13.159774], [7.30185, 3.515287, 12.022887], [5.842305, 1.307419, 10.686783], [0.009445, 3.913735, 9.525243], [7.298861, 1.705866, 8.18914], [7.29928, 4.323123, 7.052253], [0.005933, 2.103312, 5.676458], [0.016336, 5.725358, 15.903014], [0.014295, 8.337442, 17.052538], [7.302908, 6.114531, 18.371809], [7.300698, 8.716675, 19.562474], [1.467372, 6.17682, 0.649553], [1.465161, 8.778964, 1.840217], [0.004813, 6.556053, 3.159488], [0.002772, 9.168136, 4.309012], [7.303977, 7.954012, 14.535569], [0.010629, 5.734201, 13.159774], [0.011048, 8.351458, 12.022887], [7.300465, 6.143589, 10.686783], [1.467605, 8.749905, 9.525243], [0.00806, 6.542037, 8.18914], [0.008479, 9.159294, 7.052253], [1.464093, 6.939483, 5.676458]]}, "relaxed_by_dft_angstrom": {"symbols": ["Au", "Au", "Au", "Au", "Au", "Au", "Au", "Au", "Au", "Au", "Au", "Au", "Au", "Au", "Au", "Au", "Au", "Au", "Au", "Au", "Au", "Au", "Au", "Au", "Au", "Au", "Au", "Au", "Au", "Au", "Au", "Au", "Au", "Au", "Au", "Au", "Au", "Au", "Au", "Au", "Au", "Au", "Au", "Au", "Au", "Au", "Au", "Au", "Au", "Au", "Au", "Au", "Au", "Au", "Au", "Au", "Au", "Au", "Au", "Au", "Au", "Au", "Au", "Au", "Au", "Au", "Au", "Au", "Au", "Au", "Au", "Au", "Au", "Au", "Au", "Au", "Au", "Au", "Au", "Au", "Au", "Au", "Au", "Au", "Au", "Au", "Au", "Au", "Au", "Au", "Au", "Au", "Au", "Au", "Au", "Au"], "cell": [[8.748961, 0.0, 0.0], [0.0, 9.672341, 0.0], [-1.45816, 0.322411, 20.203903]], "positions": [[1.462733, 0.82337, 15.901835], [1.465332, 3.448402, 17.048125], [0.008065, 1.247848, 18.374719], [0.009498, 3.867455, 19.557189], [2.92593, 1.353698, 0.654838], [2.927363, 3.973306, 1.837307], [1.470097, 1.772751, 3.163901], [1.472696, 4.397784, 4.310191], [0.010022, 3.039723, 14.536268], [1.473554, 0.843399, 13.15572], [1.470501, 3.47619, 12.028495], [0.010741, 1.298794, 10.679949], [2.924688, 3.92236, 9.532078], [1.464928, 1.744964, 8.183531], [1.461875, 4.377754, 7.056307], [2.925407, 2.181431, 5.675758], [2.920893, 5.65954, 15.901835], [2.923492, 8.284573, 17.048125], [1.466226, 6.084018, 18.374719], [1.467659, 8.703626, 19.557189], [4.384091, 6.189869, 0.654838], [4.385524, 8.809476, 1.837307], [2.928257, 6.608922, 3.163901], [2.930856, 9.233954, 4.310191], [1.468182, 7.875893, 14.536268], [2.931714, 5.67957, 13.15572], [2.928662, 8.31236, 12.028495], [1.468901, 6.134964, 10.679949], [4.382848, 8.75853, 9.532078], [2.923088, 6.581134, 8.183531], [2.920035, 9.213925, 7.056307], [4.383567, 7.017601, 5.675758], [4.379053, 0.82337, 15.901835], [4.381652, 3.448402, 17.048125], [2.924386, 1.247848, 18.374719], [2.925819, 3.867455, 19.557189], [5.842251, 1.353698, 0.654838], [5.843684, 3.973306, 1.837307], [4.386417, 1.772751, 3.163901], [4.389017, 4.397784, 4.310191], [2.926343, 3.039723, 14.536268], [4.389874, 0.843399, 13.15572], [4.386822, 3.47619, 12.028495], [2.927061, 1.298794, 10.679949], [5.841008, 3.92236, 9.532078], [4.381248, 1.744964, 8.183531], [4.378195, 4.377754, 7.056307], [5.841727, 2.181431, 5.675758], [5.837213, 5.65954, 15.901835], [5.839812, 8.284573, 17.048125], [4.382546, 6.084018, 18.374719], [4.383979, 8.703626, 19.557189], [7.300411, 6.189869, 0.654838], [7.301844, 8.809476, 1.837307], [5.844578, 6.608922, 3.163901], [5.847177, 9.233954, 4.310191], [4.384503, 7.875893, 14.536268], [5.848035, 5.67957, 13.15572], [5.844982, 8.31236, 12.028495], [4.385221, 6.134964, 10.679949], [7.299168, 8.75853, 9.532078], [5.839408, 6.581134, 8.183531], [5.836355, 9.213925, 7.056307], [7.299887, 7.017601, 5.675758], [7.295373, 0.82337, 15.901835], [7.297973, 3.448402, 17.048125], [5.840706, 1.247848, 18.374719], [5.842139, 3.867455, 19.557189], [0.00961, 1.353698, 0.654838], [0.011043, 3.973306, 1.837307], [7.302738, 1.772751, 3.163901], [7.305337, 4.397784, 4.310191], [5.842663, 3.039723, 14.536268], [7.306195, 0.843399, 13.15572], [7.303142, 3.47619, 12.028495], [5.843382, 1.298794, 10.679949], [0.008368, 3.92236, 9.532078], [7.297568, 1.744964, 8.183531], [7.294516, 4.377754, 7.056307], [0.009086, 2.181431, 5.675758], [0.004572, 5.65954, 15.901835], [0.007172, 8.284573, 17.048125], [7.298866, 6.084018, 18.374719], [7.300299, 8.703626, 19.557189], [1.46777, 6.189869, 0.654838], [1.469203, 8.809476, 1.837307], [0.011937, 6.608922, 3.163901], [0.014536, 9.233954, 4.310191], [7.300823, 7.875893, 14.536268], [0.015394, 5.67957, 13.15572], [0.012341, 8.31236, 12.028495], [7.301542, 6.134964, 10.679949], [1.466528, 8.75853, 9.532078], [0.006767, 6.581134, 8.183531], [0.003715, 9.213925, 7.056307], [1.467247, 7.017601, 5.675758]]}}, {"cell": "Σ11(113) tilt boundary with one H", "site": "interstitial, with like sites only 2.92 Å apart, 3 neighbours at 1.80–1.83 Å and the next at 3.13", "energy_from_the_grain_eV": -0.164, "k_mesh": [4, 4, 2], "energy_eV": -1263710.4045028554, "stress_GPa": [[1.2563, 0.0196, -0.0537], [0.0196, 0.4945, -0.0671], [-0.0537, -0.0671, -0.2406]], "total_site_moment_bohr_magnetons": 0.0, "start_made_by": "relaxation in the learned potential PET-OMat", "start_angstrom": {"symbols": ["Au", "Au", "Au", "Au", "Au", "Au", "Au", "Au", "Au", "Au", "Au", "Au", "Au", "Au", "Au", "Au", "Au", "Au", "Au", "Au", "Au", "Au", "Au", "Au", "Au", "Au", "Au", "Au", "Au", "Au", "Au", "Au", "Au", "Au", "Au", "Au", "Au", "Au", "Au", "Au", "Au", "Au", "Au", "Au", "Au", "Au", "Au", "Au", "Au", "Au", "Au", "Au", "Au", "Au", "Au", "Au", "Au", "Au", "Au", "Au", "Au", "Au", "Au", "Au", "Au", "Au", "Au", "Au", "Au", "Au", "Au", "Au", "Au", "Au", "Au", "Au", "Au", "Au", "Au", "Au", "Au", "Au", "Au", "Au", "Au", "Au", "Au", "Au", "Au", "Au", "Au", "Au", "Au", "Au", "Au", "Au", "H"], "cell": [[8.748961, 0.0, 0.0], [0.0, 9.672341, 0.0], [-1.45816, 0.322411, 20.203903]], "positions": [[1.469218, 0.79227, 15.908364], [1.475943, 3.422112, 17.047767], [0.019328, 1.230497, 18.373962], [0.025643, 3.862983, 19.551542], [2.937412, 1.350008, 0.640595], [2.932101, 3.985162, 1.819916], [1.485751, 1.811157, 3.155593], [1.478039, 4.433822, 4.311158], [0.021899, 3.016062, 14.541226], [1.491544, 0.819924, 13.166884], [1.490026, 3.461392, 12.045526], [0.02971, 1.302312, 10.694956], [2.932244, 3.92261, 9.565187], [1.480288, 1.779697, 8.201608], [1.46758, 4.410843, 7.06909], [2.93111, 2.210514, 5.681546], [2.928681, 5.630348, 15.904153], [2.933597, 8.254736, 17.051345], [1.480438, 6.066882, 18.377956], [1.482639, 8.691407, 19.557193], [4.398374, 6.191033, 0.660357], [4.402344, 8.817078, 1.839507], [2.942664, 6.640781, 3.163385], [2.926061, 9.294191, 4.302118], [1.480692, 7.848561, 14.541976], [2.951879, 5.65827, 13.158548], [2.948443, 8.291499, 12.036072], [1.485405, 6.137945, 10.688968], [4.402915, 8.755254, 9.535258], [2.940975, 6.608402, 8.189846], [2.911224, 9.270472, 7.06964], [4.401429, 7.248926, 5.6761], [4.385848, 0.791586, 15.910636], [4.392319, 3.422745, 17.049583], [2.936364, 1.227841, 18.372795], [2.940091, 3.856914, 19.552145], [5.860221, 1.349911, 0.640354], [5.870579, 3.985038, 1.820753], [4.403313, 1.775357, 3.130964], [4.405842, 4.356598, 4.244227], [2.939176, 3.010686, 14.546664], [4.409829, 0.815092, 13.169992], [4.404935, 3.452708, 12.047864], [2.942683, 1.283399, 10.703884], [5.870856, 3.922333, 9.564399], [4.399125, 1.735755, 8.228304], [4.395108, 4.326973, 7.142865], [5.863247, 2.208717, 5.681965], [5.844701, 5.630862, 15.903723], [5.85054, 8.25665, 17.050874], [4.393641, 6.066986, 18.377132], [4.397292, 8.690745, 19.556896], [7.31801, 6.19818, 0.651611], [7.322229, 8.828226, 1.832726], [5.864039, 6.640613, 3.162971], [5.889274, 9.293298, 4.302012], [4.397101, 7.846583, 14.542724], [5.864725, 5.658305, 13.158543], [5.862755, 8.291198, 12.036365], [4.40447, 6.126813, 10.680881], [7.322689, 8.769974, 9.542843], [5.860931, 6.606051, 8.189315], [5.877794, 9.268481, 7.0693], [7.328976, 7.055848, 5.67895], [7.302946, 0.79545, 15.909011], [7.309664, 3.424772, 17.053774], [5.854291, 1.230524, 18.373924], [5.854392, 3.862865, 19.551958], [0.0245, 1.364304, 0.648839], [0.027026, 3.989639, 1.828821], [7.320617, 1.810215, 3.155401], [7.333491, 4.432389, 4.310913], [5.856415, 3.011661, 14.5484], [7.327331, 0.819311, 13.167312], [7.318152, 3.461229, 12.044998], [5.865522, 1.282832, 10.703949], [0.027166, 3.932786, 9.553197], [7.316245, 1.777754, 8.201713], [7.324268, 4.408697, 7.069096], [0.023577, 2.221469, 5.679738], [0.013632, 5.632114, 15.907375], [0.01707, 8.257644, 17.052003], [7.310912, 6.070032, 18.372481], [7.314176, 8.698314, 19.55659], [1.479217, 6.198432, 0.652222], [1.481905, 8.828032, 1.832885], [0.028827, 6.642887, 3.161858], [0.03316, 9.279361, 4.309956], [7.313695, 7.848805, 14.541969], [0.033646, 5.661318, 13.164241], [0.031459, 8.298879, 12.036295], [7.324289, 6.138004, 10.689043], [1.481962, 8.77074, 9.542261], [0.026183, 6.614244, 8.191582], [0.019545, 9.259433, 7.062331], [1.472453, 7.059941, 5.679545], [4.388158, 5.352136, 5.697293]]}, "relaxed_by_dft_angstrom": {"symbols": ["Au", "Au", "Au", "Au", "Au", "Au", "Au", "Au", "Au", "Au", "Au", "Au", "Au", "Au", "Au", "Au", "Au", "Au", "Au", "Au", "Au", "Au", "Au", "Au", "Au", "Au", "Au", "Au", "Au", "Au", "Au", "Au", "Au", "Au", "Au", "Au", "Au", "Au", "Au", "Au", "Au", "Au", "Au", "Au", "Au", "Au", "Au", "Au", "Au", "Au", "Au", "Au", "Au", "Au", "Au", "Au", "Au", "Au", "Au", "Au", "Au", "Au", "Au", "Au", "Au", "Au", "Au", "Au", "Au", "Au", "Au", "Au", "Au", "Au", "Au", "Au", "Au", "Au", "Au", "Au", "Au", "Au", "Au", "Au", "Au", "Au", "Au", "Au", "Au", "Au", "Au", "Au", "Au", "Au", "Au", "Au", "H"], "cell": [[8.748961, 0.0, 0.0], [0.0, 9.672341, 0.0], [-1.45816, 0.322411, 20.203903]], "positions": [[1.475186, 0.800225, 15.909021], [1.477762, 3.427128, 17.049507], [0.019634, 1.234608, 18.37395], [0.024928, 3.864754, 19.554277], [2.937741, 1.348847, 0.640862], [2.933347, 3.978974, 1.822203], [1.482959, 1.806691, 3.154889], [1.47666, 4.428011, 4.310962], [0.023634, 3.024088, 14.539787], [1.487975, 0.826343, 13.167073], [1.488976, 3.466191, 12.042418], [0.028026, 1.302817, 10.695948], [2.934097, 3.920814, 9.561813], [1.481722, 1.772618, 8.203957], [1.470588, 4.401314, 7.067812], [2.930126, 2.195133, 5.682037], [2.93362, 5.638273, 15.906052], [2.936221, 8.262464, 17.052491], [1.480549, 6.070707, 18.376222], [1.480619, 8.694213, 19.559024], [4.398291, 6.190784, 0.656256], [4.399465, 8.813315, 1.840274], [2.940275, 6.631537, 3.157678], [2.919376, 9.281594, 4.302608], [1.482844, 7.857127, 14.54008], [2.949777, 5.665916, 13.161164], [2.945476, 8.298858, 12.033999], [1.484205, 6.13759, 10.690876], [4.40116, 8.757754, 9.533857], [2.940003, 6.598883, 8.195141], [2.913429, 9.254584, 7.069708], [4.400786, 7.225004, 5.672243], [4.392782, 0.798494, 15.910656], [4.395026, 3.427941, 17.050168], [2.937372, 1.230376, 18.3725], [2.938496, 3.858108, 19.551867], [5.858564, 1.348896, 0.641094], [5.866645, 3.979039, 1.821051], [4.401245, 1.767491, 3.136245], [4.403875, 4.346052, 4.242835], [2.940588, 3.020846, 14.545858], [4.406348, 0.823335, 13.169216], [4.403611, 3.460557, 12.046348], [2.941979, 1.285997, 10.704772], [5.867178, 3.920648, 9.560695], [4.399393, 1.729676, 8.222952], [4.396469, 4.317143, 7.141086], [5.870867, 2.195634, 5.682592], [5.84924, 5.636982, 15.905105], [5.853634, 8.262402, 17.053657], [4.394263, 6.071377, 18.376107], [4.396762, 8.693976, 19.55994], [7.317128, 6.196783, 0.651114], [7.319911, 8.826274, 1.833373], [5.862482, 6.63115, 3.157583], [5.885904, 9.280952, 4.301917], [4.400302, 7.856954, 14.542181], [5.863971, 5.666117, 13.160125], [5.861436, 8.299406, 12.033819], [4.402026, 6.132072, 10.686359], [7.32097, 8.76876, 9.541972], [5.858555, 6.599406, 8.195526], [5.883225, 9.255702, 7.06894], [7.326822, 7.04854, 5.679504], [7.309086, 0.801218, 15.908694], [7.312211, 3.430106, 17.054891], [5.855345, 1.234627, 18.374634], [5.853236, 3.86467, 19.553801], [0.023867, 1.364738, 0.648807], [0.026302, 3.990562, 1.831034], [7.31911, 1.806872, 3.154738], [7.330558, 4.427802, 4.310632], [5.859059, 3.019773, 14.546536], [7.323717, 0.826649, 13.166693], [7.317231, 3.466655, 12.04147], [5.862953, 1.286425, 10.704289], [0.025865, 3.93331, 9.549286], [7.318003, 1.772924, 8.203609], [7.323499, 4.401925, 7.067609], [0.026085, 2.208799, 5.681339], [0.018313, 5.637741, 15.906698], [0.020885, 8.263103, 17.051816], [7.311982, 6.073079, 18.373467], [7.313354, 8.700323, 19.557396], [1.480118, 6.197167, 0.651218], [1.479611, 8.825969, 1.83331], [0.026756, 6.640916, 3.163555], [0.028331, 9.275647, 4.310706], [7.315519, 7.857341, 14.54115], [0.031268, 5.665983, 13.162271], [0.028266, 8.30352, 12.035177], [7.320025, 6.13754, 10.689788], [1.481055, 8.768388, 9.542359], [0.024834, 6.607039, 8.190512], [0.023733, 9.250422, 7.062953], [1.474063, 7.048244, 5.67921], [4.399423, 5.40011, 5.701584]]}}, {"cell": "Σ11(113) tilt boundary with one H", "site": "interstitial, with like sites only 2.92 Å apart, 3 neighbours at 1.82–1.88 Å and the next at 2.59", "energy_from_the_grain_eV": -0.045, "k_mesh": [4, 4, 2], "energy_eV": -1263710.2864578236, "stress_GPa": [[1.2797, 0.0225, -0.0454], [0.0225, 0.6246, -0.0802], [-0.0454, -0.0802, -0.196]], "total_site_moment_bohr_magnetons": 0.0, "start_made_by": "relaxation in the learned potential PET-OMat", "start_angstrom": {"symbols": ["Au", "Au", "Au", "Au", "Au", "Au", "Au", "Au", "Au", "Au", "Au", "Au", "Au", "Au", "Au", "Au", "Au", "Au", "Au", "Au", "Au", "Au", "Au", "Au", "Au", "Au", "Au", "Au", "Au", "Au", "Au", "Au", "Au", "Au", "Au", "Au", "Au", "Au", "Au", "Au", "Au", "Au", "Au", "Au", "Au", "Au", "Au", "Au", "Au", "Au", "Au", "Au", "Au", "Au", "Au", "Au", "Au", "Au", "Au", "Au", "Au", "Au", "Au", "Au", "Au", "Au", "Au", "Au", "Au", "Au", "Au", "Au", "Au", "Au", "Au", "Au", "Au", "Au", "Au", "Au", "Au", "Au", "Au", "Au", "Au", "Au", "Au", "Au", "Au", "Au", "Au", "Au", "Au", "Au", "Au", "Au", "H"], "cell": [[8.748961, 0.0, 0.0], [0.0, 9.672341, 0.0], [-1.45816, 0.322411, 20.203903]], "positions": [[1.456198, 0.832078, 15.898995], [1.465334, 3.449305, 17.03871], [0.009423, 1.261908, 18.374089], [0.013945, 3.885816, 19.553347], [2.929295, 1.378974, 0.650404], [2.932561, 4.001557, 1.830435], [1.476516, 1.804029, 3.155258], [1.481762, 4.427697, 4.300927], [0.003532, 3.013109, 14.533465], [1.476665, 0.860682, 13.131915], [1.469484, 3.478653, 12.01201], [0.010928, 1.306583, 10.658762], [2.921904, 3.941167, 9.51758], [1.462482, 1.768574, 8.169772], [1.45459, 4.402181, 7.044611], [2.925089, 2.209097, 5.663837], [2.950384, 5.647098, 15.921843], [2.925116, 8.285922, 17.064271], [1.468447, 6.092895, 18.364564], [1.469576, 8.721551, 19.559958], [4.384847, 6.212322, 0.648612], [4.390095, 8.837792, 1.832967], [2.934336, 6.639466, 3.155268], [2.939701, 9.265053, 4.301284], [1.464206, 7.986091, 14.567242], [3.015976, 5.646351, 13.133073], [2.934825, 8.319306, 12.006809], [1.46812, 6.146433, 10.670279], [4.386273, 8.772135, 9.511768], [2.918608, 6.605303, 8.163733], [2.913242, 9.240322, 7.044824], [4.38474, 7.046294, 5.662527], [4.376584, 0.805378, 15.900709], [4.387884, 3.433088, 17.045676], [2.923815, 1.260558, 18.373127], [2.928953, 3.885291, 19.551965], [5.845281, 1.37816, 0.650763], [5.848621, 3.999685, 1.83127], [4.392555, 1.804526, 3.155898], [4.397425, 4.428714, 4.300674], [2.932829, 3.012489, 14.533486], [4.396031, 0.824869, 13.147827], [4.390467, 3.444737, 12.005514], [2.927883, 1.306456, 10.657391], [5.838416, 3.927812, 9.510993], [4.378199, 1.765517, 8.168774], [4.369001, 4.402205, 7.043632], [5.841394, 2.211376, 5.666152], [5.835635, 5.649969, 15.889191], [5.835755, 8.273495, 17.056867], [4.392131, 6.089231, 18.381799], [4.385178, 8.720691, 19.560562], [7.304032, 6.211312, 0.657526], [7.306769, 8.838193, 1.833119], [5.849887, 6.638999, 3.154459], [5.856047, 9.265451, 4.299384], [4.385827, 7.877223, 14.534795], [5.845673, 5.65479, 13.135166], [5.846379, 8.295371, 12.015663], [4.387824, 6.141807, 10.649805], [7.29469, 8.772617, 9.512613], [5.836452, 6.599728, 8.166399], [5.830862, 9.239552, 7.040191], [7.298226, 7.045536, 5.663385], [7.284513, 0.806546, 15.902296], [7.293508, 3.435332, 17.045671], [5.841214, 1.249738, 18.374309], [5.846217, 3.878565, 19.553734], [0.013053, 1.378443, 0.651458], [0.016098, 4.000782, 1.831873], [7.308996, 1.804116, 3.157696], [7.313875, 4.428877, 4.301537], [5.842646, 3.016945, 14.529827], [7.3058, 0.824072, 13.149235], [7.296509, 3.443247, 12.005349], [5.84356, 1.296117, 10.66721], [0.007199, 3.941165, 9.518056], [7.296154, 1.765635, 8.16951], [7.289089, 4.401793, 7.04467], [0.009559, 2.209126, 5.664769], [-0.026247, 5.650212, 15.922687], [-0.001928, 8.288453, 17.065533], [7.293572, 6.090097, 18.381374], [7.302399, 8.721604, 19.561026], [1.47329, 6.213165, 0.648433], [1.474105, 8.837364, 1.834239], [0.018824, 6.639577, 3.156502], [0.022608, 9.264812, 4.301973], [7.290174, 7.877661, 14.536344], [-0.07521, 5.645869, 13.13335], [0.007818, 8.318607, 12.008379], [7.297875, 6.141493, 10.649732], [1.465431, 8.770546, 9.518229], [0.005379, 6.604972, 8.163728], [-0.000528, 9.239762, 7.045375], [1.467174, 7.045383, 5.662506], [1.462887, 6.292456, 13.931314]]}, "relaxed_by_dft_angstrom": {"symbols": ["Au", "Au", "Au", "Au", "Au", "Au", "Au", "Au", "Au", "Au", "Au", "Au", "Au", "Au", "Au", "Au", "Au", "Au", "Au", "Au", "Au", "Au", "Au", "Au", "Au", "Au", "Au", "Au", "Au", "Au", "Au", "Au", "Au", "Au", "Au", "Au", "Au", "Au", "Au", "Au", "Au", "Au", "Au", "Au", "Au", "Au", "Au", "Au", "Au", "Au", "Au", "Au", "Au", "Au", "Au", "Au", "Au", "Au", "Au", "Au", "Au", "Au", "Au", "Au", "Au", "Au", "Au", "Au", "Au", "Au", "Au", "Au", "Au", "Au", "Au", "Au", "Au", "Au", "Au", "Au", "Au", "Au", "Au", "Au", "Au", "Au", "Au", "Au", "Au", "Au", "Au", "Au", "Au", "Au", "Au", "Au", "H"], "cell": [[8.748961, 0.0, 0.0], [0.0, 9.672341, 0.0], [-1.45816, 0.322411, 20.203903]], "positions": [[1.463179, 0.83891, 15.900667], [1.466045, 3.454801, 17.039605], [0.010228, 1.257363, 18.373254], [0.012627, 3.878865, 19.555009], [2.929054, 1.373793, 0.650206], [2.931418, 3.998527, 1.831252], [1.474709, 1.806205, 3.155276], [1.477765, 4.432195, 4.300453], [0.002081, 3.025495, 14.532422], [1.471401, 0.8683, 13.134887], [1.467715, 3.489068, 12.014952], [0.010167, 1.301459, 10.662068], [2.920028, 3.934886, 9.51632], [1.46362, 1.761479, 8.173455], [1.460473, 4.398064, 7.045698], [2.926459, 2.208261, 5.666267], [2.953802, 5.655536, 15.926319], [2.9292, 8.291562, 17.064348], [1.466851, 6.092216, 18.362639], [1.468815, 8.715934, 19.562677], [4.384505, 6.208285, 0.646446], [4.389159, 8.83656, 1.834776], [2.932026, 6.641112, 3.153556], [2.934868, 9.267136, 4.301792], [1.465856, 8.001543, 14.563362], [3.027528, 5.649831, 13.143796], [2.930946, 8.321101, 12.007104], [1.465711, 6.140195, 10.677064], [4.383973, 8.765482, 9.512154], [2.921291, 6.599325, 8.167401], [2.917013, 9.23577, 7.046435], [4.386741, 7.047387, 5.662419], [4.383138, 0.815617, 15.900317], [4.387857, 3.437654, 17.049162], [2.922817, 1.258861, 18.373894], [2.926266, 3.87947, 19.555634], [5.845691, 1.371769, 0.650046], [5.847806, 3.997781, 1.831168], [4.390382, 1.805655, 3.156279], [4.394531, 4.432586, 4.299031], [2.932253, 3.024943, 14.533663], [4.392547, 0.833058, 13.147445], [4.389053, 3.445642, 11.9982], [2.922837, 1.301924, 10.662042], [5.83861, 3.92555, 9.506916], [4.37848, 1.760671, 8.1718], [4.374102, 4.398848, 7.043245], [5.843246, 2.212704, 5.668533], [5.838279, 5.656385, 15.890918], [5.840197, 8.278101, 17.056299], [4.390017, 6.087841, 18.381971], [4.384737, 8.716806, 19.56076], [7.30374, 6.207877, 0.653604], [7.305544, 8.835139, 1.833749], [5.847071, 6.641523, 3.151129], [5.852768, 9.268952, 4.300294], [4.388978, 7.89559, 14.534468], [5.844995, 5.659467, 13.138128], [5.842919, 8.299013, 12.013695], [4.383382, 6.137697, 10.651865], [7.294793, 8.765388, 9.512269], [5.838325, 6.596836, 8.164572], [5.834985, 9.238071, 7.041956], [7.301416, 7.046699, 5.66253], [7.290874, 0.814774, 15.899307], [7.29335, 3.436091, 17.048589], [5.841397, 1.249316, 18.372535], [5.843824, 3.873791, 19.557151], [0.012597, 1.372371, 0.650157], [0.014869, 3.997141, 1.83215], [7.305728, 1.806086, 3.157494], [7.310001, 4.434171, 4.300211], [5.841087, 3.028291, 14.528051], [7.300424, 0.834005, 13.1464], [7.295452, 3.446796, 11.998768], [5.840826, 1.291676, 10.664925], [0.008328, 3.934377, 9.516939], [7.298296, 1.760229, 8.171448], [7.295686, 4.398692, 7.044408], [0.011579, 2.210408, 5.665809], [-0.026926, 5.653534, 15.925398], [0.001342, 8.290412, 17.064241], [7.293216, 6.086887, 18.382613], [7.301667, 8.716246, 19.56228], [1.473311, 6.207429, 0.64773], [1.47251, 8.836478, 1.834811], [0.017017, 6.642289, 3.153601], [0.019186, 9.269337, 4.30219], [7.293001, 7.894693, 14.534068], [-0.085875, 5.651587, 13.142282], [0.005838, 8.321668, 12.006432], [7.296881, 6.137251, 10.651354], [1.465326, 8.761154, 9.519951], [0.006181, 6.599485, 8.167088], [0.005185, 9.235655, 7.046414], [1.469125, 7.042462, 5.664582], [1.472197, 6.247556, 13.8868]]}}, {"cell": "Σ11(113) tilt boundary with one H", "site": "interstitial, with like sites only 2.92 Å apart, 4 neighbours at 1.85–1.96 Å and the next at 3.24", "energy_from_the_grain_eV": 0.004, "k_mesh": [4, 4, 2], "energy_eV": -1263710.2340419807, "stress_GPa": [[1.2339, 0.0159, -0.0494], [0.0159, 0.5594, -0.0362], [-0.0494, -0.0362, -0.3077]], "total_site_moment_bohr_magnetons": 0.0, "start_made_by": "relaxation in the learned potential PET-OMat", "start_angstrom": {"symbols": ["Au", "Au", "Au", "Au", "Au", "Au", "Au", "Au", "Au", "Au", "Au", "Au", "Au", "Au", "Au", "Au", "Au", "Au", "Au", "Au", "Au", "Au", "Au", "Au", "Au", "Au", "Au", "Au", "Au", "Au", "Au", "Au", "Au", "Au", "Au", "Au", "Au", "Au", "Au", "Au", "Au", "Au", "Au", "Au", "Au", "Au", "Au", "Au", "Au", "Au", "Au", "Au", "Au", "Au", "Au", "Au", "Au", "Au", "Au", "Au", "Au", "Au", "Au", "Au", "Au", "Au", "Au", "Au", "Au", "Au", "Au", "Au", "Au", "Au", "Au", "Au", "Au", "Au", "Au", "Au", "Au", "Au", "Au", "Au", "Au", "Au", "Au", "Au", "Au", "Au", "Au", "Au", "Au", "Au", "Au", "Au", "H"], "cell": [[8.748961, 0.0, 0.0], [0.0, 9.672341, 0.0], [-1.45816, 0.322411, 20.203903]], "positions": [[1.471083, 0.785831, 15.918612], [1.4725, 3.426513, 17.073442], [0.008295, 1.236316, 18.381848], [0.009079, 3.869868, 19.561424], [2.929316, 1.364825, 0.650633], [2.929497, 3.995082, 1.827648], [1.474921, 1.800707, 3.150543], [1.473915, 4.429513, 4.291675], [0.006257, 2.93138, 14.637037], [1.486233, 0.850352, 13.157688], [1.544972, 3.478084, 11.967441], [0.012371, 1.329244, 10.665835], [2.936132, 3.945892, 9.493917], [1.464918, 1.779633, 8.162025], [1.4664, 4.414812, 7.032504], [2.92625, 2.213513, 5.656091], [2.905792, 5.631975, 15.879081], [2.922501, 8.25614, 17.042712], [1.465615, 6.073729, 18.36644], [1.469752, 8.701631, 19.549139], [4.384919, 6.202845, 0.642565], [4.388787, 8.827526, 1.825891], [2.930335, 6.637627, 3.148796], [2.938558, 9.264065, 4.293704], [1.470764, 7.879014, 14.53577], [2.948806, 5.700142, 13.13203], [2.931021, 8.327753, 12.011167], [1.480617, 6.170799, 10.647132], [4.38539, 8.784455, 9.513463], [2.931935, 6.615263, 8.156716], [2.917656, 9.248332, 7.036013], [4.386415, 7.051128, 5.653932], [4.375409, 0.800467, 15.903713], [4.376672, 3.432632, 17.045361], [2.929845, 1.23626, 18.380575], [2.92879, 3.872391, 19.555326], [5.844182, 1.364104, 0.653931], [5.844193, 3.995691, 1.824987], [4.391075, 1.801348, 3.152174], [4.390907, 4.430429, 4.292754], [2.931352, 3.025688, 14.534979], [4.390477, 0.841793, 13.150432], [4.388748, 3.482419, 12.014163], [2.932423, 1.307976, 10.660233], [5.838021, 3.946094, 9.493255], [4.38153, 1.770015, 8.160549], [4.383232, 4.406811, 7.033276], [5.843878, 2.213308, 5.656483], [5.834622, 5.631584, 15.879004], [5.835837, 8.25574, 17.042837], [4.380152, 6.076147, 18.353007], [4.385073, 8.698545, 19.549809], [7.299016, 6.202504, 0.642599], [7.306373, 8.827617, 1.825732], [5.847903, 6.638899, 3.148502], [5.85546, 9.265591, 4.292987], [4.383068, 7.872171, 14.528183], [5.842312, 5.698548, 13.132069], [5.847426, 8.325681, 12.011531], [4.390864, 6.154879, 10.650999], [7.300507, 8.792128, 9.503412], [5.841928, 6.615289, 8.156123], [5.834568, 9.248088, 7.035728], [7.303319, 7.052138, 5.657096], [7.278933, 0.784636, 15.919108], [7.281071, 3.42586, 17.072962], [5.83487, 1.235971, 18.380796], [5.838059, 3.871824, 19.555433], [0.010254, 1.364831, 0.649945], [0.011774, 3.995192, 1.827256], [7.30887, 1.800789, 3.151758], [7.306051, 4.430043, 4.290128], [5.829812, 3.024731, 14.534843], [7.29426, 0.84819, 13.15833], [7.232043, 3.475819, 11.966924], [5.841454, 1.307495, 10.660505], [0.012137, 3.951095, 9.505141], [7.298322, 1.78009, 8.162341], [7.30025, 4.414717, 7.031203], [0.010594, 2.216624, 5.657463], [-0.004508, 5.623408, 15.897098], [0.004633, 8.253328, 17.049432], [7.293927, 6.073424, 18.366527], [7.30113, 8.701693, 19.549268], [1.467524, 6.203015, 0.64357], [1.473389, 8.82865, 1.825224], [0.014878, 6.638274, 3.1489], [0.023296, 9.264433, 4.293711], [7.296546, 7.877508, 14.535634], [0.02124, 5.805828, 13.136336], [0.014847, 8.373449, 11.994783], [7.300835, 6.1697, 10.647224], [1.469858, 8.791934, 9.503219], [0.011812, 6.61606, 8.161864], [0.001396, 9.251151, 7.035637], [1.469414, 7.051341, 5.657862], [0.010803, 3.993686, 13.026657]]}, "relaxed_by_dft_angstrom": {"symbols": ["Au", "Au", "Au", "Au", "Au", "Au", "Au", "Au", "Au", "Au", "Au", "Au", "Au", "Au", "Au", "Au", "Au", "Au", "Au", "Au", "Au", "Au", "Au", "Au", "Au", "Au", "Au", "Au", "Au", "Au", "Au", "Au", "Au", "Au", "Au", "Au", "Au", "Au", "Au", "Au", "Au", "Au", "Au", "Au", "Au", "Au", "Au", "Au", "Au", "Au", "Au", "Au", "Au", "Au", "Au", "Au", "Au", "Au", "Au", "Au", "Au", "Au", "Au", "Au", "Au", "Au", "Au", "Au", "Au", "Au", "Au", "Au", "Au", "Au", "Au", "Au", "Au", "Au", "Au", "Au", "Au", "Au", "Au", "Au", "Au", "Au", "Au", "Au", "Au", "Au", "Au", "Au", "Au", "Au", "Au", "Au", "H"], "cell": [[8.748961, 0.0, 0.0], [0.0, 9.672341, 0.0], [-1.45816, 0.322411, 20.203903]], "positions": [[1.480692, 0.791309, 15.916598], [1.476617, 3.436937, 17.072264], [0.006668, 1.237518, 18.374257], [0.007701, 3.866632, 19.559203], [2.927628, 1.361398, 0.64643], [2.928662, 3.989875, 1.827103], [1.472039, 1.800667, 3.148961], [1.474733, 4.431234, 4.289988], [0.008644, 2.923024, 14.64592], [1.488349, 0.856297, 13.154936], [1.536138, 3.482099, 11.968216], [0.011805, 1.322914, 10.667576], [2.930874, 3.943313, 9.494931], [1.466463, 1.774904, 8.163138], [1.467202, 4.412264, 7.032076], [2.927657, 2.212139, 5.657501], [2.912905, 5.643555, 15.883216], [2.925286, 8.262531, 17.046796], [1.465094, 6.073784, 18.363978], [1.467053, 8.699469, 19.548804], [4.385011, 6.196407, 0.642766], [4.38611, 8.82471, 1.825495], [2.929198, 6.637807, 3.145481], [2.933501, 9.267139, 4.292719], [1.476364, 7.890448, 14.532506], [2.943477, 5.700538, 13.136008], [2.931329, 8.327038, 12.006886], [1.476529, 6.166781, 10.646795], [4.384051, 8.777757, 9.510156], [2.929575, 6.609482, 8.157536], [2.922642, 9.243272, 7.035909], [4.387076, 7.049696, 5.653652], [4.379003, 0.806388, 15.901055], [4.379078, 3.436112, 17.047762], [2.928603, 1.23684, 18.379445], [2.927942, 3.868106, 19.557428], [5.843141, 1.359809, 0.653275], [5.844483, 3.990753, 1.827294], [4.388002, 1.803111, 3.152545], [4.391106, 4.433697, 4.293497], [2.935444, 3.038183, 14.535099], [4.389555, 0.848461, 13.147934], [4.388187, 3.48447, 12.009938], [2.930525, 1.305682, 10.657373], [5.840721, 3.942747, 9.495183], [4.383964, 1.766469, 8.158674], [4.383098, 4.404048, 7.035961], [5.846706, 2.21213, 5.657446], [5.837921, 5.643012, 15.882334], [5.837198, 8.26235, 17.046221], [4.380303, 6.074663, 18.357305], [4.383468, 8.695365, 19.55405], [7.300156, 6.195486, 0.641537], [7.305052, 8.824281, 1.82448], [5.846937, 6.63953, 3.147096], [5.850812, 9.268029, 4.291774], [4.385367, 7.881206, 14.525615], [5.841803, 5.700246, 13.134853], [5.843919, 8.326903, 12.006262], [4.387057, 6.148961, 10.655937], [7.299933, 8.785926, 9.50193], [5.839906, 6.608794, 8.15926], [5.839524, 9.242667, 7.03555], [7.30451, 7.050391, 5.655477], [7.277848, 0.791262, 15.915392], [7.282214, 3.43676, 17.071085], [5.834266, 1.236567, 18.379047], [5.836734, 3.86791, 19.556427], [0.00972, 1.360715, 0.645655], [0.011821, 3.989897, 1.826877], [7.30678, 1.802141, 3.150993], [7.306461, 4.432062, 4.290958], [5.83176, 3.037878, 14.534493], [7.290137, 0.855641, 13.153852], [7.240629, 3.480989, 11.96653], [5.840594, 1.305951, 10.65733], [0.011698, 3.949884, 9.502922], [7.301464, 1.774105, 8.163664], [7.299038, 4.411267, 7.032953], [0.012551, 2.214965, 5.659187], [0.001732, 5.632542, 15.886196], [0.006834, 8.259458, 17.044364], [7.296386, 6.073613, 18.363549], [7.2995, 8.698433, 19.548362], [1.468473, 6.19794, 0.639707], [1.47125, 8.825948, 1.822631], [0.01457, 6.636969, 3.144082], [0.017838, 9.266196, 4.291262], [7.294101, 7.888675, 14.533023], [0.018204, 5.81969, 13.126637], [0.01291, 8.377532, 11.993754], [7.298784, 6.166917, 10.647194], [1.46846, 8.785841, 9.501602], [0.010098, 6.610482, 8.160926], [0.00655, 9.246722, 7.035189], [1.46939, 7.05111, 5.654771], [0.010647, 3.967935, 13.103798]]}}, {"cell": "Σ11(113) tilt boundary with one H", "site": "in place of one Au, 1.5 Å from site 1, with like sites only 2.75 Å apart, 2 neighbours at 1.72–1.76 Å and the next at 3.00", "energy_from_the_grain_eV": 0.095, "k_mesh": [4, 4, 2], "energy_eV": -1250546.6381609163, "stress_GPa": [[1.8645, 0.0166, -0.0597], [0.0166, 1.4038, -0.1005], [-0.0597, -0.1005, 0.6229]], "total_site_moment_bohr_magnetons": 0.0, "start_made_by": "relaxation in the learned potential PET-OMat", "start_angstrom": {"symbols": ["Au", "Au", "Au", "Au", "Au", "Au", "Au", "Au", "Au", "Au", "Au", "Au", "Au", "Au", "Au", "Au", "Au", "Au", "Au", "Au", "Au", "Au", "Au", "Au", "Au", "Au", "Au", "Au", "Au", "Au", "Au", "Au", "Au", "Au", "Au", "Au", "Au", "Au", "Au", "Au", "Au", "Au", "Au", "Au", "Au", "Au", "H", "Au", "Au", "Au", "Au", "Au", "Au", "Au", "Au", "Au", "Au", "Au", "Au", "Au", "Au", "Au", "Au", "Au", "Au", "Au", "Au", "Au", "Au", "Au", "Au", "Au", "Au", "Au", "Au", "Au", "Au", "Au", "Au", "Au", "Au", "Au", "Au", "Au", "Au", "Au", "Au", "Au", "Au", "Au", "Au", "Au", "Au", "Au", "Au", "Au"], "cell": [[8.748961, 0.0, 0.0], [0.0, 9.672341, 0.0], [-1.45816, 0.322411, 20.203903]], "positions": [[1.461968, 0.791937, 15.912393], [1.468224, 3.418742, 17.066759], [0.009988, 1.221646, 18.389635], [0.018047, 3.845624, 19.578986], [2.930662, 1.33857, 0.679356], [2.944646, 3.963289, 1.882519], [1.476231, 1.769946, 3.188072], [1.4777, 4.401749, 4.328167], [0.007044, 3.007403, 14.562402], [1.475396, 0.824692, 13.160636], [1.470496, 3.461706, 12.039884], [0.011708, 1.320751, 10.698361], [2.950704, 3.947366, 9.463325], [1.476304, 1.777845, 8.19814], [1.495958, 4.405665, 7.067095], [2.920236, 2.207078, 5.717448], [2.919866, 5.62914, 15.913986], [2.9235, 8.254232, 17.063678], [1.469771, 6.057634, 18.395337], [1.472758, 8.682144, 19.580126], [4.388551, 6.173168, 0.684241], [4.390124, 8.807222, 1.870796], [2.93952, 6.596085, 3.185483], [2.936199, 9.234763, 4.336492], [1.46519, 7.848842, 14.54768], [2.929769, 5.657546, 13.161082], [2.928555, 8.29729, 12.036088], [1.469774, 6.117924, 10.681762], [4.382892, 8.750069, 9.550756], [2.932503, 6.573117, 8.194907], [2.927881, 9.250189, 7.095216], [4.385571, 7.089196, 5.746233], [4.376277, 0.792559, 15.907094], [4.381254, 3.417441, 17.059373], [2.926827, 1.222296, 18.390953], [2.930611, 3.844388, 19.584534], [5.844036, 1.338007, 0.679672], [5.839005, 3.963023, 1.882648], [4.391643, 1.794238, 3.206361], [4.398869, 4.354374, 4.468147], [2.926016, 3.016074, 14.539298], [4.3884, 0.831255, 13.155098], [4.384875, 3.464376, 12.001284], [2.939737, 1.316211, 10.667656], [5.809816, 3.947731, 9.466298], [4.382254, 1.857074, 8.151212], [4.375875, 5.317399, 5.891682], [5.852108, 2.20279, 5.71584], [5.835571, 5.629541, 15.913988], [5.83888, 8.254503, 17.064468], [4.382516, 6.05704, 18.395006], [4.385491, 8.681761, 19.579295], [7.303542, 6.172955, 0.676488], [7.30675, 8.803062, 1.863042], [5.845021, 6.595023, 3.186239], [5.851425, 9.234046, 4.336011], [4.381109, 7.850333, 14.543653], [5.843256, 5.658028, 13.161061], [5.842196, 8.297631, 12.035886], [4.382657, 6.111226, 10.678149], [7.306352, 8.777822, 9.564126], [5.825673, 6.575497, 8.19716], [5.830458, 9.250594, 7.095118], [7.309582, 7.039068, 5.70401], [7.291285, 0.792468, 15.911783], [7.294953, 3.418713, 17.064453], [5.840349, 1.221706, 18.388818], [5.8404, 3.845554, 19.578121], [0.012825, 1.342101, 0.66996], [0.017511, 3.964591, 1.850871], [7.307788, 1.769406, 3.187248], [7.320866, 4.400868, 4.327698], [5.836081, 3.015799, 14.537354], [7.301736, 0.824785, 13.160327], [7.299733, 3.462433, 12.039504], [5.832265, 1.315166, 10.667519], [0.005986, 3.93136, 9.534745], [7.288693, 1.77924, 8.198359], [7.243271, 4.406656, 7.066212], [0.01138, 2.21883, 5.701413], [0.003506, 5.629464, 15.914677], [0.006244, 8.254477, 17.066189], [7.300852, 6.056354, 18.392354], [7.303277, 8.681808, 19.580626], [1.472773, 6.173375, 0.676684], [1.473162, 8.804251, 1.863431], [0.018515, 6.613527, 3.185999], [0.019586, 9.24752, 4.34453], [7.296509, 7.848771, 14.547576], [0.012482, 5.654201, 13.164202], [0.011302, 8.291065, 12.043891], [7.296972, 6.118975, 10.682311], [1.461009, 8.777271, 9.563769], [0.004701, 6.589323, 8.199069], [0.004293, 9.246253, 7.094049], [1.460208, 7.03928, 5.704254]]}, "relaxed_by_dft_angstrom": {"symbols": ["Au", "Au", "Au", "Au", "Au", "Au", "Au", "Au", "Au", "Au", "Au", "Au", "Au", "Au", "Au", "Au", "Au", "Au", "Au", "Au", "Au", "Au", "Au", "Au", "Au", "Au", "Au", "Au", "Au", "Au", "Au", "Au", "Au", "Au", "Au", "Au", "Au", "Au", "Au", "Au", "Au", "Au", "Au", "Au", "Au", "Au", "H", "Au", "Au", "Au", "Au", "Au", "Au", "Au", "Au", "Au", "Au", "Au", "Au", "Au", "Au", "Au", "Au", "Au", "Au", "Au", "Au", "Au", "Au", "Au", "Au", "Au", "Au", "Au", "Au", "Au", "Au", "Au", "Au", "Au", "Au", "Au", "Au", "Au", "Au", "Au", "Au", "Au", "Au", "Au", "Au", "Au", "Au", "Au", "Au", "Au"], "cell": [[8.748961, 0.0, 0.0], [0.0, 9.672341, 0.0], [-1.45816, 0.322411, 20.203903]], "positions": [[1.466298, 0.794575, 15.908432], [1.467948, 3.418324, 17.064155], [0.008791, 1.221871, 18.388402], [0.01663, 3.84636, 19.580884], [2.93072, 1.338304, 0.675085], [2.940706, 3.963465, 1.880724], [1.476786, 1.777439, 3.188891], [1.475128, 4.40768, 4.333058], [0.008158, 3.017984, 14.555533], [1.471406, 0.831768, 13.156114], [1.470159, 3.469249, 12.031605], [0.00898, 1.319196, 10.688661], [2.951523, 3.950723, 9.46436], [1.477746, 1.768999, 8.197813], [1.510791, 4.393081, 7.069381], [2.920616, 2.200105, 5.726002], [2.923113, 5.632929, 15.917154], [2.924261, 8.257653, 17.067224], [1.467857, 6.05865, 18.392657], [1.470945, 8.682856, 19.582195], [4.387689, 6.172267, 0.680052], [4.389638, 8.809002, 1.869891], [2.938548, 6.60014, 3.180286], [2.93849, 9.234158, 4.337222], [1.466535, 7.854566, 14.548145], [2.930761, 5.665034, 13.165766], [2.926258, 8.301415, 12.03737], [1.467959, 6.124972, 10.686014], [4.382384, 8.749258, 9.552578], [2.939089, 6.557379, 8.201126], [2.931341, 9.230716, 7.093351], [4.385108, 7.056345, 5.745453], [4.379315, 0.795414, 15.905705], [4.383046, 3.416434, 17.061688], [2.926192, 1.223928, 18.38871], [2.928438, 3.846313, 19.583019], [5.843822, 1.338963, 0.677314], [5.837197, 3.963281, 1.884593], [4.389307, 1.79494, 3.207425], [4.390621, 4.345241, 4.454028], [2.927276, 3.02599, 14.536155], [4.386404, 0.837499, 13.153033], [4.38463, 3.473526, 12.002774], [2.935156, 1.315957, 10.667917], [5.813392, 3.949799, 9.465345], [4.382781, 1.843493, 8.153883], [4.384124, 5.305879, 5.883042], [5.852248, 2.197527, 5.72629], [5.838138, 5.631533, 15.918703], [5.840953, 8.257646, 17.069923], [4.382955, 6.057948, 18.393287], [4.383823, 8.68246, 19.581673], [7.302279, 6.173068, 0.676353], [7.304334, 8.807419, 1.865057], [5.841859, 6.598059, 3.181407], [5.845959, 9.232485, 4.337039], [4.383731, 7.859902, 14.548828], [5.841617, 5.665956, 13.166309], [5.84312, 8.303154, 12.03657], [4.383105, 6.115847, 10.684458], [7.302755, 8.773681, 9.55596], [5.82508, 6.559379, 8.202524], [5.829585, 9.231027, 7.091981], [7.310105, 7.031374, 5.705308], [7.294572, 0.795781, 15.908249], [7.297031, 3.419785, 17.067027], [5.841617, 1.221992, 18.388505], [5.838044, 3.845739, 19.582848], [0.012982, 1.344264, 0.671676], [0.015532, 3.968791, 1.856959], [7.303576, 1.776005, 3.189812], [7.31173, 4.405985, 4.333782], [5.839477, 3.022504, 14.536605], [7.302073, 0.832494, 13.1567], [7.29795, 3.470366, 12.032604], [5.831003, 1.315664, 10.669454], [0.007838, 3.93134, 9.529975], [7.286864, 1.76887, 8.197903], [7.248983, 4.393032, 7.068977], [0.012352, 2.210075, 5.699765], [0.005859, 5.6339, 15.916711], [0.006755, 8.259234, 17.069305], [7.301314, 6.056241, 18.395216], [7.301333, 8.682663, 19.58419], [1.473136, 6.175421, 0.677384], [1.472813, 8.808284, 1.865468], [0.014635, 6.617323, 3.187761], [0.018268, 9.250395, 4.341245], [7.298517, 7.853361, 14.549511], [0.011753, 5.66116, 13.164497], [0.009384, 8.298817, 12.038893], [7.297864, 6.124193, 10.686135], [1.462915, 8.772514, 9.555142], [0.007092, 6.578512, 8.195702], [0.005618, 9.237097, 7.091435], [1.461746, 7.032141, 5.704567]]}}, {"cell": "clean Σ5(100) twist boundary", "k_mesh": [4, 4, 2], "energy_eV": -1316346.947718376, "stress_GPa": [[1.8846, -0.038, -0.0541], [-0.038, 1.7833, 0.018], [-0.0541, 0.018, 0.1908]], "total_site_moment_bohr_magnetons": 0.0, "start_made_by": "relaxation in the learned potential PET-OMat", "start_angstrom": {"symbols": ["Au", "Au", "Au", "Au", "Au", "Au", "Au", "Au", "Au", "Au", "Au", "Au", "Au", "Au", "Au", "Au", "Au", "Au", "Au", "Au", "Au", "Au", "Au", "Au", "Au", "Au", "Au", "Au", "Au", "Au", "Au", "Au", "Au", "Au", "Au", "Au", "Au", "Au", "Au", "Au", "Au", "Au", "Au", "Au", "Au", "Au", "Au", "Au", "Au", "Au", "Au", "Au", "Au", "Au", "Au", "Au", "Au", "Au", "Au", "Au", "Au", "Au", "Au", "Au", "Au", "Au", "Au", "Au", "Au", "Au", "Au", "Au", "Au", "Au", "Au", "Au", "Au", "Au", "Au", "Au", "Au", "Au", "Au", "Au", "Au", "Au", "Au", "Au", "Au", "Au", "Au", "Au", "Au", "Au", "Au", "Au", "Au", "Au", "Au", "Au"], "cell": [[8.748961, -2.91632, 0.0], [2.91632, 8.748961, 0.0], [1.749792, -0.583264, 21.268301]], "positions": [[10.52832, 2.248546, 17.20622], [4.685574, 2.324675, 16.860195], [4.673985, 5.31329, 17.206249], [7.675675, 2.337467, 17.205697], [10.43812, -0.601266, 17.205359], [11.928068, 3.802462, 19.191777], [6.127068, 3.735578, 19.197805], [9.05504, 0.870618, 19.289798], [3.24663, 0.924336, 19.188972], [3.276237, 3.7679, 19.193999], [0.018773, 0.001207, 0.010574], [10.527249, -0.582976, 21.277035], [10.520151, 2.338549, 21.267928], [2.93247, 2.913242, 0.02152], [2.925372, 5.834768, 0.012413], [1.524553, 1.449329, 2.097671], [10.176384, 1.483891, 2.09545], [10.205991, 4.327455, 2.100476], [4.397581, 4.381173, 1.99965], [7.325553, 1.516214, 2.091643], [2.9243, 3.003246, 4.083229], [3.014501, 5.853057, 4.08409], [5.776946, 2.914324, 4.083752], [8.778636, -0.061499, 4.0832], [8.767047, 2.927117, 4.429254], [2.695462, 1.97962, 14.71824], [10.855504, 3.252784, 14.71735], [4.333188, 4.31359, 14.71738], [6.668658, 2.67314, 14.717902], [9.053063, 0.868845, 15.063404], [4.685056, 2.32728, 12.633801], [4.145741, 6.396571, 12.731822], [9.364015, -1.114792, 12.734627], [8.74641, 2.862464, 12.725794], [11.046468, 1.177823, 12.729601], [9.642631, -3.206745, 10.644724], [9.058894, 0.871101, 10.633778], [2.635133, 2.047729, 10.646564], [10.817488, 3.204062, 10.642885], [4.393726, 4.380691, 10.655671], [8.767564, 2.924512, 8.655648], [2.406153, 4.073968, 8.559848], [4.706211, 2.389328, 8.563655], [4.088606, 6.366584, 8.554822], [9.30688, -1.14478, 8.557627], [10.757159, 3.272172, 6.571209], [4.399557, 4.382946, 6.226045], [6.783963, 2.578652, 6.571547], [9.119432, 0.938202, 6.572069], [2.597117, 1.999008, 6.572098], [4.695679, -0.667775, 17.20622], [10.518215, 5.240995, 16.860195], [7.590305, -0.519351, 17.206249], [1.843034, -0.578853, 17.205697], [7.521799, 5.231375, 17.205359], [6.095427, 0.886142, 19.191777], [9.043388, -2.097063, 19.197805], [6.138719, 6.703259, 19.289798], [9.079271, 3.840657, 19.188972], [9.108878, 6.684221, 19.193999], [5.851414, 2.917528, 0.010574], [7.610928, 5.249665, 21.277035], [4.68751, -0.577771, 21.267928], [8.765111, 5.829563, 0.02152], [5.841692, 0.002127, 0.012413], [7.357194, 4.36565, 2.097671], [4.343743, -1.432429, 2.09545], [4.37335, 1.411135, 2.100476], [7.313901, -1.451468, 1.99965], [4.409232, 7.348855, 2.091643], [8.756941, 5.919566, 4.083229], [5.930821, 0.020416, 4.08409], [11.609587, 5.830644, 4.083752], [5.862316, 5.771142, 4.0832], [2.934406, 0.010796, 4.429254], [8.528103, 4.89594, 14.71824], [5.022863, 0.336463, 14.71735], [7.249509, -1.519051, 14.71738], [9.584978, -3.159501, 14.717902], [6.136743, 6.701486, 15.063404], [10.517697, 5.2436, 12.633801], [7.062061, 0.56393, 12.731822], [6.447695, 4.717849, 12.734627], [2.913769, -0.053857, 12.725794], [5.213827, -1.738497, 12.729601], [6.72631, 2.625896, 10.644724], [6.142574, 6.703742, 10.633778], [8.467774, 4.96405, 10.646564], [4.984847, 0.287742, 10.642885], [7.310047, -1.45195, 10.655671], [2.934923, 0.008191, 8.655648], [5.322473, -1.758673, 8.559848], [10.538852, 5.305648, 8.563655], [7.004926, 0.533943, 8.554822], [6.39056, 4.687861, 8.557627], [4.924518, 0.355851, 6.571209], [7.315878, -1.449695, 6.226045], [3.867642, 8.411293, 6.571547], [6.203112, 6.770843, 6.572069], [8.429758, 4.915328, 6.572098]]}, "relaxed_by_dft_angstrom": {"symbols": ["Au", "Au", "Au", "Au", "Au", "Au", "Au", "Au", "Au", "Au", "Au", "Au", "Au", "Au", "Au", "Au", "Au", "Au", "Au", "Au", "Au", "Au", "Au", "Au", "Au", "Au", "Au", "Au", "Au", "Au", "Au", "Au", "Au", "Au", "Au", "Au", "Au", "Au", "Au", "Au", "Au", "Au", "Au", "Au", "Au", "Au", "Au", "Au", "Au", "Au", "Au", "Au", "Au", "Au", "Au", "Au", "Au", "Au", "Au", "Au", "Au", "Au", "Au", "Au", "Au", "Au", "Au", "Au", "Au", "Au", "Au", "Au", "Au", "Au", "Au", "Au", "Au", "Au", "Au", "Au", "Au", "Au", "Au", "Au", "Au", "Au", "Au", "Au", "Au", "Au", "Au", "Au", "Au", "Au", "Au", "Au", "Au", "Au", "Au", "Au"], "cell": [[8.748961, -2.91632, 0.0], [2.91632, 8.748961, 0.0], [1.749792, -0.583264, 21.268301]], "positions": [[10.526207, 2.264002, 17.208182], [4.684093, 2.327112, 16.847706], [4.674184, 5.304876, 17.207951], [7.659124, 2.337966, 17.210229], [10.451172, -0.59909, 17.207412], [11.932421, 3.810074, 19.191038], [6.125629, 3.748337, 19.205041], [9.05925, 0.8701, 19.289341], [3.245659, 0.915497, 19.188831], [3.271506, 3.769402, 19.191925], [0.018774, 0.001207, 0.010574], [10.532606, -0.584734, 21.27878], [10.524332, 2.340078, 21.271041], [2.928289, 2.911713, 0.018408], [2.920015, 5.836526, 0.010669], [1.5202, 1.441717, 2.098411], [10.181115, 1.48239, 2.097524], [10.206961, 4.336295, 2.100617], [4.393371, 4.381691, 2.000107], [7.326992, 1.503454, 2.084407], [2.926414, 2.98779, 4.081267], [3.001449, 5.850881, 4.082037], [5.793497, 2.913825, 4.07922], [8.778437, -0.053084, 4.081498], [8.768527, 2.92468, 4.441743], [2.686326, 1.989192, 14.716188], [10.850295, 3.246172, 14.715649], [4.344153, 4.324686, 14.715418], [6.682198, 2.663608, 14.71337], [9.05571, 0.869907, 15.075893], [4.681378, 2.329391, 12.634258], [4.146825, 6.405272, 12.732562], [9.359488, -1.122446, 12.734768], [8.755216, 2.871808, 12.718558], [11.051153, 1.176186, 12.731675], [9.642631, -3.206745, 10.644724], [9.061322, 0.867369, 10.63689], [2.629792, 2.049537, 10.64482], [10.822828, 3.202255, 10.644629], [4.391299, 4.384423, 10.652558], [8.771243, 2.922401, 8.655191], [2.401467, 4.075605, 8.557774], [4.697404, 2.379983, 8.570891], [4.093133, 6.374237, 8.554681], [9.305796, -1.153481, 8.556887], [10.766295, 3.262599, 6.573261], [4.396911, 4.381885, 6.213555], [6.770423, 2.588183, 6.576078], [9.108468, 0.927105, 6.574031], [2.602325, 2.005619, 6.5738], [4.693566, -0.652319, 17.208182], [10.516734, 5.243432, 16.847706], [7.590505, -0.527765, 17.207951], [1.826484, -0.578354, 17.210229], [7.534852, 5.233551, 17.207412], [6.09978, 0.893754, 19.191038], [9.041949, -2.084303, 19.205041], [6.142929, 6.702741, 19.289341], [9.0783, 3.831817, 19.188831], [9.104147, 6.685722, 19.191925], [5.851414, 2.917528, 0.010574], [7.616285, 5.247906, 21.27878], [4.691691, -0.576242, 21.271041], [8.760929, 5.828033, 0.018408], [5.836336, 0.003885, 0.010669], [7.352841, 4.358038, 2.098411], [4.348474, -1.433931, 2.097524], [4.374321, 1.419974, 2.100617], [7.309692, -1.450949, 2.000107], [4.410671, 7.336095, 2.084407], [8.759055, 5.90411, 4.081267], [5.917769, 0.018241, 4.082037], [11.626137, 5.830146, 4.07922], [5.862116, 5.779556, 4.081498], [2.935887, 0.008359, 4.441743], [8.518966, 4.905513, 14.716188], [5.017655, 0.329852, 14.715649], [7.260473, -1.507954, 14.715418], [9.598518, -3.169032, 14.71337], [6.139389, 6.702547, 15.075893], [10.514018, 5.245711, 12.634258], [7.063145, 0.572632, 12.732562], [6.443167, 4.710195, 12.734768], [2.922576, -0.044512, 12.718558], [5.218513, -1.740134, 12.731675], [6.72631, 2.625896, 10.644724], [6.145001, 6.700009, 10.63689], [8.462433, 4.965857, 10.64482], [4.990188, 0.285934, 10.644629], [7.307619, -1.448218, 10.652558], [2.938603, 0.00608, 8.655191], [5.317788, -1.757035, 8.557774], [10.530045, 5.296304, 8.570891], [7.009453, 0.541597, 8.554681], [6.389475, 4.67916, 8.556887], [4.933654, 0.346279, 6.573261], [7.313232, -1.450756, 6.213555], [3.854103, 8.420824, 6.576078], [6.192147, 6.759746, 6.574031], [8.434966, 4.92194, 6.5738]]}}, {"cell": "Σ5(100) twist boundary with one H", "site": "interstitial, 3 neighbours at 1.80–1.84 Å and the next at 2.98", "energy_from_the_grain_eV": -0.239, "k_mesh": [4, 4, 2], "energy_eV": -1316362.3240491261, "stress_GPa": [[1.4723, -0.0908, -0.1265], [-0.0908, 1.3669, -0.0639], [-0.1265, -0.0639, -0.109]], "total_site_moment_bohr_magnetons": 0.0, "start_made_by": "relaxation in the learned potential PET-OMat", "start_angstrom": {"symbols": ["Au", "Au", "Au", "Au", "Au", "Au", "Au", "Au", "Au", "Au", "Au", "Au", "Au", "Au", "Au", "Au", "Au", "Au", "Au", "Au", "Au", "Au", "Au", "Au", "Au", "Au", "Au", "Au", "Au", "Au", "Au", "Au", "Au", "Au", "Au", "Au", "Au", "Au", "Au", "Au", "Au", "Au", "Au", "Au", "Au", "Au", "Au", "Au", "Au", "Au", "Au", "Au", "Au", "Au", "Au", "Au", "Au", "Au", "Au", "Au", "Au", "Au", "Au", "Au", "Au", "Au", "Au", "Au", "Au", "Au", "Au", "Au", "Au", "Au", "Au", "Au", "Au", "Au", "Au", "Au", "Au", "Au", "Au", "Au", "Au", "Au", "Au", "Au", "Au", "Au", "Au", "Au", "Au", "Au", "Au", "Au", "Au", "Au", "Au", "Au", "H"], "cell": [[8.748961, -2.91632, 0.0], [2.91632, 8.748961, 0.0], [1.749792, -0.583264, 21.268301]], "positions": [[10.501843, 2.238531, 17.199816], [4.66202, 2.330072, 16.856424], [4.649282, 5.278027, 17.224634], [7.62726, 2.293851, 17.223249], [10.419287, -0.640874, 17.195449], [11.896705, 3.770477, 19.193486], [6.095261, 3.709556, 19.209374], [9.034686, 0.836572, 19.28881], [3.220211, 0.879825, 19.181402], [3.233271, 3.727948, 19.185376], [-0.012617, -0.046482, -0.000328], [10.494268, -0.632571, 21.265307], [10.479385, 2.299379, 21.272402], [2.892689, 2.870174, 0.020602], [2.884092, 5.784729, -0.000746], [1.464819, 1.385304, 2.086076], [10.120787, 1.43033, 2.070294], [10.171257, 4.298677, 2.070718], [4.362753, 4.328707, 2.013458], [7.276288, 1.442026, 2.092408], [2.858314, 2.936486, 4.03939], [2.90747, 5.791218, 4.04632], [5.735605, 2.787115, 4.115888], [8.719731, -0.082904, 4.088287], [8.723733, 2.916466, 4.446539], [2.698954, 2.056361, 14.712394], [10.86661, 3.295936, 14.73921], [4.353148, 4.377628, 14.707115], [6.688736, 2.738364, 14.733864], [9.047782, 0.897553, 15.081275], [4.696308, 2.387445, 12.643641], [4.165799, 6.473048, 12.744833], [9.375814, -1.06075, 12.742367], [8.775152, 2.928731, 12.747206], [11.070383, 1.239883, 12.731272], [9.674799, -3.13744, 10.663132], [9.079184, 0.935066, 10.659303], [2.651996, 2.11515, 10.646305], [10.849041, 3.260995, 10.664552], [4.416247, 4.456776, 10.657363], [8.795203, 2.983907, 8.67811], [2.394235, 4.139083, 8.57096], [4.727436, 2.472485, 8.595819], [4.132111, 6.433008, 8.56056], [9.304049, -1.086172, 8.582722], [10.784823, 3.300778, 6.57596], [4.248764, 4.259498, 6.228217], [6.811114, 2.73405, 6.605371], [9.095748, 0.968912, 6.560106], [2.560077, 2.02718, 6.581067], [4.674566, -0.682843, 17.196398], [10.49822, 5.246539, 16.857128], [7.565621, -0.554035, 17.224148], [1.80162, -0.622048, 17.221168], [7.501404, 5.18678, 17.199346], [6.064805, 0.852305, 19.197487], [9.014575, -2.12073, 19.201619], [6.122624, 6.667431, 19.287497], [9.04621, 3.789979, 19.189152], [9.068892, 6.639123, 19.185165], [5.811128, 2.863127, 0.013883], [7.575912, 5.190867, 21.273826], [4.656592, -0.622636, 21.264706], [8.723715, 5.781199, 0.010946], [5.801424, -0.049967, 0.002711], [7.296732, 4.284251, 2.111228], [4.304935, -1.50867, 2.071377], [4.334613, 1.362461, 2.083917], [7.281509, -1.499311, 1.994397], [4.369741, 7.275295, 2.076297], [8.752255, 5.820389, 4.060478], [5.837523, -0.101632, 4.061414], [11.60515, 5.771238, 4.090427], [5.850306, 5.736904, 4.066004], [2.886728, 0.037329, 4.412267], [8.534551, 4.974406, 14.717419], [5.028497, 0.382101, 14.736291], [7.269663, -1.458912, 14.708659], [9.613666, -3.099609, 14.731098], [6.133188, 6.727891, 15.077177], [10.540751, 5.294782, 12.65119], [7.077053, 0.643427, 12.755461], [6.463647, 4.778591, 12.741311], [2.943099, 0.017169, 12.729057], [5.235562, -1.666354, 12.730574], [6.751819, 2.70755, 10.676634], [6.175044, 6.780228, 10.641018], [8.496854, 5.038375, 10.667965], [5.017752, 0.369186, 10.647751], [7.328961, -1.381178, 10.675387], [2.969356, 0.080281, 8.655877], [5.381419, -1.646767, 8.566192], [10.570568, 5.334459, 8.616005], [7.042469, 0.642054, 8.572499], [6.443718, 4.791625, 8.587399], [4.997319, 0.536881, 6.547464], [7.306108, -1.405268, 6.217872], [3.841676, 8.479331, 6.601907], [6.339729, 6.941243, 6.554844], [8.520869, 5.005086, 6.620798], [5.298476, 5.692115, 5.799874]]}, "relaxed_by_dft_angstrom": {"symbols": ["Au", "Au", "Au", "Au", "Au", "Au", "Au", "Au", "Au", "Au", "Au", "Au", "Au", "Au", "Au", "Au", "Au", "Au", "Au", "Au", "Au", "Au", "Au", "Au", "Au", "Au", "Au", "Au", "Au", "Au", "Au", "Au", "Au", "Au", "Au", "Au", "Au", "Au", "Au", "Au", "Au", "Au", "Au", "Au", "Au", "Au", "Au", "Au", "Au", "Au", "Au", "Au", "Au", "Au", "Au", "Au", "Au", "Au", "Au", "Au", "Au", "Au", "Au", "Au", "Au", "Au", "Au", "Au", "Au", "Au", "Au", "Au", "Au", "Au", "Au", "Au", "Au", "Au", "Au", "Au", "Au", "Au", "Au", "Au", "Au", "Au", "Au", "Au", "Au", "Au", "Au", "Au", "Au", "Au", "Au", "Au", "Au", "Au", "Au", "Au", "H"], "cell": [[8.748961, -2.91632, 0.0], [2.91632, 8.748961, 0.0], [1.749792, -0.583264, 21.268301]], "positions": [[10.501212, 2.245047, 17.203186], [4.665865, 2.333143, 16.856955], [4.646832, 5.285445, 17.222294], [7.630329, 2.30164, 17.219067], [10.417451, -0.634522, 17.198084], [11.898457, 3.768829, 19.199708], [6.093024, 3.70657, 19.203244], [9.02998, 0.834294, 19.288056], [3.218356, 0.882054, 19.185421], [3.233095, 3.730844, 19.186767], [-0.014416, -0.044783, -0.000494], [10.491944, -0.63328, 21.264561], [10.478679, 2.294788, 21.270626], [2.89353, 2.86841, 0.017974], [2.886973, 5.784357, 0.004094], [1.464701, 1.386748, 2.089258], [10.125083, 1.428414, 2.067001], [10.166504, 4.300305, 2.073713], [4.364368, 4.329779, 2.007452], [7.278551, 1.446439, 2.087486], [2.860874, 2.938824, 4.041132], [2.906675, 5.793898, 4.042493], [5.745926, 2.823004, 4.098849], [8.726956, -0.082094, 4.08734], [8.728031, 2.916778, 4.452082], [2.704662, 2.049513, 14.719474], [10.867458, 3.290166, 14.734265], [4.356174, 4.374551, 14.709103], [6.693211, 2.732528, 14.726659], [9.051018, 0.898336, 15.082865], [4.700234, 2.389224, 12.645708], [4.16484, 6.471983, 12.745352], [9.378887, -1.058957, 12.745597], [8.77519, 2.932849, 12.73782], [11.06971, 1.237999, 12.734416], [9.671586, -3.133732, 10.665992], [9.080115, 0.936863, 10.656008], [2.65432, 2.118275, 10.653262], [10.842054, 3.263887, 10.658675], [4.412646, 4.45779, 10.660081], [8.79125, 2.986053, 8.667993], [2.396773, 4.1414, 8.568255], [4.725627, 2.471356, 8.591861], [4.124132, 6.439385, 8.572618], [9.311564, -1.084025, 8.584535], [10.786751, 3.316735, 6.572521], [4.242509, 4.249959, 6.226406], [6.802017, 2.700248, 6.597047], [9.108084, 0.969536, 6.560819], [2.569279, 2.016804, 6.579373], [4.671759, -0.676067, 17.202304], [10.502496, 5.245903, 16.853096], [7.561839, -0.546996, 17.219339], [1.804214, -0.613947, 17.222973], [7.50338, 5.194744, 17.198725], [6.065805, 0.851781, 19.199616], [9.009349, -2.123324, 19.199711], [6.118766, 6.66406, 19.287781], [9.046074, 3.792913, 19.18623], [9.06911, 6.642085, 19.186321], [5.812095, 2.864637, 0.010459], [7.576921, 5.191369, 21.271312], [4.654319, -0.62393, 21.265356], [8.723542, 5.779209, 0.012309], [5.800976, -0.049635, 0.006393], [7.306305, 4.292788, 2.109066], [4.313101, -1.497006, 2.070461], [4.332596, 1.363939, 2.088419], [7.283015, -1.4975, 1.996304], [4.364816, 7.285944, 2.073298], [8.742082, 5.844331, 4.067145], [5.855922, -0.069971, 4.069065], [11.594544, 5.771704, 4.095048], [5.842581, 5.769474, 4.045084], [2.895909, 0.029464, 4.416836], [8.535655, 4.967876, 14.715789], [5.035397, 0.378608, 14.737464], [7.271854, -1.464157, 14.708801], [9.615495, -3.104666, 14.730267], [6.136828, 6.729592, 15.080271], [10.542282, 5.296927, 12.648378], [7.079873, 0.640769, 12.75179], [6.463474, 4.777852, 12.738518], [2.944783, 0.019172, 12.735081], [5.235412, -1.669242, 12.734115], [6.751147, 2.705594, 10.667955], [6.170779, 6.77924, 10.647255], [8.496066, 5.04187, 10.66236], [5.016132, 0.366914, 10.653004], [7.329718, -1.378017, 10.67491], [2.966535, 0.078992, 8.666523], [5.374024, -1.6592, 8.570147], [10.564837, 5.346122, 8.604901], [7.043499, 0.634032, 8.575003], [6.433913, 4.78181, 8.589137], [4.991046, 0.48911, 6.569197], [7.310309, -1.41191, 6.217644], [3.848802, 8.480624, 6.601526], [6.314565, 6.92111, 6.57257], [8.494966, 4.99001, 6.611608], [5.312553, 5.633497, 5.798149]]}}, {"cell": "Σ5(100) twist boundary with one H", "site": "interstitial, with like sites only 2.23 Å apart, 3 neighbours at 1.82–1.88 Å and the next at 2.59", "energy_from_the_grain_eV": -0.185, "k_mesh": [4, 4, 2], "energy_eV": -1316362.2705827104, "stress_GPa": [[1.517, -0.0412, 0.0013], [-0.0412, 1.4718, -0.0384], [0.0013, -0.0384, -0.0661]], "total_site_moment_bohr_magnetons": 0.0, "start_made_by": "relaxation in the learned potential PET-OMat", "start_angstrom": {"symbols": ["Au", "Au", "Au", "Au", "Au", "Au", "Au", "Au", "Au", "Au", "Au", "Au", "Au", "Au", "Au", "Au", "Au", "Au", "Au", "Au", "Au", "Au", "Au", "Au", "Au", "Au", "Au", "Au", "Au", "Au", "Au", "Au", "Au", "Au", "Au", "Au", "Au", "Au", "Au", "Au", "Au", "Au", "Au", "Au", "Au", "Au", "Au", "Au", "Au", "Au", "Au", "Au", "Au", "Au", "Au", "Au", "Au", "Au", "Au", "Au", "Au", "Au", "Au", "Au", "Au", "Au", "Au", "Au", "Au", "Au", "Au", "Au", "Au", "Au", "Au", "Au", "Au", "Au", "Au", "Au", "Au", "Au", "Au", "Au", "Au", "Au", "Au", "Au", "Au", "Au", "Au", "Au", "Au", "Au", "Au", "Au", "Au", "Au", "Au", "Au", "H"], "cell": [[8.748961, -2.91632, 0.0], [2.91632, 8.748961, 0.0], [1.749792, -0.583264, 21.268301]], "positions": [[10.4793, 2.306731, 17.236772], [4.675077, 2.352693, 16.854977], [4.604832, 5.353555, 17.194937], [7.630458, 2.408217, 17.224877], [10.453133, -0.554656, 17.21952], [11.919623, 3.85749, 19.20996], [6.083487, 3.793481, 19.22025], [9.04726, 0.920586, 19.312456], [3.233618, 0.965608, 19.220941], [3.248599, 3.813932, 19.209649], [0.01285, 0.041819, 0.029268], [10.519332, -0.539095, 21.305482], [10.510831, 2.386076, 21.289945], [2.915856, 2.951574, 0.039778], [2.899432, 5.881117, 0.02033], [1.517659, 1.478438, 2.113426], [10.175547, 1.52129, 2.117719], [10.197101, 4.373688, 2.112853], [4.37593, 4.41879, 2.013741], [7.320721, 1.544989, 2.103844], [2.919586, 3.02008, 4.102761], [2.99778, 5.890112, 4.096542], [5.790496, 2.955022, 4.088692], [8.772637, -0.027704, 4.089349], [8.760734, 2.937397, 4.450904], [2.683164, 1.983935, 14.726578], [10.908668, 3.207029, 14.728045], [4.396447, 4.296985, 14.713445], [6.683585, 2.580861, 14.697883], [9.081794, 0.894486, 15.087882], [4.676062, 2.304953, 12.627169], [4.162732, 6.380867, 12.724599], [9.378479, -1.144018, 12.720281], [8.780239, 2.837079, 12.725419], [11.074148, 1.148386, 12.729948], [9.645715, -3.236553, 10.646197], [9.06784, 0.85022, 10.632526], [2.629136, 2.027662, 10.636736], [10.826209, 3.178844, 10.649023], [4.397336, 4.364204, 10.648243], [8.764942, 2.910024, 8.66134], [2.400153, 4.054922, 8.556992], [4.68895, 2.362587, 8.569253], [4.087972, 6.355302, 8.558808], [9.299663, -1.177136, 8.56168], [10.749731, 3.243897, 6.585361], [4.389792, 4.385372, 6.223243], [6.756941, 2.564412, 6.579629], [9.095516, 0.915032, 6.591306], [2.585705, 1.988022, 6.57367], [4.684197, -0.587681, 17.242737], [10.626626, 5.242932, 16.965103], [7.588005, -0.454964, 17.224142], [1.846721, -0.52515, 17.223396], [7.462423, 5.286524, 17.236655], [6.096242, 0.941635, 19.21616], [9.04103, -2.019897, 19.234223], [6.124025, 6.744562, 19.305641], [9.039683, 3.886034, 19.214653], [9.092554, 6.737994, 19.211513], [5.836941, 2.964619, 0.028584], [7.597464, 5.293316, 21.297782], [4.685275, -0.535915, 21.290583], [8.749779, 5.874044, 0.027339], [5.828429, 0.051522, 0.037129], [7.344769, 4.40084, 2.104123], [4.346305, -1.395168, 2.113958], [4.367804, 1.457048, 2.123385], [7.300226, -1.419789, 2.014972], [4.404095, 7.370697, 2.096748], [8.74985, 5.932993, 4.098383], [5.919496, 0.055126, 4.098927], [11.621878, 5.86464, 4.085738], [5.854307, 5.809606, 4.085661], [2.930409, 0.0201, 4.451504], [8.473667, 4.794425, 14.746289], [4.996497, 0.302402, 14.712343], [7.332055, -1.445294, 14.698802], [9.639352, -3.197309, 14.70038], [6.133513, 6.707947, 15.083436], [10.521844, 5.219668, 12.657934], [7.058035, 0.545132, 12.702851], [6.45312, 4.669281, 12.727012], [2.944003, -0.062923, 12.703517], [5.231442, -1.786551, 12.752878], [6.727625, 2.594082, 10.642163], [6.154235, 6.674054, 10.639148], [8.469854, 4.937012, 10.662249], [4.989863, 0.255583, 10.637878], [7.312266, -1.479486, 10.65944], [2.930616, -0.013222, 8.656766], [5.315046, -1.785248, 8.56923], [10.52422, 5.27562, 8.580016], [7.002309, 0.517466, 8.558777], [6.3891, 4.654193, 8.563975], [4.91828, 0.323215, 6.586192], [7.305391, -1.452842, 6.224561], [3.839343, 8.39612, 6.576939], [6.182738, 6.744009, 6.590514], [8.422579, 4.908968, 6.575214], [9.463877, 5.955484, 15.743337]]}, "relaxed_by_dft_angstrom": {"symbols": ["Au", "Au", "Au", "Au", "Au", "Au", "Au", "Au", "Au", "Au", "Au", "Au", "Au", "Au", "Au", "Au", "Au", "Au", "Au", "Au", "Au", "Au", "Au", "Au", "Au", "Au", "Au", "Au", "Au", "Au", "Au", "Au", "Au", "Au", "Au", "Au", "Au", "Au", "Au", "Au", "Au", "Au", "Au", "Au", "Au", "Au", "Au", "Au", "Au", "Au", "Au", "Au", "Au", "Au", "Au", "Au", "Au", "Au", "Au", "Au", "Au", "Au", "Au", "Au", "Au", "Au", "Au", "Au", "Au", "Au", "Au", "Au", "Au", "Au", "Au", "Au", "Au", "Au", "Au", "Au", "Au", "Au", "Au", "Au", "Au", "Au", "Au", "Au", "Au", "Au", "Au", "Au", "Au", "Au", "Au", "Au", "Au", "Au", "Au", "Au", "H"], "cell": [[8.748961, -2.91632, 0.0], [2.91632, 8.748961, 0.0], [1.749792, -0.583264, 21.268301]], "positions": [[10.4793, 2.306731, 17.236772], [4.675077, 2.352693, 16.854977], [4.604832, 5.353555, 17.194937], [7.630458, 2.408217, 17.224877], [10.453133, -0.554656, 17.21952], [11.919623, 3.85749, 19.20996], [6.083487, 3.793481, 19.22025], [9.04726, 0.920586, 19.312456], [3.233618, 0.965608, 19.220941], [3.248599, 3.813932, 19.209649], [0.01285, 0.041819, 0.029268], [10.519332, -0.539095, 21.305482], [10.510831, 2.386076, 21.289945], [2.915856, 2.951574, 0.039778], [2.899432, 5.881117, 0.02033], [1.517659, 1.478438, 2.113426], [10.175547, 1.52129, 2.117719], [10.197101, 4.373688, 2.112853], [4.37593, 4.41879, 2.013741], [7.320721, 1.544989, 2.103844], [2.919586, 3.02008, 4.102761], [2.99778, 5.890112, 4.096542], [5.790496, 2.955022, 4.088692], [8.772637, -0.027704, 4.089349], [8.760734, 2.937397, 4.450904], [2.683164, 1.983935, 14.726578], [10.908668, 3.207029, 14.728045], [4.396447, 4.296985, 14.713445], [6.683585, 2.580861, 14.697883], [9.081794, 0.894486, 15.087882], [4.676062, 2.304953, 12.627169], [4.162732, 6.380867, 12.724599], [9.378479, -1.144018, 12.720281], [8.780239, 2.837079, 12.725419], [11.074148, 1.148386, 12.729948], [9.645715, -3.236553, 10.646197], [9.06784, 0.85022, 10.632526], [2.629136, 2.027662, 10.636736], [10.826209, 3.178844, 10.649023], [4.397336, 4.364204, 10.648243], [8.764942, 2.910024, 8.66134], [2.400153, 4.054922, 8.556992], [4.68895, 2.362587, 8.569253], [4.087972, 6.355302, 8.558808], [9.299663, -1.177136, 8.56168], [10.749731, 3.243897, 6.585361], [4.389792, 4.385372, 6.223243], [6.756941, 2.564412, 6.579629], [9.095516, 0.915032, 6.591306], [2.585705, 1.988022, 6.57367], [4.684197, -0.587681, 17.242737], [10.626626, 5.242932, 16.965103], [7.588005, -0.454964, 17.224142], [1.846721, -0.52515, 17.223396], [7.462423, 5.286524, 17.236655], [6.096242, 0.941635, 19.21616], [9.04103, -2.019897, 19.234223], [6.124025, 6.744562, 19.305641], [9.039683, 3.886034, 19.214653], [9.092554, 6.737994, 19.211513], [5.836941, 2.964619, 0.028584], [7.597464, 5.293316, 21.297782], [4.685275, -0.535915, 21.290583], [8.749779, 5.874044, 0.027339], [5.828429, 0.051522, 0.037129], [7.344769, 4.40084, 2.104123], [4.346305, -1.395168, 2.113958], [4.367804, 1.457048, 2.123385], [7.300226, -1.419789, 2.014972], [4.404095, 7.370697, 2.096748], [8.74985, 5.932993, 4.098383], [5.919496, 0.055126, 4.098927], [11.621878, 5.86464, 4.085738], [5.854307, 5.809606, 4.085661], [2.930409, 0.0201, 4.451504], [8.473667, 4.794425, 14.746289], [4.996497, 0.302402, 14.712343], [7.332055, -1.445294, 14.698802], [9.639352, -3.197309, 14.70038], [6.133513, 6.707947, 15.083436], [10.521844, 5.219668, 12.657934], [7.058035, 0.545132, 12.702851], [6.45312, 4.669281, 12.727012], [2.944003, -0.062923, 12.703517], [5.231442, -1.786551, 12.752878], [6.727625, 2.594082, 10.642163], [6.154235, 6.674054, 10.639148], [8.469854, 4.937012, 10.662249], [4.989863, 0.255583, 10.637878], [7.312266, -1.479486, 10.65944], [2.930616, -0.013222, 8.656766], [5.315046, -1.785248, 8.56923], [10.52422, 5.27562, 8.580016], [7.002309, 0.517466, 8.558777], [6.3891, 4.654193, 8.563975], [4.91828, 0.323215, 6.586192], [7.305391, -1.452842, 6.224561], [3.839343, 8.39612, 6.576939], [6.182738, 6.744009, 6.590514], [8.422579, 4.908968, 6.575214], [9.463877, 5.955484, 15.743337]]}}, {"cell": "Σ5(100) twist boundary with one H", "site": "interstitial, 4 neighbours at 1.84–2.14 Å and the next at 3.15", "energy_from_the_grain_eV": -0.125, "k_mesh": [4, 4, 2], "energy_eV": -1316362.2103173635, "stress_GPa": [[1.5072, -0.0112, -0.1127], [-0.0112, 1.4522, 0.0059], [-0.1127, 0.0059, -0.0822]], "total_site_moment_bohr_magnetons": 0.0, "start_made_by": "relaxation in the learned potential PET-OMat", "start_angstrom": {"symbols": ["Au", "Au", "Au", "Au", "Au", "Au", "Au", "Au", "Au", "Au", "Au", "Au", "Au", "Au", "Au", "Au", "Au", "Au", "Au", "Au", "Au", "Au", "Au", "Au", "Au", "Au", "Au", "Au", "Au", "Au", "Au", "Au", "Au", "Au", "Au", "Au", "Au", "Au", "Au", "Au", "Au", "Au", "Au", "Au", "Au", "Au", "Au", "Au", "Au", "Au", "Au", "Au", "Au", "Au", "Au", "Au", "Au", "Au", "Au", "Au", "Au", "Au", "Au", "Au", "Au", "Au", "Au", "Au", "Au", "Au", "Au", "Au", "Au", "Au", "Au", "Au", "Au", "Au", "Au", "Au", "Au", "Au", "Au", "Au", "Au", "Au", "Au", "Au", "Au", "Au", "Au", "Au", "Au", "Au", "Au", "Au", "Au", "Au", "Au", "Au", "H"], "cell": [[8.748961, -2.91632, 0.0], [2.91632, 8.748961, 0.0], [1.749792, -0.583264, 21.268301]], "positions": [[10.606693, 2.247264, 17.20041], [4.578184, 2.331815, 16.784285], [4.716949, 5.313884, 17.219517], [7.794652, 2.359818, 17.144882], [10.445211, -0.599097, 17.229338], [11.972267, 3.809741, 19.211197], [6.182357, 3.810219, 19.276763], [9.08449, 0.87687, 19.298679], [3.249059, 0.91332, 19.220445], [3.301748, 3.774863, 19.216138], [0.033678, 0.008578, 0.044465], [10.552899, -0.578311, 21.300422], [10.547258, 2.338539, 21.288493], [2.946603, 2.91757, 0.041649], [2.941905, 5.847303, 0.04283], [1.534452, 1.448232, 2.123538], [10.199247, 1.485419, 2.123643], [10.225644, 4.331672, 2.122045], [4.41007, 4.385074, 2.020672], [7.348625, 1.498983, 2.109161], [2.946064, 2.987383, 4.097345], [3.016429, 5.856429, 4.111022], [5.803864, 2.913785, 4.088785], [8.797251, -0.05545, 4.108853], [8.758817, 2.92189, 4.459808], [2.638268, 1.982528, 14.713763], [10.772112, 3.252544, 14.702889], [4.280887, 4.357493, 14.722278], [6.627616, 2.653226, 14.704938], [9.040016, 0.842437, 15.056185], [4.634591, 2.334116, 12.64562], [4.093665, 6.411676, 12.733838], [9.314362, -1.127902, 12.750699], [8.699, 2.874412, 12.709713], [11.004902, 1.177755, 12.728971], [9.598321, -3.20312, 10.651428], [9.015996, 0.86779, 10.644441], [2.586747, 2.051448, 10.656663], [10.775372, 3.20832, 10.649189], [4.346096, 4.387488, 10.661436], [8.730745, 2.929713, 8.667482], [2.361709, 4.079058, 8.569054], [4.651495, 2.38184, 8.581283], [4.047058, 6.377847, 8.569668], [9.268043, -1.149921, 8.574207], [10.726755, 3.267158, 6.58149], [4.373532, 4.380543, 6.23296], [6.730748, 2.589144, 6.598589], [9.060849, 0.935501, 6.600572], [2.553595, 2.012273, 6.581642], [4.699336, -0.626092, 17.229985], [10.519979, 5.226503, 16.85787], [7.605488, -0.542887, 17.226588], [1.828688, -0.563063, 17.2147], [7.583778, 5.276202, 17.238407], [6.128288, 0.861622, 19.252819], [9.053245, -2.088055, 19.23026], [6.161236, 6.727479, 19.313045], [9.132062, 3.836583, 19.197988], [9.120535, 6.692731, 19.223805], [5.88455, 2.915736, 0.037125], [7.646259, 5.254676, 21.308579], [4.703431, -0.572608, 21.310408], [8.785641, 5.824146, 0.041613], [5.862253, 0.003318, 0.035259], [7.372884, 4.355974, 2.116629], [4.364919, -1.435049, 2.121702], [4.392223, 1.417688, 2.120388], [7.319872, -1.442795, 2.023595], [4.430268, 7.337902, 2.117207], [8.776435, 5.899129, 4.097257], [5.927173, 0.019122, 4.109042], [11.630872, 5.836551, 4.093418], [5.883179, 5.769895, 4.106332], [2.924414, 0.005868, 4.459847], [8.454231, 4.896204, 14.719148], [4.970626, 0.310494, 14.708982], [7.210349, -1.519033, 14.740191], [9.556892, -3.185152, 14.726494], [6.119501, 6.704438, 15.090921], [10.466829, 5.251272, 12.642767], [7.02045, 0.563972, 12.739694], [6.383233, 4.715332, 12.742246], [2.875675, -0.048802, 12.721105], [5.178023, -1.747941, 12.737828], [6.677773, 2.62645, 10.651609], [6.101875, 6.704129, 10.643147], [8.413197, 4.969601, 10.652852], [4.948422, 0.28695, 10.658762], [7.26728, -1.448726, 10.661968], [2.903847, 0.013764, 8.667768], [5.277905, -1.753421, 8.56765], [10.48301, 5.300655, 8.577352], [6.963478, 0.542115, 8.570213], [6.345935, 4.68276, 8.569945], [4.893873, 0.350861, 6.580589], [7.288971, -1.44966, 6.234533], [3.816251, 8.424514, 6.599827], [6.143705, 6.767607, 6.596473], [8.383548, 4.927012, 6.58208], [6.084459, 2.39508, 17.898497]]}, "relaxed_by_dft_angstrom": {"symbols": ["Au", "Au", "Au", "Au", "Au", "Au", "Au", "Au", "Au", "Au", "Au", "Au", "Au", "Au", "Au", "Au", "Au", "Au", "Au", "Au", "Au", "Au", "Au", "Au", "Au", "Au", "Au", "Au", "Au", "Au", "Au", "Au", "Au", "Au", "Au", "Au", "Au", "Au", "Au", "Au", "Au", "Au", "Au", "Au", "Au", "Au", "Au", "Au", "Au", "Au", "Au", "Au", "Au", "Au", "Au", "Au", "Au", "Au", "Au", "Au", "Au", "Au", "Au", "Au", "Au", "Au", "Au", "Au", "Au", "Au", "Au", "Au", "Au", "Au", "Au", "Au", "Au", "Au", "Au", "Au", "Au", "Au", "Au", "Au", "Au", "Au", "Au", "Au", "Au", "Au", "Au", "Au", "Au", "Au", "Au", "Au", "Au", "Au", "Au", "Au", "H"], "cell": [[8.748961, -2.91632, 0.0], [2.91632, 8.748961, 0.0], [1.749792, -0.583264, 21.268301]], "positions": [[10.599751, 2.255371, 17.207334], [4.560143, 2.329703, 16.767928], [4.705777, 5.318092, 17.222727], [7.806494, 2.35665, 17.151733], [10.437183, -0.595024, 17.221798], [11.968916, 3.813433, 19.21466], [6.173609, 3.79535, 19.274184], [9.084711, 0.877737, 19.30572], [3.255021, 0.918595, 19.215243], [3.299131, 3.774664, 19.214204], [0.034594, 0.0089, 0.041174], [10.554115, -0.578197, 21.299061], [10.546139, 2.340794, 21.292858], [2.947205, 2.917445, 0.039354], [2.942495, 5.845842, 0.040404], [1.533765, 1.450755, 2.120791], [10.198289, 1.486994, 2.122948], [10.226432, 4.334559, 2.12021], [4.409861, 4.383585, 2.020708], [7.347442, 1.50152, 2.115597], [2.939957, 2.98854, 4.097197], [3.014247, 5.856118, 4.108002], [5.79949, 2.914235, 4.092548], [8.793697, -0.055306, 4.10846], [8.76319, 2.921469, 4.462795], [2.634531, 1.981042, 14.705088], [10.782646, 3.254845, 14.707516], [4.287499, 4.362616, 14.719692], [6.628559, 2.653276, 14.713697], [9.036008, 0.848112, 15.053109], [4.63768, 2.333422, 12.648055], [4.094339, 6.410465, 12.729894], [9.313499, -1.1282, 12.746004], [8.702223, 2.873235, 12.717839], [11.005506, 1.178577, 12.728534], [9.594893, -3.202675, 10.650921], [9.013546, 0.867925, 10.645613], [2.587237, 2.050747, 10.657628], [10.773573, 3.20919, 10.65009], [4.34687, 4.385259, 10.66386], [8.728535, 2.928441, 8.668527], [2.360128, 4.078968, 8.574366], [4.652364, 2.381947, 8.581824], [4.049574, 6.375645, 8.5711], [9.266299, -1.150365, 8.571746], [10.73199, 3.264471, 6.584388], [4.374292, 4.378973, 6.232402], [6.734959, 2.584231, 6.597464], [9.069055, 0.933595, 6.599966], [2.558998, 2.01153, 6.583596], [4.707117, -0.632738, 17.233054], [10.52178, 5.237102, 16.856616], [7.601989, -0.53463, 17.229527], [1.833658, -0.558757, 17.217484], [7.566895, 5.263463, 17.240355], [6.132249, 0.855146, 19.262423], [9.05564, -2.084366, 19.229484], [6.160402, 6.724983, 19.311522], [9.127375, 3.838834, 19.20579], [9.12141, 6.687361, 19.223026], [5.884287, 2.916366, 0.04126], [7.643564, 5.253485, 21.30811], [4.701815, -0.574945, 21.307621], [8.785882, 5.826963, 0.044479], [5.865381, 0.001161, 0.042974], [7.37226, 4.356479, 2.12158], [4.365288, -1.434908, 2.122913], [4.389746, 1.418482, 2.121206], [7.323887, -1.444467, 2.025636], [4.430422, 7.341269, 2.117466], [8.773383, 5.900431, 4.098427], [5.925184, 0.019981, 4.109397], [11.629338, 5.834647, 4.093945], [5.878046, 5.773388, 4.105082], [2.927813, 0.006231, 4.461311], [8.464246, 4.898076, 14.726601], [4.972429, 0.304835, 14.709107], [7.217622, -1.516814, 14.740419], [9.563366, -3.186092, 14.724582], [6.121901, 6.702287, 15.097905], [10.467124, 5.251199, 12.643685], [7.019228, 0.564867, 12.74058], [6.389876, 4.714391, 12.748182], [2.87754, -0.051572, 12.718901], [5.179968, -1.749664, 12.737171], [6.678189, 2.626432, 10.655582], [6.099962, 6.701775, 10.645085], [8.412646, 4.96679, 10.655267], [4.945834, 0.287946, 10.65862], [7.264341, -1.449675, 10.661336], [2.89848, 0.012186, 8.668983], [5.274348, -1.754347, 8.573067], [10.48384, 5.300938, 8.574957], [6.963869, 0.540753, 8.571844], [6.345644, 4.680073, 8.570434], [4.89662, 0.349305, 6.585276], [7.290401, -1.452134, 6.233938], [3.821309, 8.419851, 6.596936], [6.1522, 6.765091, 6.596393], [8.388464, 4.9246, 6.584451], [6.072527, 2.421053, 17.80934]]}}, {"cell": "Σ5(100) twist boundary with one H", "site": "in place of one Au, 1.4 Å from site 1, with like sites only 2.70 Å apart, 3 neighbours at 1.80–1.90 Å and the next at 3.02", "energy_from_the_grain_eV": 0.061, "k_mesh": [4, 4, 2], "energy_eV": -1303198.4930814668, "stress_GPa": [[2.5305, -0.0407, -0.4253], [-0.0407, 2.2965, 0.3002], [-0.4253, 0.3002, 1.0676]], "total_site_moment_bohr_magnetons": 0.0, "start_made_by": "relaxation in the learned potential PET-OMat", "start_angstrom": {"symbols": ["Au", "Au", "Au", "Au", "Au", "Au", "Au", "Au", "Au", "Au", "Au", "Au", "Au", "Au", "Au", "Au", "Au", "Au", "Au", "Au", "Au", "Au", "Au", "Au", "Au", "Au", "Au", "Au", "Au", "Au", "Au", "Au", "Au", "Au", "Au", "Au", "Au", "Au", "Au", "Au", "Au", "Au", "Au", "Au", "Au", "Au", "Au", "Au", "Au", "Au", "Au", "Au", "Au", "Au", "Au", "Au", "Au", "Au", "Au", "Au", "Au", "Au", "Au", "Au", "Au", "Au", "Au", "Au", "Au", "Au", "Au", "Au", "Au", "Au", "Au", "H", "Au", "Au", "Au", "Au", "Au", "Au", "Au", "Au", "Au", "Au", "Au", "Au", "Au", "Au", "Au", "Au", "Au", "Au", "Au", "Au", "Au", "Au", "Au", "Au"], "cell": [[8.748961, -2.91632, 0.0], [2.91632, 8.748961, 0.0], [1.749792, -0.583264, 21.268301]], "positions": [[10.839225, 1.973275, 17.012405], [4.75679, 2.201315, 16.946843], [5.0796, 5.118813, 17.180906], [7.770509, 2.214582, 17.181258], [10.627695, -0.849345, 17.253445], [12.111865, 3.588269, 19.108477], [6.371471, 3.645923, 19.1862], [9.246456, 0.79826, 19.2227], [3.449624, 0.705377, 19.171123], [3.461051, 3.617699, 19.16103], [0.158661, -0.123492, 0.00906], [10.662135, -0.709769, 21.228573], [10.672943, 2.216504, 21.244284], [3.074522, 2.795806, -0.009849], [3.075582, 5.734592, -0.048001], [1.613096, 1.363475, 2.090563], [10.288908, 1.38057, 2.058616], [10.313448, 4.243422, 2.060156], [4.485518, 4.32613, 1.988581], [7.441302, 1.424861, 2.085469], [3.019086, 2.922582, 4.064162], [3.029758, 5.793078, 4.093104], [5.857802, 2.860809, 4.052299], [8.863325, -0.108253, 4.098943], [8.774845, 2.908676, 4.436755], [2.525435, 2.223981, 14.646074], [10.541077, 3.488529, 14.75001], [4.076893, 4.556399, 14.746548], [6.50878, 2.878335, 14.825103], [8.929816, 0.969768, 14.983218], [4.550898, 2.500448, 12.675781], [3.915566, 6.617696, 12.782137], [9.119774, -0.995075, 12.761922], [8.521419, 3.119424, 12.803876], [10.835916, 1.390794, 12.726757], [9.483626, -3.051185, 10.651031], [8.890423, 0.996821, 10.675123], [2.475479, 2.189144, 10.684302], [10.647109, 3.378441, 10.690562], [4.201412, 4.519175, 10.673954], [8.665024, 3.027866, 8.675917], [2.256536, 4.181613, 8.573463], [4.563242, 2.486938, 8.569825], [3.951463, 6.483083, 8.596546], [9.179761, -1.049572, 8.57953], [10.689223, 3.335107, 6.551375], [4.340452, 4.409331, 6.226401], [6.683417, 2.680303, 6.615749], [8.977648, 0.993603, 6.579216], [2.485407, 2.086419, 6.578795], [4.932103, -0.957123, 17.043211], [10.690389, 5.176105, 17.044778], [7.832925, -0.6476, 17.202191], [1.980833, -0.761263, 17.157382], [7.781102, 4.974269, 16.440827], [6.265446, 0.74264, 19.147448], [9.200703, -2.26296, 19.232413], [6.357672, 6.571741, 19.214332], [9.250934, 3.690412, 19.113971], [9.222713, 6.548299, 19.16592], [6.003065, 2.815375, -0.010892], [7.763787, 5.134448, 21.260014], [4.834032, -0.698017, 21.257845], [8.896227, 5.696804, -0.020658], [5.986627, -0.083699, -0.028064], [7.451828, 4.28755, 2.092187], [4.448782, -1.514721, 2.081006], [4.483777, 1.343299, 2.063342], [7.392642, -1.51038, 1.982468], [4.517314, 7.247483, 2.098877], [8.847797, 5.844758, 4.062346], [5.959803, -0.028474, 4.093074], [11.679726, 5.773428, 4.051793], [5.943548, 5.724677, 4.116894], [2.942157, -0.0069, 4.438824], [9.397503, 4.530485, 15.842906], [4.752915, 0.468118, 14.729198], [6.918954, -1.403233, 14.786837], [9.44048, -2.903818, 14.839166], [6.036626, 6.759087, 14.921765], [10.297186, 5.425176, 12.72952], [6.881902, 0.762284, 12.81033], [6.241547, 4.850374, 12.790842], [2.727751, 0.111619, 12.724884], [5.04471, -1.622094, 12.744043], [6.575163, 2.779576, 10.675238], [5.968686, 6.826772, 10.681424], [8.291946, 5.10135, 10.684325], [4.842069, 0.442196, 10.673044], [7.131539, -1.314397, 10.689245], [2.845157, 0.111872, 8.670153], [5.188633, -1.649408, 8.578149], [10.391818, 5.396332, 8.571768], [6.878214, 0.653593, 8.59705], [6.259411, 4.792434, 8.587168], [4.8653, 0.423816, 6.548092], [7.263069, -1.425559, 6.223363], [3.768397, 8.504668, 6.609706], [6.067655, 6.833592, 6.590876], [8.31671, 5.006324, 6.577344]]}, "relaxed_by_dft_angstrom": {"symbols": ["Au", "Au", "Au", "Au", "Au", "Au", "Au", "Au", "Au", "Au", "Au", "Au", "Au", "Au", "Au", "Au", "Au", "Au", "Au", "Au", "Au", "Au", "Au", "Au", "Au", "Au", "Au", "Au", "Au", "Au", "Au", "Au", "Au", "Au", "Au", "Au", "Au", "Au", "Au", "Au", "Au", "Au", "Au", "Au", "Au", "Au", "Au", "Au", "Au", "Au", "Au", "Au", "Au", "Au", "Au", "Au", "Au", "Au", "Au", "Au", "Au", "Au", "Au", "Au", "Au", "Au", "Au", "Au", "Au", "Au", "Au", "Au", "Au", "Au", "Au", "H", "Au", "Au", "Au", "Au", "Au", "Au", "Au", "Au", "Au", "Au", "Au", "Au", "Au", "Au", "Au", "Au", "Au", "Au", "Au", "Au", "Au", "Au", "Au", "Au"], "cell": [[8.748961, -2.91632, 0.0], [2.91632, 8.748961, 0.0], [1.749792, -0.583264, 21.268301]], "positions": [[10.840009, 1.987037, 17.014947], [4.768902, 2.201395, 16.956942], [5.069539, 5.140298, 17.181948], [7.782386, 2.226411, 17.185769], [10.623957, -0.823533, 17.254468], [12.095645, 3.600495, 19.106285], [6.351988, 3.645666, 19.192233], [9.240401, 0.808328, 19.225811], [3.438864, 0.720841, 19.169846], [3.454452, 3.634248, 19.169801], [0.157388, -0.129705, -0.002585], [10.659671, -0.705574, 21.228017], [10.662008, 2.222889, 21.248289], [3.071016, 2.795539, -0.006314], [3.070507, 5.739346, -0.039256], [1.617169, 1.355613, 2.082933], [10.29443, 1.377982, 2.059874], [10.315166, 4.237956, 2.062825], [4.497962, 4.312983, 1.988947], [7.445565, 1.414257, 2.092664], [3.026158, 2.916187, 4.061317], [3.03624, 5.78015, 4.089675], [5.859175, 2.842548, 4.055769], [8.873099, -0.118026, 4.103029], [8.779304, 2.90398, 4.434794], [2.532316, 2.187796, 14.654613], [10.54852, 3.496026, 14.74669], [4.069669, 4.533018, 14.753234], [6.513985, 2.88797, 14.827602], [8.94177, 0.978132, 14.982488], [4.552357, 2.498966, 12.678299], [3.927656, 6.592296, 12.783801], [9.133357, -0.995505, 12.760215], [8.52774, 3.105249, 12.802712], [10.836112, 1.379536, 12.729191], [9.479926, -3.063315, 10.65607], [8.888466, 0.99596, 10.66741], [2.475926, 2.18875, 10.688879], [10.649689, 3.3719, 10.6867], [4.208515, 4.515939, 10.676138], [8.655849, 3.034592, 8.670709], [2.248528, 4.190189, 8.577297], [4.556492, 2.492109, 8.567952], [3.948976, 6.48286, 8.591096], [9.174009, -1.046053, 8.585041], [10.685843, 3.346065, 6.546259], [4.336931, 4.414903, 6.23257], [6.68205, 2.687632, 6.615351], [8.974924, 1.001159, 6.57883], [2.476327, 2.096468, 6.57632], [4.931665, -0.964951, 17.035632], [10.685591, 5.180774, 17.048086], [7.829236, -0.625372, 17.198015], [1.98718, -0.745673, 17.15763], [7.758096, 4.976243, 16.450153], [6.251522, 0.744194, 19.143123], [9.193549, -2.25354, 19.222842], [6.357979, 6.575653, 19.214686], [9.230718, 3.715439, 19.115823], [9.225544, 6.558657, 19.166727], [5.999172, 2.812017, -0.011285], [7.757917, 5.138127, 21.260942], [4.829192, -0.698057, 21.25918], [8.895654, 5.700109, -0.017846], [5.987947, -0.082251, -0.02517], [7.453142, 4.279248, 2.09321], [4.458825, -1.524173, 2.079774], [4.485281, 1.332334, 2.064332], [7.410822, -1.52336, 1.978815], [4.524727, 7.235809, 2.103485], [8.865609, 5.837012, 4.058896], [5.962524, -0.043885, 4.09073], [11.693728, 5.75938, 4.051722], [5.959955, 5.711137, 4.124869], [2.949363, -0.013503, 4.435873], [9.385996, 4.548852, 15.816405], [4.773833, 0.472429, 14.724213], [6.934565, -1.403526, 14.780577], [9.429932, -2.929256, 14.824429], [6.034527, 6.759829, 14.920171], [10.298964, 5.421761, 12.72473], [6.891042, 0.752168, 12.810735], [6.264282, 4.849396, 12.79577], [2.731084, 0.099542, 12.723795], [5.045738, -1.627972, 12.745949], [6.574062, 2.771097, 10.675332], [5.970247, 6.824731, 10.677986], [8.301161, 5.095442, 10.684952], [4.839119, 0.443277, 10.674807], [7.13367, -1.317368, 10.685889], [2.829471, 0.122417, 8.673565], [5.174038, -1.640832, 8.584311], [10.383841, 5.403161, 8.567144], [6.871604, 0.652904, 8.589468], [6.258607, 4.79511, 8.591642], [4.861056, 0.431408, 6.546197], [7.260496, -1.420094, 6.229372], [3.763488, 8.512925, 6.611261], [6.0599, 6.843193, 6.592794], [8.307688, 5.019937, 6.573047]]}}], "run_times": ["r²SCAN equation of state in the DFT code (1 atoms): 14 s on 16 vCPUs (Intel Xeon).", "vibrations with the learned potential PET-OMat (108 atoms): 68 s on 16 vCPUs (Intel Xeon).", "search for sites, and vibrations, with the learned potential PET-OMat, 4 runs (96 to 108 atoms): 218 to 380 s each on 16 vCPUs (AMD EPYC, Intel Xeon).", "r²SCAN relaxation, 10 runs (96 to 109 atoms): 41 to 488 s each on 16 vCPUs (AMD EPYC, Intel Xeon).", "search for the boundary's structure with the learned potential PET-OMat, 3 runs (96 to 100 atoms): 54 to 71 s each on 16 vCPUs (AMD EPYC, Intel Xeon).", "r²SCAN relaxation, 9 runs (96 to 101 atoms): 173 to 502 s each on 60 vCPUs (AMD EPYC, Intel Xeon)."]}